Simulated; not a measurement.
{"series": "XPS shifts: added H atoms in amorphous InGaZnO₄", "what_changes": "the site", "about": "These values are gathered from the members' own records, and the series may have further members that aren't given here. A pair of members is compared in the methods that have both. The methods disagree on it if two put it in opposite orders, each by more than any stated margin, and it's otherwise too close to tell if one is within that margin. Signs are counted likewise. A percentage is null where the mean size is within the margin. Agreement between methods doesn't show that they're right.", "quantities": [{"quantity": "the change from the perfect film in the mean initial-state shift of the O within 4 Å of the defect at charge −1, in eV", "methods_and_checks": ["Plane-wave PAW DFT in VASP 6.6.1, with the potentials In_d, Ga_d_GW, Zn, O and H, at 450 eV, in a periodic amorphous cell of about 72 metal atoms, made self-consistent at the one k-point (¼, ¼, ¼). Each run begins with a rough one in PBEsol, which in a charged cell gives a BRMIX warning, as it starts from neutral atoms. Every run is a single point at a structure that r²SCAN relaxed in our DFT code, in a cell that a learned potential had quenched. A defect's structure is a minimum from a search about one site. It needn't be the lowest there, nor its charge the stable one. The cell has one defect for about 100 O, and a uniform background cancels any charge. Its O are matched to the perfect film's by the least movement, which also names any vacant site, and a distance from the defect is from the nearest of that site and its H. r²SCAN and LAK are meta-GGAs, and HSE06 is a screened hybrid. A shift is a core electron's binding energy, as XPS sees it, less its element's mean in the perfect cell. An initial-state shift has no hole, and is that of the depth of r²SCAN's 1s level, for the metals too. A shift with the hole comes from the cost in total energy of taking an electron from one atom's O 1s, In 3d, Ga 2p or Zn 2p shell and out of the cell, while the valence electrons relax, without spin, and the atoms and the other core electrons are held. That cost less the 1s level's depth is set against its mean over eight O, or two atoms of that metal, drawn at random from the perfect cell, and the difference is added to the initial-state shift. A defect's cell is aligned with the perfect one on the levels of the half of the atoms that lie furthest from the defect. The atoms described are any hydroxyl's O, the nearest metal to any H on metal and, where electrons are trapped, the nearby metal or pair of metals whose spheres gain most s electrons in r²SCAN. Beside an H, those must also match the metals that hold the electrons in our DFT code. If that leaves no O or no metal, the most changed one is added, which is that within 4 Å whose 1s level the defect moves most, up or down. In, Ga and Zn count as bonded to O within 2.65, 2.35 and 2.5 Å, and to H within 2.45, 2.2 and 2.25, and H to O within 1.3. An initial-state shift can have the wrong sign beside a defect: in our first 450 or so defects, r²SCAN's hole added 0.4 to 1.0 eV at a hydroxyl, and took 0.3 to 1.0 eV from a metal with trapped electrons, 0.2 ± 0.1 from a hydride's metal and 0.1 ± 0.2 from an O beside a vacancy. Beside a charged defect that was alone, with no free carriers, the shifts would be roughly 0.2 eV higher for each positive charge and lower for each negative one, which can be 100% of them, and that isn't added. The few drawn atoms leave the zero of the shifts with a hole unsure by about 0.04 eV, or 8% of a shift of 0.5 eV. In five defects' cells, a cutoff of 600 eV or four k-points moved r²SCAN's shifts by at most 0.01 eV, or 2% of their mean size. Between gases, such shifts were within about 5% of those of PySCF with all electrons, though each metal had only two or three gases. No larger cell was tried, and no second code has repeated a film. Against hydroxyls' measured O 1s shifts in eight crystalline hydroxides and oxyhydroxides, r²SCAN's were 14% (0.16 eV) off on average, mostly too small, which passes our bar of 25%. LAK's and HSE06's were 12% off. In amorphous InGaZnO₄, ZnGa₂O₄ and ZnAl₂O₄, seven separations of O 1s from a metal's line, less the same in that metal's own oxide, were 92% (0.23 eV) off in r²SCAN, which misses that bar, though the sources themselves scatter by 0.1 to 0.3 eV. The shifts of metal–metal bonds in GaSe and InSe had the right sign and were 33% too small, but are too few for a test. No shift at a vacancy or a hydride was checked."], "members": [{"member": "cell 1, site 119", "note": "Its form lies over another that a wider search found at its site. Its form is of a sort that usually isn't the lowest at this charge."}, {"member": "cell 1, site 157", "note": "Its form is of a sort that usually isn't the lowest at this charge."}, {"member": "cell 1, site 162", "note": "Its form is of a sort that usually isn't the lowest at this charge.", "r²SCAN": -0.2}, {"member": "cell 1, site 77", "note": "Its form is of a sort that usually isn't the lowest at this charge.", "r²SCAN": -0.12}, {"member": "cell 1, site 94", "note": "Its form leaves a lasting rearrangement of the film. Its form is of a sort that usually isn't the lowest at this charge."}, {"member": "cell 1, site 97", "note": "Its form leaves a lasting rearrangement of the film. Its form is of a sort that usually isn't the lowest at this charge.", "r²SCAN": -0.17}, {"member": "cell 1, site 98", "note": "Its form is of a sort that usually isn't the lowest at this charge. Its form relaxes to another structure in HSE06.", "r²SCAN": 0.06}, {"member": "cell 2, site 100", "note": "Its form is of a sort that usually isn't the lowest at this charge."}, {"member": "cell 2, site 132", "note": "Its form is of a sort that usually isn't the lowest at this charge.", "r²SCAN": -0.08}, {"member": "cell 2, site 134", "note": "Its form is of a sort that usually isn't the lowest at this charge.", "r²SCAN": -0.1}, {"member": "cell 2, site 136", "note": "Its form is of a sort that usually isn't the lowest at this charge. Its form relaxes to another structure in HSE06."}, {"member": "cell 2, site 148", "note": "Its form leaves a lasting rearrangement of the film. Its form is of a sort that usually isn't the lowest at this charge.", "r²SCAN": 0.03}, {"member": "cell 2, site 164", "note": "Its form leaves a lasting rearrangement of the film. Its form is of a sort that usually isn't the lowest at this charge.", "r²SCAN": -0.04}, {"member": "cell 2, site 83", "note": "Its form leaves a lasting rearrangement of the film. Its form is of a sort that usually isn't the lowest at this charge.", "r²SCAN": 0.01}, {"member": "cell 2, site 89", "note": "Its form leaves a lasting rearrangement of the film. Its form lies over another that a wider search found at its site. Its form is of a sort that usually isn't the lowest at this charge.", "r²SCAN": 0.08}, {"member": "cell 2, site 89, from a later search", "note": "Its form is of a sort that usually isn't the lowest at this charge.", "r²SCAN": -0.22}, {"member": "cell 3, site 109", "note": "Its form is of a sort that usually isn't the lowest at this charge."}, {"member": "cell 3, site 110", "note": "Its form is of a sort that usually isn't the lowest at this charge."}, {"member": "cell 3, site 113", "note": "Its form leaves a lasting rearrangement of the film. Its form is of a sort that usually isn't the lowest at this charge.", "r²SCAN": -0.09}, {"member": "cell 3, site 119", "note": "Its form is of a sort that usually isn't the lowest at this charge.", "r²SCAN": -0.12}, {"member": "cell 3, site 145", "note": "Its form is of a sort that usually isn't the lowest at this charge. Its form relaxes to another structure in HSE06.", "r²SCAN": -0.22}, {"member": "cell 3, site 151", "note": "Its form leaves a lasting rearrangement of the film. Its form is of a sort that usually isn't the lowest at this charge."}, {"member": "cell 3, site 72", "note": "Its form leaves a lasting rearrangement of the film. Its form is of a sort that usually isn't the lowest at this charge.", "r²SCAN": -0.04}, {"member": "cell 3, site 99", "note": "Its form is of a sort that usually isn't the lowest at this charge.", "r²SCAN": -0.12}, {"member": "cell 4, site 102", "note": "Its form lies over another that a wider search found at its site. Its form is of a sort that usually isn't the lowest at this charge."}, {"member": "cell 4, site 106", "note": "Its form lies over another that a wider search found at its site. Its form is of a sort that usually isn't the lowest at this charge."}, {"member": "cell 4, site 106, from a later search", "note": "Its form leaves a lasting rearrangement of the film. Its form is of a sort that usually isn't the lowest at this charge."}, {"member": "cell 4, site 122", "note": "Its form is of a sort that usually isn't the lowest at this charge.", "r²SCAN": -0.17}, {"member": "cell 4, site 130", "note": "Its form is of a sort that usually isn't the lowest at this charge.", "r²SCAN": -0.12}, {"member": "cell 4, site 136", "note": "Its form is of a sort that usually isn't the lowest at this charge.", "r²SCAN": -0.06}, {"member": "cell 4, site 162", "note": "Its form leaves a lasting rearrangement of the film. Its form lies over another that a wider search found at its site. Its form is of a sort that usually isn't the lowest at this charge."}, {"note": "Its form leaves a lasting rearrangement of the film. Its form is of a sort that usually isn't the lowest at this charge."}, {"member": "cell 4, site 73", "note": "Its form is of a sort that usually isn't the lowest at this charge."}, {"member": "cell 4, site 92", "note": "Its form is of a sort that usually isn't the lowest at this charge.", "r²SCAN": -0.17}, {"member": "cell 5, site 102", "note": "Its form leaves a lasting rearrangement of the film. Its form is of a sort that usually isn't the lowest at this charge.", "r²SCAN": -0.07}, {"member": "cell 5, site 152", "note": "Its form is of a sort that usually isn't the lowest at this charge.", "r²SCAN": 0.05}, {"member": "cell 5, site 159", "note": "Its form is of a sort that usually isn't the lowest at this charge.", "r²SCAN": -0.12}, {"member": "cell 5, site 74", "note": "Its form is of a sort that usually isn't the lowest at this charge.", "r²SCAN": -0.12}, {"member": "cell 5, site 80", "note": "Its form is of a sort that usually isn't the lowest at this charge."}, {"member": "cell 5, site 89", "note": "Its form leaves a lasting rearrangement of the film. Its form is of a sort that usually isn't the lowest at this charge.", "r²SCAN": -0.12}, {"member": "cell 5, site 92", "note": "Its form is of a sort that usually isn't the lowest at this charge.", "r²SCAN": -0.2}, {"member": "cell 5, site 96", "note": "Its form is of a sort that usually isn't the lowest at this charge."}, {"member": "cell 6, site 119", "note": "Its form leaves a lasting rearrangement of the film. Its form is of a sort that usually isn't the lowest at this charge.", "r²SCAN": -0.1}, {"member": "cell 6, site 131", "note": "Its form is of a sort that usually isn't the lowest at this charge."}, {"member": "cell 6, site 132", "note": "Its form is of a sort that usually isn't the lowest at this charge."}, {"member": "cell 6, site 149", "note": "Its form is of a sort that usually isn't the lowest at this charge."}, {"member": "cell 6, site 161", "note": "Its form is of a sort that usually isn't the lowest at this charge.", "r²SCAN": -0.21}, {"member": "cell 6, site 166", "note": "Its form is of a sort that usually isn't the lowest at this charge."}, {"member": "cell 6, site 73", "note": "Its form is of a sort that usually isn't the lowest at this charge.", "r²SCAN": -0.21}, {"member": "cell 6, site 92", "note": "Its form is of a sort that usually isn't the lowest at this charge."}, {"member": "cell 7, site 105", "note": "Its form leaves a lasting rearrangement of the film. Its form is of a sort that usually isn't the lowest at this charge.", "r²SCAN": 0.0}, {"member": "cell 7, site 114", "note": "Its form is of a sort that usually isn't the lowest at this charge.", "r²SCAN": -0.2}, {"member": "cell 7, site 117", "note": "Its form is of a sort that usually isn't the lowest at this charge.", "r²SCAN": -0.22}, {"member": "cell 7, site 124", "note": "Its form leaves a lasting rearrangement of the film. Its form is of a sort that usually isn't the lowest at this charge."}, {"member": "cell 7, site 126", "note": "Its form is of a sort that usually isn't the lowest at this charge.", "r²SCAN": 0.07}, {"member": "cell 7, site 140", "note": "Its form is of a sort that usually isn't the lowest at this charge.", "r²SCAN": -0.17}, {"member": "cell 7, site 145", "note": "Its form is of a sort that usually isn't the lowest at this charge.", "r²SCAN": -0.01}, {"member": "cell 7, site 153", "note": "Its form is of a sort that usually isn't the lowest at this charge.", "r²SCAN": -0.08}, {"member": "cell 8, site 101", "note": "Its form is of a sort that usually isn't the lowest at this charge.", "r²SCAN": -0.09}, {"member": "cell 8, site 111", "note": "Its form is of a sort that usually isn't the lowest at this charge."}, {"member": "cell 8, site 114", "note": "Its form leaves a lasting rearrangement of the film. Its form is of a sort that usually isn't the lowest at this charge.", "r²SCAN": -0.12}, {"member": "cell 8, site 121", "note": "Its form leaves a lasting rearrangement of the film. Its form is of a sort that usually isn't the lowest at this charge.", "r²SCAN": 0.0}, {"member": "cell 8, site 126", "note": "Its form leaves a lasting rearrangement of the film. Its form is of a sort that usually isn't the lowest at this charge."}, {"member": "cell 8, site 155", "note": "Its form leaves a lasting rearrangement of the film. Its form is of a sort that usually isn't the lowest at this charge.", "r²SCAN": -0.1}, {"member": "cell 8, site 160", "note": "Its form leaves a lasting rearrangement of the film. Its form is of a sort that usually isn't the lowest at this charge.", "r²SCAN": 0.04}, {"member": "cell 8, site 93", "note": "Its form is of a sort that usually isn't the lowest at this charge.", "r²SCAN": -0.17}]}, {"quantity": "the change from the perfect film in the number of the cell's O with an initial-state shift of over +0.8 eV at charge −1", "methods_and_checks": ["Plane-wave PAW DFT in VASP 6.6.1, with the potentials In_d, Ga_d_GW, Zn, O and H, at 450 eV, in a periodic amorphous cell of about 72 metal atoms, made self-consistent at the one k-point (¼, ¼, ¼). Each run begins with a rough one in PBEsol, which in a charged cell gives a BRMIX warning, as it starts from neutral atoms. Every run is a single point at a structure that r²SCAN relaxed in our DFT code, in a cell that a learned potential had quenched. A defect's structure is a minimum from a search about one site. It needn't be the lowest there, nor its charge the stable one. The cell has one defect for about 100 O, and a uniform background cancels any charge. Its O are matched to the perfect film's by the least movement, which also names any vacant site, and a distance from the defect is from the nearest of that site and its H. r²SCAN and LAK are meta-GGAs, and HSE06 is a screened hybrid. A shift is a core electron's binding energy, as XPS sees it, less its element's mean in the perfect cell. An initial-state shift has no hole, and is that of the depth of r²SCAN's 1s level, for the metals too. A shift with the hole comes from the cost in total energy of taking an electron from one atom's O 1s, In 3d, Ga 2p or Zn 2p shell and out of the cell, while the valence electrons relax, without spin, and the atoms and the other core electrons are held. That cost less the 1s level's depth is set against its mean over eight O, or two atoms of that metal, drawn at random from the perfect cell, and the difference is added to the initial-state shift. A defect's cell is aligned with the perfect one on the levels of the half of the atoms that lie furthest from the defect. The atoms described are any hydroxyl's O, the nearest metal to any H on metal and, where electrons are trapped, the nearby metal or pair of metals whose spheres gain most s electrons in r²SCAN. Beside an H, those must also match the metals that hold the electrons in our DFT code. If that leaves no O or no metal, the most changed one is added, which is that within 4 Å whose 1s level the defect moves most, up or down. In, Ga and Zn count as bonded to O within 2.65, 2.35 and 2.5 Å, and to H within 2.45, 2.2 and 2.25, and H to O within 1.3. An initial-state shift can have the wrong sign beside a defect: in our first 450 or so defects, r²SCAN's hole added 0.4 to 1.0 eV at a hydroxyl, and took 0.3 to 1.0 eV from a metal with trapped electrons, 0.2 ± 0.1 from a hydride's metal and 0.1 ± 0.2 from an O beside a vacancy. Beside a charged defect that was alone, with no free carriers, the shifts would be roughly 0.2 eV higher for each positive charge and lower for each negative one, which can be 100% of them, and that isn't added. The few drawn atoms leave the zero of the shifts with a hole unsure by about 0.04 eV, or 8% of a shift of 0.5 eV. In five defects' cells, a cutoff of 600 eV or four k-points moved r²SCAN's shifts by at most 0.01 eV, or 2% of their mean size. Between gases, such shifts were within about 5% of those of PySCF with all electrons, though each metal had only two or three gases. No larger cell was tried, and no second code has repeated a film. Against hydroxyls' measured O 1s shifts in eight crystalline hydroxides and oxyhydroxides, r²SCAN's were 14% (0.16 eV) off on average, mostly too small, which passes our bar of 25%. LAK's and HSE06's were 12% off. In amorphous InGaZnO₄, ZnGa₂O₄ and ZnAl₂O₄, seven separations of O 1s from a metal's line, less the same in that metal's own oxide, were 92% (0.23 eV) off in r²SCAN, which misses that bar, though the sources themselves scatter by 0.1 to 0.3 eV. The shifts of metal–metal bonds in GaSe and InSe had the right sign and were 33% too small, but are too few for a test. No shift at a vacancy or a hydride was checked."], "members": [{"member": "cell 1, site 119", "note": "Its form lies over another that a wider search found at its site. Its form is of a sort that usually isn't the lowest at this charge.", "r²SCAN": 1.0}, {"member": "cell 1, site 157", "note": "Its form is of a sort that usually isn't the lowest at this charge.", "r²SCAN": -1.0}, {"member": "cell 1, site 162", "note": "Its form is of a sort that usually isn't the lowest at this charge.", "r²SCAN": 0.0}, {"member": "cell 1, site 77", "note": "Its form is of a sort that usually isn't the lowest at this charge.", "r²SCAN": -1.0}, {"member": "cell 1, site 94", "note": "Its form leaves a lasting rearrangement of the film. Its form is of a sort that usually isn't the lowest at this charge.", "r²SCAN": 0.0}, {"member": "cell 1, site 97", "note": "Its form leaves a lasting rearrangement of the film. Its form is of a sort that usually isn't the lowest at this charge.", "r²SCAN": -1.0}, {"member": "cell 1, site 98", "note": "Its form is of a sort that usually isn't the lowest at this charge. Its form relaxes to another structure in HSE06.", "r²SCAN": 0.0}, {"member": "cell 2, site 100", "note": "Its form is of a sort that usually isn't the lowest at this charge.", "r²SCAN": 0.0}, {"member": "cell 2, site 132", "note": "Its form is of a sort that usually isn't the lowest at this charge.", "r²SCAN": 0.0}, {"member": "cell 2, site 134", "note": "Its form is of a sort that usually isn't the lowest at this charge.", "r²SCAN": 0.0}, {"member": "cell 2, site 136", "note": "Its form is of a sort that usually isn't the lowest at this charge. Its form relaxes to another structure in HSE06.", "r²SCAN": 1.0}, {"member": "cell 2, site 148", "note": "Its form leaves a lasting rearrangement of the film. Its form is of a sort that usually isn't the lowest at this charge.", "r²SCAN": 1.0}, {"member": "cell 2, site 164", "note": "Its form leaves a lasting rearrangement of the film. Its form is of a sort that usually isn't the lowest at this charge.", "r²SCAN": 0.0}, {"member": "cell 2, site 83", "note": "Its form leaves a lasting rearrangement of the film. Its form is of a sort that usually isn't the lowest at this charge.", "r²SCAN": 0.0}, {"member": "cell 2, site 89", "note": "Its form leaves a lasting rearrangement of the film. Its form lies over another that a wider search found at its site. Its form is of a sort that usually isn't the lowest at this charge.", "r²SCAN": 1.0}, {"member": "cell 2, site 89, from a later search", "note": "Its form is of a sort that usually isn't the lowest at this charge.", "r²SCAN": 0.0}, {"member": "cell 3, site 109", "note": "Its form is of a sort that usually isn't the lowest at this charge.", "r²SCAN": -1.0}, {"member": "cell 3, site 110", "note": "Its form is of a sort that usually isn't the lowest at this charge.", "r²SCAN": -1.0}, {"member": "cell 3, site 113", "note": "Its form leaves a lasting rearrangement of the film. Its form is of a sort that usually isn't the lowest at this charge.", "r²SCAN": -1.0}, {"member": "cell 3, site 119", "note": "Its form is of a sort that usually isn't the lowest at this charge.", "r²SCAN": 0.0}, {"member": "cell 3, site 145", "note": "Its form is of a sort that usually isn't the lowest at this charge. Its form relaxes to another structure in HSE06.", "r²SCAN": -2.0}, {"member": "cell 3, site 151", "note": "Its form leaves a lasting rearrangement of the film. Its form is of a sort that usually isn't the lowest at this charge.", "r²SCAN": -2.0}, {"member": "cell 3, site 72", "note": "Its form leaves a lasting rearrangement of the film. Its form is of a sort that usually isn't the lowest at this charge.", "r²SCAN": -1.0}, {"member": "cell 3, site 99", "note": "Its form is of a sort that usually isn't the lowest at this charge.", "r²SCAN": 0.0}, {"member": "cell 4, site 102", "note": "Its form lies over another that a wider search found at its site. Its form is of a sort that usually isn't the lowest at this charge.", "r²SCAN": 0.0}, {"member": "cell 4, site 106", "note": "Its form lies over another that a wider search found at its site. Its form is of a sort that usually isn't the lowest at this charge.", "r²SCAN": 0.0}, {"member": "cell 4, site 106, from a later search", "note": "Its form leaves a lasting rearrangement of the film. Its form is of a sort that usually isn't the lowest at this charge.", "r²SCAN": -1.0}, {"member": "cell 4, site 122", "note": "Its form is of a sort that usually isn't the lowest at this charge.", "r²SCAN": 0.0}, {"member": "cell 4, site 130", "note": "Its form is of a sort that usually isn't the lowest at this charge.", "r²SCAN": 0.0}, {"member": "cell 4, site 136", "note": "Its form is of a sort that usually isn't the lowest at this charge.", "r²SCAN": 0.0}, {"member": "cell 4, site 162", "note": "Its form leaves a lasting rearrangement of the film. Its form lies over another that a wider search found at its site. Its form is of a sort that usually isn't the lowest at this charge.", "r²SCAN": 2.0}, {"note": "Its form leaves a lasting rearrangement of the film. Its form is of a sort that usually isn't the lowest at this charge.", "r²SCAN": 1.0}, {"member": "cell 4, site 73", "note": "Its form is of a sort that usually isn't the lowest at this charge.", "r²SCAN": 0.0}, {"member": "cell 4, site 92", "note": "Its form is of a sort that usually isn't the lowest at this charge.", "r²SCAN": 0.0}, {"member": "cell 5, site 102", "note": "Its form leaves a lasting rearrangement of the film. Its form is of a sort that usually isn't the lowest at this charge.", "r²SCAN": 1.0}, {"member": "cell 5, site 152", "note": "Its form is of a sort that usually isn't the lowest at this charge.", "r²SCAN": 1.0}, {"member": "cell 5, site 159", "note": "Its form is of a sort that usually isn't the lowest at this charge.", "r²SCAN": 0.0}, {"member": "cell 5, site 74", "note": "Its form is of a sort that usually isn't the lowest at this charge.", "r²SCAN": 0.0}, {"member": "cell 5, site 80", "note": "Its form is of a sort that usually isn't the lowest at this charge.", "r²SCAN": 0.0}, {"member": "cell 5, site 89", "note": "Its form leaves a lasting rearrangement of the film. Its form is of a sort that usually isn't the lowest at this charge.", "r²SCAN": 0.0}, {"member": "cell 5, site 92", "note": "Its form is of a sort that usually isn't the lowest at this charge.", "r²SCAN": 0.0}, {"member": "cell 5, site 96", "note": "Its form is of a sort that usually isn't the lowest at this charge.", "r²SCAN": 0.0}, {"member": "cell 6, site 119", "note": "Its form leaves a lasting rearrangement of the film. Its form is of a sort that usually isn't the lowest at this charge.", "r²SCAN": 0.0}, {"member": "cell 6, site 131", "note": "Its form is of a sort that usually isn't the lowest at this charge.", "r²SCAN": 0.0}, {"member": "cell 6, site 132", "note": "Its form is of a sort that usually isn't the lowest at this charge.", "r²SCAN": 1.0}, {"member": "cell 6, site 149", "note": "Its form is of a sort that usually isn't the lowest at this charge.", "r²SCAN": 0.0}, {"member": "cell 6, site 161", "note": "Its form is of a sort that usually isn't the lowest at this charge.", "r²SCAN": 1.0}, {"member": "cell 6, site 166", "note": "Its form is of a sort that usually isn't the lowest at this charge.", "r²SCAN": 1.0}, {"member": "cell 6, site 73", "note": "Its form is of a sort that usually isn't the lowest at this charge.", "r²SCAN": 1.0}, {"member": "cell 6, site 92", "note": "Its form is of a sort that usually isn't the lowest at this charge.", "r²SCAN": 0.0}, {"member": "cell 7, site 105", "note": "Its form leaves a lasting rearrangement of the film. Its form is of a sort that usually isn't the lowest at this charge.", "r²SCAN": 0.0}, {"member": "cell 7, site 114", "note": "Its form is of a sort that usually isn't the lowest at this charge.", "r²SCAN": -1.0}, {"member": "cell 7, site 117", "note": "Its form is of a sort that usually isn't the lowest at this charge.", "r²SCAN": -1.0}, {"member": "cell 7, site 124", "note": "Its form leaves a lasting rearrangement of the film. Its form is of a sort that usually isn't the lowest at this charge.", "r²SCAN": -1.0}, {"member": "cell 7, site 126", "note": "Its form is of a sort that usually isn't the lowest at this charge.", "r²SCAN": 0.0}, {"member": "cell 7, site 140", "note": "Its form is of a sort that usually isn't the lowest at this charge.", "r²SCAN": -1.0}, {"member": "cell 7, site 145", "note": "Its form is of a sort that usually isn't the lowest at this charge.", "r²SCAN": -1.0}, {"member": "cell 7, site 153", "note": "Its form is of a sort that usually isn't the lowest at this charge.", "r²SCAN": 0.0}, {"member": "cell 8, site 101", "note": "Its form is of a sort that usually isn't the lowest at this charge.", "r²SCAN": 1.0}, {"member": "cell 8, site 111", "note": "Its form is of a sort that usually isn't the lowest at this charge.", "r²SCAN": 0.0}, {"member": "cell 8, site 114", "note": "Its form leaves a lasting rearrangement of the film. Its form is of a sort that usually isn't the lowest at this charge.", "r²SCAN": 1.0}, {"member": "cell 8, site 121", "note": "Its form leaves a lasting rearrangement of the film. Its form is of a sort that usually isn't the lowest at this charge.", "r²SCAN": 0.0}, {"member": "cell 8, site 126", "note": "Its form leaves a lasting rearrangement of the film. Its form is of a sort that usually isn't the lowest at this charge.", "r²SCAN": 0.0}, {"member": "cell 8, site 155", "note": "Its form leaves a lasting rearrangement of the film. Its form is of a sort that usually isn't the lowest at this charge.", "r²SCAN": 1.0}, {"member": "cell 8, site 160", "note": "Its form leaves a lasting rearrangement of the film. Its form is of a sort that usually isn't the lowest at this charge.", "r²SCAN": 0.0}, {"member": "cell 8, site 93", "note": "Its form is of a sort that usually isn't the lowest at this charge.", "r²SCAN": -1.0}]}, {"quantity": "the change from the perfect film in the mean initial-state shift of the O other than a hydroxyl's within 4 Å of the defect at charge −1 (with two electrons trapped on metals), in eV", "methods_and_checks": ["Plane-wave PAW DFT in VASP 6.6.1, with the potentials In_d, Ga_d_GW, Zn, O and H, at 450 eV, in a periodic amorphous cell of about 72 metal atoms, made self-consistent at the one k-point (¼, ¼, ¼). Each run begins with a rough one in PBEsol, which in a charged cell gives a BRMIX warning, as it starts from neutral atoms. Every run is a single point at a structure that r²SCAN relaxed in our DFT code, in a cell that a learned potential had quenched. A defect's structure is a minimum from a search about one site. It needn't be the lowest there, nor its charge the stable one. The cell has one defect for about 100 O, and a uniform background cancels any charge. Its O are matched to the perfect film's by the least movement, which also names any vacant site, and a distance from the defect is from the nearest of that site and its H. r²SCAN and LAK are meta-GGAs, and HSE06 is a screened hybrid. A shift is a core electron's binding energy, as XPS sees it, less its element's mean in the perfect cell. An initial-state shift has no hole, and is that of the depth of r²SCAN's 1s level, for the metals too. A shift with the hole comes from the cost in total energy of taking an electron from one atom's O 1s, In 3d, Ga 2p or Zn 2p shell and out of the cell, while the valence electrons relax, without spin, and the atoms and the other core electrons are held. That cost less the 1s level's depth is set against its mean over eight O, or two atoms of that metal, drawn at random from the perfect cell, and the difference is added to the initial-state shift. A defect's cell is aligned with the perfect one on the levels of the half of the atoms that lie furthest from the defect. The atoms described are any hydroxyl's O, the nearest metal to any H on metal and, where electrons are trapped, the nearby metal or pair of metals whose spheres gain most s electrons in r²SCAN. Beside an H, those must also match the metals that hold the electrons in our DFT code. If that leaves no O or no metal, the most changed one is added, which is that within 4 Å whose 1s level the defect moves most, up or down. In, Ga and Zn count as bonded to O within 2.65, 2.35 and 2.5 Å, and to H within 2.45, 2.2 and 2.25, and H to O within 1.3. An initial-state shift can have the wrong sign beside a defect: in our first 450 or so defects, r²SCAN's hole added 0.4 to 1.0 eV at a hydroxyl, and took 0.3 to 1.0 eV from a metal with trapped electrons, 0.2 ± 0.1 from a hydride's metal and 0.1 ± 0.2 from an O beside a vacancy. Beside a charged defect that was alone, with no free carriers, the shifts would be roughly 0.2 eV higher for each positive charge and lower for each negative one, which can be 100% of them, and that isn't added. The few drawn atoms leave the zero of the shifts with a hole unsure by about 0.04 eV, or 8% of a shift of 0.5 eV. In five defects' cells, a cutoff of 600 eV or four k-points moved r²SCAN's shifts by at most 0.01 eV, or 2% of their mean size. Between gases, such shifts were within about 5% of those of PySCF with all electrons, though each metal had only two or three gases. No larger cell was tried, and no second code has repeated a film. Against hydroxyls' measured O 1s shifts in eight crystalline hydroxides and oxyhydroxides, r²SCAN's were 14% (0.16 eV) off on average, mostly too small, which passes our bar of 25%. LAK's and HSE06's were 12% off. In amorphous InGaZnO₄, ZnGa₂O₄ and ZnAl₂O₄, seven separations of O 1s from a metal's line, less the same in that metal's own oxide, were 92% (0.23 eV) off in r²SCAN, which misses that bar, though the sources themselves scatter by 0.1 to 0.3 eV. The shifts of metal–metal bonds in GaSe and InSe had the right sign and were 33% too small, but are too few for a test. No shift at a vacancy or a hydride was checked."], "members": [{"member": "cell 1, site 119", "note": "Its form is shallow in r²SCAN, and may ionise in a larger cell. Its form leaves a lasting rearrangement of the film. Its form lies over another that a wider search found at its site. Its form is of a sort that in HSE06 is almost never as stable as charge +1, except in Ga-rich films with no In.", "r²SCAN": -0.09}, {"member": "cell 1, site 157", "note": "Its form lies over another that a wider search found at its site. Its form is of a sort that in HSE06 is almost never as stable as charge +1, except in Ga-rich films with no In.", "r²SCAN": -0.17}, {"member": "cell 1, site 162", "note": "Its form leaves a lasting rearrangement of the film. Its form is of a sort that in HSE06 is almost never as stable as charge +1, except in Ga-rich films with no In.", "r²SCAN": 0.03}, {"member": "cell 1, site 77", "note": "Its form is shallow in r²SCAN, and may ionise in a larger cell. Its form lies over another that a wider search found at its site. Its form is of a sort that in HSE06 is almost never as stable as charge +1, except in Ga-rich films with no In.", "r²SCAN": 0.0}, {"member": "cell 1, site 81", "note": "Its form is shallow in r²SCAN, and may ionise in a larger cell. Its form leaves a lasting rearrangement of the film. Its form is of a sort that in HSE06 is almost never as stable as charge +1, except in Ga-rich films with no In.", "r²SCAN": -0.09}, {"member": "cell 1, site 94", "note": "Its form leaves a lasting rearrangement of the film. Its form is of a sort that in HSE06 is almost never as stable as charge +1, except in Ga-rich films with no In.", "r²SCAN": 0.1}, {"member": "cell 1, site 97", "note": "Its form leaves a lasting rearrangement of the film. Its form is of a sort that in HSE06 is almost never as stable as charge +1, except in Ga-rich films with no In.", "r²SCAN": 0.06}, {"member": "cell 1, site 98", "note": "Its form is shallow in r²SCAN, and may ionise in a larger cell. Its form is of a sort that in HSE06 is almost never as stable as charge +1, except in Ga-rich films with no In.", "r²SCAN": -0.06}, {"member": "cell 2, site 100", "note": "Its form is shallow in r²SCAN, and may ionise in a larger cell. Its form is of a sort that in HSE06 is almost never as stable as charge +1, except in Ga-rich films with no In.", "r²SCAN": -0.03}, {"member": "cell 2, site 132", "note": "Its form is shallow in r²SCAN, and may ionise in a larger cell. Its form is of a sort that in HSE06 is almost never as stable as charge +1, except in Ga-rich films with no In.", "r²SCAN": 0.08}, {"member": "cell 2, site 134", "note": "Its form is shallow in r²SCAN, and may ionise in a larger cell. Its form leaves a lasting rearrangement of the film. Its form lies over another that a wider search found at its site. Its form is of a sort that in HSE06 is almost never as stable as charge +1, except in Ga-rich films with no In."}, {"member": "cell 2, site 136", "note": "Its form is shallow in r²SCAN, and may ionise in a larger cell. Its form lies over another that a wider search found at its site. Its form is of a sort that in HSE06 is almost never as stable as charge +1, except in Ga-rich films with no In.", "r²SCAN": -0.07}, {"member": "cell 2, site 148", "note": "Its form is of a sort that in HSE06 is almost never as stable as charge +1, except in Ga-rich films with no In."}, {"member": "cell 2, site 164", "note": "Its form leaves a lasting rearrangement of the film. Its form is of a sort that in HSE06 is almost never as stable as charge +1, except in Ga-rich films with no In.", "r²SCAN": -0.1}, {"member": "cell 2, site 83", "note": "Its form leaves a lasting rearrangement of the film. Its form is of a sort that in HSE06 is almost never as stable as charge +1, except in Ga-rich films with no In."}, {"member": "cell 2, site 89", "note": "Its form leaves a lasting rearrangement of the film. Its form is of a sort that in HSE06 is almost never as stable as charge +1, except in Ga-rich films with no In.", "r²SCAN": -0.09}, {"member": "cell 3, site 109", "note": "Its form is of a sort that in HSE06 is almost never as stable as charge +1, except in Ga-rich films with no In.", "r²SCAN": -0.06}, {"member": "cell 3, site 110", "note": "Its form leaves a lasting rearrangement of the film. Its form is of a sort that in HSE06 is almost never as stable as charge +1, except in Ga-rich films with no In.", "r²SCAN": -0.06}, {"member": "cell 3, site 113", "note": "Its form leaves a lasting rearrangement of the film. Its form lies over another that a wider search found at its site. Its form is of a sort that in HSE06 is almost never as stable as charge +1, except in Ga-rich films with no In.", "r²SCAN": -0.2}, {"note": "Its form leaves a lasting rearrangement of the film. Its form is of a sort that in HSE06 is almost never as stable as charge +1, except in Ga-rich films with no In.", "r²SCAN": 0.0}, {"member": "cell 3, site 119", "note": "Its form leaves a lasting rearrangement of the film. Its form is of a sort that in HSE06 is almost never as stable as charge +1, except in Ga-rich films with no In.", "r²SCAN": 0.02}, {"member": "cell 3, site 145", "note": "Its form is of a sort that in HSE06 is almost never as stable as charge +1, except in Ga-rich films with no In.", "r²SCAN": -0.05}, {"member": "cell 3, site 151", "note": "Its form is of a sort that in HSE06 is almost never as stable as charge +1, except in Ga-rich films with no In.", "r²SCAN": 0.02}, {"member": "cell 3, site 99", "note": "Its form leaves a lasting rearrangement of the film. Its form lies over another that a wider search found at its site. Its form is of a sort that in HSE06 is almost never as stable as charge +1, except in Ga-rich films with no In.", "r²SCAN": 0.04}, {"member": "cell 4, site 102", "note": "Its form is shallow in r²SCAN, and may ionise in a larger cell. Its form leaves a lasting rearrangement of the film. Its form is of a sort that in HSE06 is almost never as stable as charge +1, except in Ga-rich films with no In."}, {"member": "cell 4, site 106", "note": "Its form is shallow in r²SCAN, and may ionise in a larger cell. Its form leaves a lasting rearrangement of the film. Its form lies over another that a wider search found at its site. Its form is of a sort that in HSE06 is almost never as stable as charge +1, except in Ga-rich films with no In.", "r²SCAN": -0.3}, {"member": "cell 4, site 122", "note": "Its form leaves a lasting rearrangement of the film. Its form is of a sort that in HSE06 is almost never as stable as charge +1, except in Ga-rich films with no In."}, {"member": "cell 4, site 130", "note": "Its form is shallow in r²SCAN, and may ionise in a larger cell. Its form is of a sort that in HSE06 is almost never as stable as charge +1, except in Ga-rich films with no In.", "r²SCAN": -0.06}, {"member": "cell 4, site 136", "note": "Its form is shallow in r²SCAN, and may ionise in a larger cell. Its form leaves a lasting rearrangement of the film. Its form is of a sort that in HSE06 is almost never as stable as charge +1, except in Ga-rich films with no In.", "r²SCAN": 0.09}, {"member": "cell 4, site 162", "note": "Its form is shallow in r²SCAN, and may ionise in a larger cell. Its form leaves a lasting rearrangement of the film. Its form is of a sort that in HSE06 is almost never as stable as charge +1, except in Ga-rich films with no In.", "r²SCAN": -0.05}, {"member": "cell 4, site 73", "note": "Its form is shallow in r²SCAN, and may ionise in a larger cell. Its form is of a sort that in HSE06 is almost never as stable as charge +1, except in Ga-rich films with no In."}, {"member": "cell 4, site 92", "note": "Its form leaves a lasting rearrangement of the film. Its form is of a sort that in HSE06 is almost never as stable as charge +1, except in Ga-rich films with no In.", "r²SCAN": -0.02}, {"member": "cell 5, site 102", "note": "Its form is shallow in r²SCAN, and may ionise in a larger cell. Its form is of a sort that in HSE06 is almost never as stable as charge +1, except in Ga-rich films with no In.", "r²SCAN": 0.02}, {"member": "cell 5, site 152", "note": "Its form is shallow in r²SCAN, and may ionise in a larger cell. Its form leaves a lasting rearrangement of the film. Its form is of a sort that in HSE06 is almost never as stable as charge +1, except in Ga-rich films with no In.", "r²SCAN": 0.02}, {"member": "cell 5, site 159", "note": "Its form leaves a lasting rearrangement of the film. Its form is of a sort that in HSE06 is almost never as stable as charge +1, except in Ga-rich films with no In.", "r²SCAN": -0.12}, {"member": "cell 5, site 74", "note": "Its form is shallow in r²SCAN, and may ionise in a larger cell. Its form is of a sort that in HSE06 is almost never as stable as charge +1, except in Ga-rich films with no In.", "r²SCAN": -0.05}, {"member": "cell 5, site 80", "note": "Its form is shallow in r²SCAN, and may ionise in a larger cell. Its form lies over another that a wider search found at its site. Its form is of a sort that in HSE06 is almost never as stable as charge +1, except in Ga-rich films with no In."}, {"member": "cell 5, site 89", "note": "Its form is of a sort that in HSE06 is almost never as stable as charge +1, except in Ga-rich films with no In.", "r²SCAN": -0.04}, {"member": "cell 5, site 92", "note": "Its form leaves a lasting rearrangement of the film. Its form lies over another that a wider search found at its site. Its form is of a sort that in HSE06 is almost never as stable as charge +1, except in Ga-rich films with no In.", "r²SCAN": -0.04}, {"member": "cell 5, site 96", "note": "Its form leaves a lasting rearrangement of the film. Its form is of a sort that in HSE06 is almost never as stable as charge +1, except in Ga-rich films with no In. Its form relaxes to another structure in HSE06.", "r²SCAN": -0.03}, {"member": "cell 6, site 119", "note": "Its form is of a sort that in HSE06 is almost never as stable as charge +1, except in Ga-rich films with no In.", "r²SCAN": -0.12}, {"member": "cell 6, site 131", "note": "Its form leaves a lasting rearrangement of the film. Its form is of a sort that in HSE06 is almost never as stable as charge +1, except in Ga-rich films with no In."}, {"member": "cell 6, site 132", "note": "Its form is of a sort that in HSE06 is almost never as stable as charge +1, except in Ga-rich films with no In."}, {"member": "cell 6, site 149", "note": "Its form is shallow in r²SCAN, and may ionise in a larger cell. Its form leaves a lasting rearrangement of the film. Its form is of a sort that in HSE06 is almost never as stable as charge +1, except in Ga-rich films with no In.", "r²SCAN": 0.05}, {"member": "cell 6, site 161", "note": "Its form is shallow in r²SCAN, and may ionise in a larger cell. Its form leaves a lasting rearrangement of the film. Its form is of a sort that in HSE06 is almost never as stable as charge +1, except in Ga-rich films with no In. Its form relaxes to another structure in HSE06.", "r²SCAN": 0.09}, {"member": "cell 6, site 166", "note": "Its form is shallow in r²SCAN, and may ionise in a larger cell. Its form is of a sort that in HSE06 is almost never as stable as charge +1, except in Ga-rich films with no In.", "r²SCAN": -0.04}, {"member": "cell 6, site 73", "note": "Its form is of a sort that in HSE06 is almost never as stable as charge +1, except in Ga-rich films with no In.", "r²SCAN": -0.05}, {"member": "cell 6, site 92", "note": "Its form is of a sort that in HSE06 is almost never as stable as charge +1, except in Ga-rich films with no In.", "r²SCAN": -0.1}, {"member": "cell 7, site 105", "note": "Its form is shallow in r²SCAN, and may ionise in a larger cell. Its form leaves a lasting rearrangement of the film. Its form lies over another that a wider search found at its site. Its form is of a sort that in HSE06 is almost never as stable as charge +1, except in Ga-rich films with no In.", "r²SCAN": -0.06}, {"member": "cell 7, site 114", "note": "Its form is shallow in r²SCAN, and may ionise in a larger cell. Its form leaves a lasting rearrangement of the film. Its form lies over another that a wider search found at its site. Its form is of a sort that in HSE06 is almost never as stable as charge +1, except in Ga-rich films with no In."}, {"member": "cell 7, site 117", "note": "Its form leaves a lasting rearrangement of the film. Its form is of a sort that in HSE06 is almost never as stable as charge +1, except in Ga-rich films with no In."}, {"member": "cell 7, site 124", "note": "Its form is shallow in r²SCAN, and may ionise in a larger cell. Its form leaves a lasting rearrangement of the film. Its form is of a sort that in HSE06 is almost never as stable as charge +1, except in Ga-rich films with no In. Its form relaxes to another structure in HSE06.", "r²SCAN": -0.06}, {"member": "cell 7, site 126", "note": "Its form is shallow in r²SCAN, and may ionise in a larger cell. Its form is of a sort that in HSE06 is almost never as stable as charge +1, except in Ga-rich films with no In. Its form relaxes to another structure in HSE06.", "r²SCAN": 0.17}, {"member": "cell 7, site 140", "note": "Its form is shallow in r²SCAN, and may ionise in a larger cell. Its form lies over another that a wider search found at its site. Its form is of a sort that in HSE06 is almost never as stable as charge +1, except in Ga-rich films with no In.", "r²SCAN": -0.09}, {"member": "cell 7, site 145", "note": "Its form is shallow in r²SCAN, and may ionise in a larger cell. Its form leaves a lasting rearrangement of the film. Its form is of a sort that in HSE06 is almost never as stable as charge +1, except in Ga-rich films with no In.", "r²SCAN": -0.02}, {"member": "cell 7, site 153", "note": "Its form leaves a lasting rearrangement of the film. Its form lies over another that a wider search found at its site. Its form is of a sort that in HSE06 is almost never as stable as charge +1, except in Ga-rich films with no In.", "r²SCAN": -0.09}, {"member": "cell 8, site 101", "note": "Its form leaves a lasting rearrangement of the film. Its form is of a sort that in HSE06 is almost never as stable as charge +1, except in Ga-rich films with no In."}, {"member": "cell 8, site 111", "note": "Its form is shallow in r²SCAN, and may ionise in a larger cell. Its form leaves a lasting rearrangement of the film. Its form is of a sort that in HSE06 is almost never as stable as charge +1, except in Ga-rich films with no In.", "r²SCAN": 0.12}, {"member": "cell 8, site 114", "note": "Its form is shallow in r²SCAN, and may ionise in a larger cell. Its form leaves a lasting rearrangement of the film. Its form is of a sort that in HSE06 is almost never as stable as charge +1, except in Ga-rich films with no In.", "r²SCAN": 0.05}, {"member": "cell 8, site 121", "note": "Its form leaves a lasting rearrangement of the film. Its form is of a sort that in HSE06 is almost never as stable as charge +1, except in Ga-rich films with no In.", "r²SCAN": -0.06}, {"member": "cell 8, site 126", "note": "Its form is shallow in r²SCAN, and may ionise in a larger cell. Its form leaves a lasting rearrangement of the film. Its form is of a sort that in HSE06 is almost never as stable as charge +1, except in Ga-rich films with no In."}, {"member": "cell 8, site 155", "note": "Its form leaves a lasting rearrangement of the film. Its form is of a sort that in HSE06 is almost never as stable as charge +1, except in Ga-rich films with no In.", "r²SCAN": -0.22}, {"member": "cell 8, site 160", "note": "Its form leaves a lasting rearrangement of the film. Its form is of a sort that in HSE06 is almost never as stable as charge +1, except in Ga-rich films with no In.", "r²SCAN": 0.0}, {"member": "cell 8, site 93", "note": "Its form leaves a lasting rearrangement of the film. Its form lies over another that a wider search found at its site. Its form is of a sort that in HSE06 is almost never as stable as charge +1, except in Ga-rich films with no In.", "r²SCAN": -0.4}]}, {"quantity": "the change from the perfect film in the number of the cell's O other than a hydroxyl's with an initial-state shift of over +0.8 eV at charge −1 (with two electrons trapped on metals)", "methods_and_checks": ["Plane-wave PAW DFT in VASP 6.6.1, with the potentials In_d, Ga_d_GW, Zn, O and H, at 450 eV, in a periodic amorphous cell of about 72 metal atoms, made self-consistent at the one k-point (¼, ¼, ¼). Each run begins with a rough one in PBEsol, which in a charged cell gives a BRMIX warning, as it starts from neutral atoms. Every run is a single point at a structure that r²SCAN relaxed in our DFT code, in a cell that a learned potential had quenched. A defect's structure is a minimum from a search about one site. It needn't be the lowest there, nor its charge the stable one. The cell has one defect for about 100 O, and a uniform background cancels any charge. Its O are matched to the perfect film's by the least movement, which also names any vacant site, and a distance from the defect is from the nearest of that site and its H. r²SCAN and LAK are meta-GGAs, and HSE06 is a screened hybrid. A shift is a core electron's binding energy, as XPS sees it, less its element's mean in the perfect cell. An initial-state shift has no hole, and is that of the depth of r²SCAN's 1s level, for the metals too. A shift with the hole comes from the cost in total energy of taking an electron from one atom's O 1s, In 3d, Ga 2p or Zn 2p shell and out of the cell, while the valence electrons relax, without spin, and the atoms and the other core electrons are held. That cost less the 1s level's depth is set against its mean over eight O, or two atoms of that metal, drawn at random from the perfect cell, and the difference is added to the initial-state shift. A defect's cell is aligned with the perfect one on the levels of the half of the atoms that lie furthest from the defect. The atoms described are any hydroxyl's O, the nearest metal to any H on metal and, where electrons are trapped, the nearby metal or pair of metals whose spheres gain most s electrons in r²SCAN. Beside an H, those must also match the metals that hold the electrons in our DFT code. If that leaves no O or no metal, the most changed one is added, which is that within 4 Å whose 1s level the defect moves most, up or down. In, Ga and Zn count as bonded to O within 2.65, 2.35 and 2.5 Å, and to H within 2.45, 2.2 and 2.25, and H to O within 1.3. An initial-state shift can have the wrong sign beside a defect: in our first 450 or so defects, r²SCAN's hole added 0.4 to 1.0 eV at a hydroxyl, and took 0.3 to 1.0 eV from a metal with trapped electrons, 0.2 ± 0.1 from a hydride's metal and 0.1 ± 0.2 from an O beside a vacancy. Beside a charged defect that was alone, with no free carriers, the shifts would be roughly 0.2 eV higher for each positive charge and lower for each negative one, which can be 100% of them, and that isn't added. The few drawn atoms leave the zero of the shifts with a hole unsure by about 0.04 eV, or 8% of a shift of 0.5 eV. In five defects' cells, a cutoff of 600 eV or four k-points moved r²SCAN's shifts by at most 0.01 eV, or 2% of their mean size. Between gases, such shifts were within about 5% of those of PySCF with all electrons, though each metal had only two or three gases. No larger cell was tried, and no second code has repeated a film. Against hydroxyls' measured O 1s shifts in eight crystalline hydroxides and oxyhydroxides, r²SCAN's were 14% (0.16 eV) off on average, mostly too small, which passes our bar of 25%. LAK's and HSE06's were 12% off. In amorphous InGaZnO₄, ZnGa₂O₄ and ZnAl₂O₄, seven separations of O 1s from a metal's line, less the same in that metal's own oxide, were 92% (0.23 eV) off in r²SCAN, which misses that bar, though the sources themselves scatter by 0.1 to 0.3 eV. The shifts of metal–metal bonds in GaSe and InSe had the right sign and were 33% too small, but are too few for a test. No shift at a vacancy or a hydride was checked."], "members": [{"member": "cell 1, site 119", "note": "Its form is shallow in r²SCAN, and may ionise in a larger cell. Its form leaves a lasting rearrangement of the film. Its form lies over another that a wider search found at its site. Its form is of a sort that in HSE06 is almost never as stable as charge +1, except in Ga-rich films with no In.", "r²SCAN": -1.0}, {"member": "cell 1, site 157", "note": "Its form lies over another that a wider search found at its site. Its form is of a sort that in HSE06 is almost never as stable as charge +1, except in Ga-rich films with no In.", "r²SCAN": -1.0}, {"member": "cell 1, site 162", "note": "Its form leaves a lasting rearrangement of the film. Its form is of a sort that in HSE06 is almost never as stable as charge +1, except in Ga-rich films with no In.", "r²SCAN": 0.0}, {"member": "cell 1, site 77", "note": "Its form is shallow in r²SCAN, and may ionise in a larger cell. Its form lies over another that a wider search found at its site. Its form is of a sort that in HSE06 is almost never as stable as charge +1, except in Ga-rich films with no In.", "r²SCAN": -1.0}, {"member": "cell 1, site 81", "note": "Its form is shallow in r²SCAN, and may ionise in a larger cell. Its form leaves a lasting rearrangement of the film. Its form is of a sort that in HSE06 is almost never as stable as charge +1, except in Ga-rich films with no In.", "r²SCAN": 0.0}, {"member": "cell 1, site 94", "note": "Its form leaves a lasting rearrangement of the film. Its form is of a sort that in HSE06 is almost never as stable as charge +1, except in Ga-rich films with no In.", "r²SCAN": 0.0}, {"member": "cell 1, site 97", "note": "Its form leaves a lasting rearrangement of the film. Its form is of a sort that in HSE06 is almost never as stable as charge +1, except in Ga-rich films with no In.", "r²SCAN": 1.0}, {"member": "cell 1, site 98", "note": "Its form is shallow in r²SCAN, and may ionise in a larger cell. Its form is of a sort that in HSE06 is almost never as stable as charge +1, except in Ga-rich films with no In.", "r²SCAN": 0.0}, {"member": "cell 2, site 100", "note": "Its form is shallow in r²SCAN, and may ionise in a larger cell. Its form is of a sort that in HSE06 is almost never as stable as charge +1, except in Ga-rich films with no In.", "r²SCAN": 0.0}, {"member": "cell 2, site 132", "note": "Its form is shallow in r²SCAN, and may ionise in a larger cell. Its form is of a sort that in HSE06 is almost never as stable as charge +1, except in Ga-rich films with no In.", "r²SCAN": 0.0}, {"member": "cell 2, site 134", "note": "Its form is shallow in r²SCAN, and may ionise in a larger cell. Its form leaves a lasting rearrangement of the film. Its form lies over another that a wider search found at its site. Its form is of a sort that in HSE06 is almost never as stable as charge +1, except in Ga-rich films with no In.", "r²SCAN": 1.0}, {"member": "cell 2, site 136", "note": "Its form is shallow in r²SCAN, and may ionise in a larger cell. Its form lies over another that a wider search found at its site. Its form is of a sort that in HSE06 is almost never as stable as charge +1, except in Ga-rich films with no In.", "r²SCAN": 0.0}, {"member": "cell 2, site 148", "note": "Its form is of a sort that in HSE06 is almost never as stable as charge +1, except in Ga-rich films with no In.", "r²SCAN": 0.0}, {"member": "cell 2, site 164", "note": "Its form leaves a lasting rearrangement of the film. Its form is of a sort that in HSE06 is almost never as stable as charge +1, except in Ga-rich films with no In.", "r²SCAN": 0.0}, {"member": "cell 2, site 83", "note": "Its form leaves a lasting rearrangement of the film. Its form is of a sort that in HSE06 is almost never as stable as charge +1, except in Ga-rich films with no In.", "r²SCAN": 0.0}, {"member": "cell 2, site 89", "note": "Its form leaves a lasting rearrangement of the film. Its form is of a sort that in HSE06 is almost never as stable as charge +1, except in Ga-rich films with no In.", "r²SCAN": 0.0}, {"member": "cell 3, site 109", "note": "Its form is of a sort that in HSE06 is almost never as stable as charge +1, except in Ga-rich films with no In.", "r²SCAN": 0.0}, {"member": "cell 3, site 110", "note": "Its form leaves a lasting rearrangement of the film. Its form is of a sort that in HSE06 is almost never as stable as charge +1, except in Ga-rich films with no In.", "r²SCAN": -1.0}, {"member": "cell 3, site 113", "note": "Its form leaves a lasting rearrangement of the film. Its form lies over another that a wider search found at its site. Its form is of a sort that in HSE06 is almost never as stable as charge +1, except in Ga-rich films with no In.", "r²SCAN": -2.0}, {"note": "Its form leaves a lasting rearrangement of the film. Its form is of a sort that in HSE06 is almost never as stable as charge +1, except in Ga-rich films with no In.", "r²SCAN": -2.0}, {"member": "cell 3, site 119", "note": "Its form leaves a lasting rearrangement of the film. Its form is of a sort that in HSE06 is almost never as stable as charge +1, except in Ga-rich films with no In.", "r²SCAN": 1.0}, {"member": "cell 3, site 145", "note": "Its form is of a sort that in HSE06 is almost never as stable as charge +1, except in Ga-rich films with no In.", "r²SCAN": -1.0}, {"member": "cell 3, site 151", "note": "Its form is of a sort that in HSE06 is almost never as stable as charge +1, except in Ga-rich films with no In.", "r²SCAN": -1.0}, {"member": "cell 3, site 99", "note": "Its form leaves a lasting rearrangement of the film. Its form lies over another that a wider search found at its site. Its form is of a sort that in HSE06 is almost never as stable as charge +1, except in Ga-rich films with no In.", "r²SCAN": -1.0}, {"member": "cell 4, site 102", "note": "Its form is shallow in r²SCAN, and may ionise in a larger cell. Its form leaves a lasting rearrangement of the film. Its form is of a sort that in HSE06 is almost never as stable as charge +1, except in Ga-rich films with no In.", "r²SCAN": -1.0}, {"member": "cell 4, site 106", "note": "Its form is shallow in r²SCAN, and may ionise in a larger cell. Its form leaves a lasting rearrangement of the film. Its form lies over another that a wider search found at its site. Its form is of a sort that in HSE06 is almost never as stable as charge +1, except in Ga-rich films with no In.", "r²SCAN": -1.0}, {"member": "cell 4, site 122", "note": "Its form leaves a lasting rearrangement of the film. Its form is of a sort that in HSE06 is almost never as stable as charge +1, except in Ga-rich films with no In.", "r²SCAN": 2.0}, {"member": "cell 4, site 130", "note": "Its form is shallow in r²SCAN, and may ionise in a larger cell. Its form is of a sort that in HSE06 is almost never as stable as charge +1, except in Ga-rich films with no In.", "r²SCAN": 0.0}, {"member": "cell 4, site 136", "note": "Its form is shallow in r²SCAN, and may ionise in a larger cell. Its form leaves a lasting rearrangement of the film. Its form is of a sort that in HSE06 is almost never as stable as charge +1, except in Ga-rich films with no In.", "r²SCAN": -1.0}, {"member": "cell 4, site 162", "note": "Its form is shallow in r²SCAN, and may ionise in a larger cell. Its form leaves a lasting rearrangement of the film. Its form is of a sort that in HSE06 is almost never as stable as charge +1, except in Ga-rich films with no In.", "r²SCAN": 2.0}, {"member": "cell 4, site 73", "note": "Its form is shallow in r²SCAN, and may ionise in a larger cell. Its form is of a sort that in HSE06 is almost never as stable as charge +1, except in Ga-rich films with no In.", "r²SCAN": -1.0}, {"member": "cell 4, site 92", "note": "Its form leaves a lasting rearrangement of the film. Its form is of a sort that in HSE06 is almost never as stable as charge +1, except in Ga-rich films with no In.", "r²SCAN": 0.0}, {"member": "cell 5, site 102", "note": "Its form is shallow in r²SCAN, and may ionise in a larger cell. Its form is of a sort that in HSE06 is almost never as stable as charge +1, except in Ga-rich films with no In.", "r²SCAN": 0.0}, {"member": "cell 5, site 152", "note": "Its form is shallow in r²SCAN, and may ionise in a larger cell. Its form leaves a lasting rearrangement of the film. Its form is of a sort that in HSE06 is almost never as stable as charge +1, except in Ga-rich films with no In.", "r²SCAN": 1.0}, {"member": "cell 5, site 159", "note": "Its form leaves a lasting rearrangement of the film. Its form is of a sort that in HSE06 is almost never as stable as charge +1, except in Ga-rich films with no In.", "r²SCAN": 2.0}, {"member": "cell 5, site 74", "note": "Its form is shallow in r²SCAN, and may ionise in a larger cell. Its form is of a sort that in HSE06 is almost never as stable as charge +1, except in Ga-rich films with no In.", "r²SCAN": 0.0}, {"member": "cell 5, site 80", "note": "Its form is shallow in r²SCAN, and may ionise in a larger cell. Its form lies over another that a wider search found at its site. Its form is of a sort that in HSE06 is almost never as stable as charge +1, except in Ga-rich films with no In.", "r²SCAN": 0.0}, {"member": "cell 5, site 89", "note": "Its form is of a sort that in HSE06 is almost never as stable as charge +1, except in Ga-rich films with no In.", "r²SCAN": 1.0}, {"member": "cell 5, site 92", "note": "Its form leaves a lasting rearrangement of the film. Its form lies over another that a wider search found at its site. Its form is of a sort that in HSE06 is almost never as stable as charge +1, except in Ga-rich films with no In.", "r²SCAN": 1.0}, {"member": "cell 5, site 96", "note": "Its form leaves a lasting rearrangement of the film. Its form is of a sort that in HSE06 is almost never as stable as charge +1, except in Ga-rich films with no In. Its form relaxes to another structure in HSE06.", "r²SCAN": 0.0}, {"member": "cell 6, site 119", "note": "Its form is of a sort that in HSE06 is almost never as stable as charge +1, except in Ga-rich films with no In.", "r²SCAN": 0.0}, {"member": "cell 6, site 131", "note": "Its form leaves a lasting rearrangement of the film. Its form is of a sort that in HSE06 is almost never as stable as charge +1, except in Ga-rich films with no In.", "r²SCAN": 0.0}, {"member": "cell 6, site 132", "note": "Its form is of a sort that in HSE06 is almost never as stable as charge +1, except in Ga-rich films with no In.", "r²SCAN": 0.0}, {"member": "cell 6, site 149", "note": "Its form is shallow in r²SCAN, and may ionise in a larger cell. Its form leaves a lasting rearrangement of the film. Its form is of a sort that in HSE06 is almost never as stable as charge +1, except in Ga-rich films with no In.", "r²SCAN": 0.0}, {"member": "cell 6, site 161", "note": "Its form is shallow in r²SCAN, and may ionise in a larger cell. Its form leaves a lasting rearrangement of the film. Its form is of a sort that in HSE06 is almost never as stable as charge +1, except in Ga-rich films with no In. Its form relaxes to another structure in HSE06.", "r²SCAN": 2.0}, {"member": "cell 6, site 166", "note": "Its form is shallow in r²SCAN, and may ionise in a larger cell. Its form is of a sort that in HSE06 is almost never as stable as charge +1, except in Ga-rich films with no In.", "r²SCAN": 1.0}, {"member": "cell 6, site 73", "note": "Its form is of a sort that in HSE06 is almost never as stable as charge +1, except in Ga-rich films with no In.", "r²SCAN": 1.0}, {"member": "cell 6, site 92", "note": "Its form is of a sort that in HSE06 is almost never as stable as charge +1, except in Ga-rich films with no In.", "r²SCAN": 1.0}, {"member": "cell 7, site 105", "note": "Its form is shallow in r²SCAN, and may ionise in a larger cell. Its form leaves a lasting rearrangement of the film. Its form lies over another that a wider search found at its site. Its form is of a sort that in HSE06 is almost never as stable as charge +1, except in Ga-rich films with no In.", "r²SCAN": -1.0}, {"member": "cell 7, site 114", "note": "Its form is shallow in r²SCAN, and may ionise in a larger cell. Its form leaves a lasting rearrangement of the film. Its form lies over another that a wider search found at its site. Its form is of a sort that in HSE06 is almost never as stable as charge +1, except in Ga-rich films with no In.", "r²SCAN": -1.0}, {"member": "cell 7, site 117", "note": "Its form leaves a lasting rearrangement of the film. Its form is of a sort that in HSE06 is almost never as stable as charge +1, except in Ga-rich films with no In.", "r²SCAN": -1.0}, {"member": "cell 7, site 124", "note": "Its form is shallow in r²SCAN, and may ionise in a larger cell. Its form leaves a lasting rearrangement of the film. Its form is of a sort that in HSE06 is almost never as stable as charge +1, except in Ga-rich films with no In. Its form relaxes to another structure in HSE06.", "r²SCAN": -1.0}, {"member": "cell 7, site 126", "note": "Its form is shallow in r²SCAN, and may ionise in a larger cell. Its form is of a sort that in HSE06 is almost never as stable as charge +1, except in Ga-rich films with no In. Its form relaxes to another structure in HSE06.", "r²SCAN": 1.0}, {"member": "cell 7, site 140", "note": "Its form is shallow in r²SCAN, and may ionise in a larger cell. Its form lies over another that a wider search found at its site. Its form is of a sort that in HSE06 is almost never as stable as charge +1, except in Ga-rich films with no In.", "r²SCAN": -1.0}, {"member": "cell 7, site 145", "note": "Its form is shallow in r²SCAN, and may ionise in a larger cell. Its form leaves a lasting rearrangement of the film. Its form is of a sort that in HSE06 is almost never as stable as charge +1, except in Ga-rich films with no In.", "r²SCAN": -1.0}, {"member": "cell 7, site 153", "note": "Its form leaves a lasting rearrangement of the film. Its form lies over another that a wider search found at its site. Its form is of a sort that in HSE06 is almost never as stable as charge +1, except in Ga-rich films with no In.", "r²SCAN": 2.0}, {"member": "cell 8, site 101", "note": "Its form leaves a lasting rearrangement of the film. Its form is of a sort that in HSE06 is almost never as stable as charge +1, except in Ga-rich films with no In.", "r²SCAN": -1.0}, {"member": "cell 8, site 111", "note": "Its form is shallow in r²SCAN, and may ionise in a larger cell. Its form leaves a lasting rearrangement of the film. Its form is of a sort that in HSE06 is almost never as stable as charge +1, except in Ga-rich films with no In.", "r²SCAN": 1.0}, {"member": "cell 8, site 114", "note": "Its form is shallow in r²SCAN, and may ionise in a larger cell. Its form leaves a lasting rearrangement of the film. Its form is of a sort that in HSE06 is almost never as stable as charge +1, except in Ga-rich films with no In.", "r²SCAN": -1.0}, {"member": "cell 8, site 121", "note": "Its form leaves a lasting rearrangement of the film. Its form is of a sort that in HSE06 is almost never as stable as charge +1, except in Ga-rich films with no In.", "r²SCAN": 0.0}, {"member": "cell 8, site 126", "note": "Its form is shallow in r²SCAN, and may ionise in a larger cell. Its form leaves a lasting rearrangement of the film. Its form is of a sort that in HSE06 is almost never as stable as charge +1, except in Ga-rich films with no In.", "r²SCAN": 0.0}, {"member": "cell 8, site 155", "note": "Its form leaves a lasting rearrangement of the film. Its form is of a sort that in HSE06 is almost never as stable as charge +1, except in Ga-rich films with no In.", "r²SCAN": 0.0}, {"member": "cell 8, site 160", "note": "Its form leaves a lasting rearrangement of the film. Its form is of a sort that in HSE06 is almost never as stable as charge +1, except in Ga-rich films with no In.", "r²SCAN": -1.0}, {"member": "cell 8, site 93", "note": "Its form leaves a lasting rearrangement of the film. Its form lies over another that a wider search found at its site. Its form is of a sort that in HSE06 is almost never as stable as charge +1, except in Ga-rich films with no In.", "r²SCAN": 0.0}]}, {"quantity": "the change from the perfect film in the mean initial-state shift of the O other than a hydroxyl's within 4 Å of the defect at charge +1, in eV", "methods_and_checks": ["Plane-wave PAW DFT in VASP 6.6.1, with the potentials In_d, Ga_d_GW, Zn, O and H, at 450 eV, in a periodic amorphous cell of about 72 metal atoms, made self-consistent at the one k-point (¼, ¼, ¼). Each run begins with a rough one in PBEsol, which in a charged cell gives a BRMIX warning, as it starts from neutral atoms. Every run is a single point at a structure that r²SCAN relaxed in our DFT code, in a cell that a learned potential had quenched. A defect's structure is a minimum from a search about one site. It needn't be the lowest there, nor its charge the stable one. The cell has one defect for about 100 O, and a uniform background cancels any charge. Its O are matched to the perfect film's by the least movement, which also names any vacant site, and a distance from the defect is from the nearest of that site and its H. r²SCAN and LAK are meta-GGAs, and HSE06 is a screened hybrid. A shift is a core electron's binding energy, as XPS sees it, less its element's mean in the perfect cell. An initial-state shift has no hole, and is that of the depth of r²SCAN's 1s level, for the metals too. A shift with the hole comes from the cost in total energy of taking an electron from one atom's O 1s, In 3d, Ga 2p or Zn 2p shell and out of the cell, while the valence electrons relax, without spin, and the atoms and the other core electrons are held. That cost less the 1s level's depth is set against its mean over eight O, or two atoms of that metal, drawn at random from the perfect cell, and the difference is added to the initial-state shift. A defect's cell is aligned with the perfect one on the levels of the half of the atoms that lie furthest from the defect. The atoms described are any hydroxyl's O, the nearest metal to any H on metal and, where electrons are trapped, the nearby metal or pair of metals whose spheres gain most s electrons in r²SCAN. Beside an H, those must also match the metals that hold the electrons in our DFT code. If that leaves no O or no metal, the most changed one is added, which is that within 4 Å whose 1s level the defect moves most, up or down. In, Ga and Zn count as bonded to O within 2.65, 2.35 and 2.5 Å, and to H within 2.45, 2.2 and 2.25, and H to O within 1.3. An initial-state shift can have the wrong sign beside a defect: in our first 450 or so defects, r²SCAN's hole added 0.4 to 1.0 eV at a hydroxyl, and took 0.3 to 1.0 eV from a metal with trapped electrons, 0.2 ± 0.1 from a hydride's metal and 0.1 ± 0.2 from an O beside a vacancy. Beside a charged defect that was alone, with no free carriers, the shifts would be roughly 0.2 eV higher for each positive charge and lower for each negative one, which can be 100% of them, and that isn't added. The few drawn atoms leave the zero of the shifts with a hole unsure by about 0.04 eV, or 8% of a shift of 0.5 eV. In five defects' cells, a cutoff of 600 eV or four k-points moved r²SCAN's shifts by at most 0.01 eV, or 2% of their mean size. Between gases, such shifts were within about 5% of those of PySCF with all electrons, though each metal had only two or three gases. No larger cell was tried, and no second code has repeated a film. Against hydroxyls' measured O 1s shifts in eight crystalline hydroxides and oxyhydroxides, r²SCAN's were 14% (0.16 eV) off on average, mostly too small, which passes our bar of 25%. LAK's and HSE06's were 12% off. In amorphous InGaZnO₄, ZnGa₂O₄ and ZnAl₂O₄, seven separations of O 1s from a metal's line, less the same in that metal's own oxide, were 92% (0.23 eV) off in r²SCAN, which misses that bar, though the sources themselves scatter by 0.1 to 0.3 eV. The shifts of metal–metal bonds in GaSe and InSe had the right sign and were 33% too small, but are too few for a test. No shift at a vacancy or a hydride was checked."], "members": [{"member": "cell 1, site 119"}, {"member": "cell 1, site 157", "r²SCAN": 0.04}, {"member": "cell 1, site 162"}, {"member": "cell 1, site 77", "r²SCAN": 0.08}, {"member": "cell 1, site 81", "note": "Its form lies over another that a wider search found at its site."}, {"member": "cell 1, site 94"}, {"member": "cell 1, site 97", "note": "Its form leaves a lasting rearrangement of the film.", "r²SCAN": 0.0}, {"member": "cell 1, site 98"}, {"member": "cell 2, site 100", "note": "Its form leaves a lasting rearrangement of the film."}, {"member": "cell 2, site 132"}, {"member": "cell 2, site 134"}, {"member": "cell 2, site 136"}, {"member": "cell 2, site 148", "note": "Its form leaves a lasting rearrangement of the film."}, {"member": "cell 2, site 164", "note": "Its form leaves a lasting rearrangement of the film.", "r²SCAN": 0.08}, {"member": "cell 2, site 83", "note": "Its form leaves a lasting rearrangement of the film.", "r²SCAN": -0.03}, {"member": "cell 2, site 89", "r²SCAN": 0.06}, {"member": "cell 3, site 109", "note": "Its form lies over another that a wider search found at its site."}, {"member": "cell 3, site 110", "note": "Its form leaves a lasting rearrangement of the film.", "r²SCAN": 0.06}, {"member": "cell 3, site 113", "note": "Its form lies over another that a wider search found at its site.", "r²SCAN": 0.17}, {"note": "Its form leaves a lasting rearrangement of the film.", "r²SCAN": -0.05}, {"member": "cell 3, site 119", "note": "Its form leaves a lasting rearrangement of the film.", "r²SCAN": 0.01}, {"member": "cell 3, site 145", "r²SCAN": 0.05}, {"member": "cell 3, site 151", "r²SCAN": 0.17}, {"member": "cell 3, site 99"}, {"member": "cell 4, site 102"}, {"member": "cell 4, site 106", "note": "Its form leaves a lasting rearrangement of the film.", "r²SCAN": -0.05}, {"member": "cell 4, site 122", "note": "Its form lies over another that a wider search found at its site."}, {"member": "cell 4, site 122, from a later search"}, {"member": "cell 4, site 130", "note": "Its form leaves a lasting rearrangement of the film."}, {"member": "cell 4, site 136", "note": "Its form lies over another that a wider search found at its site."}, {"member": "cell 4, site 162"}, {"member": "cell 4, site 73", "r²SCAN": 0.1}, {"member": "cell 4, site 92"}, {"member": "cell 5, site 102", "r²SCAN": 0.12}, {"member": "cell 5, site 152", "note": "Its form lies over another that a wider search found at its site."}, {"member": "cell 5, site 159"}, {"member": "cell 5, site 74", "r²SCAN": 0.1}, {"member": "cell 5, site 80"}, {"member": "cell 5, site 89", "note": "Its form leaves a lasting rearrangement of the film.", "r²SCAN": -0.04}, {"member": "cell 5, site 92", "note": "Its form leaves a lasting rearrangement of the film.", "r²SCAN": -0.2}, {"member": "cell 5, site 96", "note": "Its form lies over another that a wider search found at its site.", "r²SCAN": 0.1}, {"member": "cell 5, site 96, from a later search", "note": "Its form leaves a lasting rearrangement of the film."}, {"member": "cell 6, site 119", "note": "Its form leaves a lasting rearrangement of the film.", "r²SCAN": -0.05}, {"member": "cell 6, site 131", "r²SCAN": 0.03}, {"member": "cell 6, site 132", "r²SCAN": 0.1}, {"member": "cell 6, site 149", "note": "Its form leaves a lasting rearrangement of the film.", "r²SCAN": 0.08}, {"member": "cell 6, site 161", "r²SCAN": 0.06}, {"member": "cell 6, site 166", "r²SCAN": 0.12}, {"member": "cell 6, site 92", "note": "Its form lies over another that a wider search found at its site."}, {"member": "cell 7, site 105"}, {"member": "cell 7, site 114", "note": "Its form leaves a lasting rearrangement of the film."}, {"member": "cell 7, site 117", "r²SCAN": 0.08}, {"member": "cell 7, site 126"}, {"member": "cell 7, site 140"}, {"member": "cell 7, site 145", "note": "Its form lies over another that a wider search found at its site.", "r²SCAN": -0.01}, {"member": "cell 7, site 153", "note": "Its form leaves a lasting rearrangement of the film.", "r²SCAN": 0.02}, {"member": "cell 8, site 101", "note": "Its form leaves a lasting rearrangement of the film. Its form lies over another that a wider search found at its site. Its form relaxes to another structure in HSE06."}, {"note": "Its form leaves a lasting rearrangement of the film.", "r²SCAN": -0.1}, {"member": "cell 8, site 111", "note": "Its form leaves a lasting rearrangement of the film. Its form lies over another that a wider search found at its site.", "r²SCAN": -0.05}, {"member": "cell 8, site 114", "r²SCAN": -0.04}, {"member": "cell 8, site 121"}, {"member": "cell 8, site 126", "note": "Its form lies over another that a wider search found at its site."}, {"member": "cell 8, site 155", "r²SCAN": 0.09}, {"member": "cell 8, site 160", "note": "Its form lies over another that a wider search found at its site."}, {"member": "cell 8, site 160, from a later search", "note": "Its form leaves a lasting rearrangement of the film.", "r²SCAN": -0.03}, {"member": "cell 8, site 93"}]}, {"quantity": "the change from the perfect film in the number of the cell's O other than a hydroxyl's with an initial-state shift of over +0.8 eV at charge +1", "methods_and_checks": ["Plane-wave PAW DFT in VASP 6.6.1, with the potentials In_d, Ga_d_GW, Zn, O and H, at 450 eV, in a periodic amorphous cell of about 72 metal atoms, made self-consistent at the one k-point (¼, ¼, ¼). Each run begins with a rough one in PBEsol, which in a charged cell gives a BRMIX warning, as it starts from neutral atoms. Every run is a single point at a structure that r²SCAN relaxed in our DFT code, in a cell that a learned potential had quenched. A defect's structure is a minimum from a search about one site. It needn't be the lowest there, nor its charge the stable one. The cell has one defect for about 100 O, and a uniform background cancels any charge. Its O are matched to the perfect film's by the least movement, which also names any vacant site, and a distance from the defect is from the nearest of that site and its H. r²SCAN and LAK are meta-GGAs, and HSE06 is a screened hybrid. A shift is a core electron's binding energy, as XPS sees it, less its element's mean in the perfect cell. An initial-state shift has no hole, and is that of the depth of r²SCAN's 1s level, for the metals too. A shift with the hole comes from the cost in total energy of taking an electron from one atom's O 1s, In 3d, Ga 2p or Zn 2p shell and out of the cell, while the valence electrons relax, without spin, and the atoms and the other core electrons are held. That cost less the 1s level's depth is set against its mean over eight O, or two atoms of that metal, drawn at random from the perfect cell, and the difference is added to the initial-state shift. A defect's cell is aligned with the perfect one on the levels of the half of the atoms that lie furthest from the defect. The atoms described are any hydroxyl's O, the nearest metal to any H on metal and, where electrons are trapped, the nearby metal or pair of metals whose spheres gain most s electrons in r²SCAN. Beside an H, those must also match the metals that hold the electrons in our DFT code. If that leaves no O or no metal, the most changed one is added, which is that within 4 Å whose 1s level the defect moves most, up or down. In, Ga and Zn count as bonded to O within 2.65, 2.35 and 2.5 Å, and to H within 2.45, 2.2 and 2.25, and H to O within 1.3. An initial-state shift can have the wrong sign beside a defect: in our first 450 or so defects, r²SCAN's hole added 0.4 to 1.0 eV at a hydroxyl, and took 0.3 to 1.0 eV from a metal with trapped electrons, 0.2 ± 0.1 from a hydride's metal and 0.1 ± 0.2 from an O beside a vacancy. Beside a charged defect that was alone, with no free carriers, the shifts would be roughly 0.2 eV higher for each positive charge and lower for each negative one, which can be 100% of them, and that isn't added. The few drawn atoms leave the zero of the shifts with a hole unsure by about 0.04 eV, or 8% of a shift of 0.5 eV. In five defects' cells, a cutoff of 600 eV or four k-points moved r²SCAN's shifts by at most 0.01 eV, or 2% of their mean size. Between gases, such shifts were within about 5% of those of PySCF with all electrons, though each metal had only two or three gases. No larger cell was tried, and no second code has repeated a film. Against hydroxyls' measured O 1s shifts in eight crystalline hydroxides and oxyhydroxides, r²SCAN's were 14% (0.16 eV) off on average, mostly too small, which passes our bar of 25%. LAK's and HSE06's were 12% off. In amorphous InGaZnO₄, ZnGa₂O₄ and ZnAl₂O₄, seven separations of O 1s from a metal's line, less the same in that metal's own oxide, were 92% (0.23 eV) off in r²SCAN, which misses that bar, though the sources themselves scatter by 0.1 to 0.3 eV. The shifts of metal–metal bonds in GaSe and InSe had the right sign and were 33% too small, but are too few for a test. No shift at a vacancy or a hydride was checked."], "members": [{"member": "cell 1, site 119", "r²SCAN": 0.0}, {"member": "cell 1, site 157", "r²SCAN": 3.0}, {"member": "cell 1, site 162", "r²SCAN": 0.0}, {"member": "cell 1, site 77", "r²SCAN": 0.0}, {"member": "cell 1, site 81", "note": "Its form lies over another that a wider search found at its site.", "r²SCAN": 1.0}, {"member": "cell 1, site 94", "r²SCAN": 1.0}, {"member": "cell 1, site 97", "note": "Its form leaves a lasting rearrangement of the film.", "r²SCAN": 1.0}, {"member": "cell 1, site 98", "r²SCAN": 1.0}, {"member": "cell 2, site 100", "note": "Its form leaves a lasting rearrangement of the film.", "r²SCAN": 2.0}, {"member": "cell 2, site 132", "r²SCAN": 0.0}, {"member": "cell 2, site 134", "r²SCAN": 0.0}, {"member": "cell 2, site 136", "r²SCAN": 2.0}, {"member": "cell 2, site 148", "note": "Its form leaves a lasting rearrangement of the film.", "r²SCAN": 0.0}, {"member": "cell 2, site 164", "note": "Its form leaves a lasting rearrangement of the film.", "r²SCAN": 1.0}, {"member": "cell 2, site 83", "note": "Its form leaves a lasting rearrangement of the film.", "r²SCAN": 0.0}, {"member": "cell 2, site 89", "r²SCAN": 1.0}, {"member": "cell 3, site 109", "note": "Its form lies over another that a wider search found at its site.", "r²SCAN": 0.0}, {"member": "cell 3, site 110", "note": "Its form leaves a lasting rearrangement of the film.", "r²SCAN": 2.0}, {"member": "cell 3, site 113", "note": "Its form lies over another that a wider search found at its site.", "r²SCAN": 1.0}, {"note": "Its form leaves a lasting rearrangement of the film.", "r²SCAN": -1.0}, {"member": "cell 3, site 119", "note": "Its form leaves a lasting rearrangement of the film.", "r²SCAN": 1.0}, {"member": "cell 3, site 145", "r²SCAN": 2.0}, {"member": "cell 3, site 151", "r²SCAN": 0.0}, {"member": "cell 3, site 99", "r²SCAN": 0.0}, {"member": "cell 4, site 102", "r²SCAN": 1.0}, {"member": "cell 4, site 106", "note": "Its form leaves a lasting rearrangement of the film.", "r²SCAN": 0.0}, {"member": "cell 4, site 122", "note": "Its form lies over another that a wider search found at its site.", "r²SCAN": 0.0}, {"member": "cell 4, site 122, from a later search", "r²SCAN": 0.0}, {"member": "cell 4, site 130", "note": "Its form leaves a lasting rearrangement of the film.", "r²SCAN": 3.0}, {"member": "cell 4, site 136", "note": "Its form lies over another that a wider search found at its site.", "r²SCAN": 0.0}, {"member": "cell 4, site 162", "r²SCAN": 0.0}, {"member": "cell 4, site 73", "r²SCAN": 0.0}, {"member": "cell 4, site 92", "r²SCAN": 0.0}, {"member": "cell 5, site 102", "r²SCAN": 0.0}, {"member": "cell 5, site 152", "note": "Its form lies over another that a wider search found at its site.", "r²SCAN": 0.0}, {"member": "cell 5, site 159", "r²SCAN": 0.0}, {"member": "cell 5, site 74", "r²SCAN": 0.0}, {"member": "cell 5, site 80", "r²SCAN": 1.0}, {"member": "cell 5, site 89", "note": "Its form leaves a lasting rearrangement of the film.", "r²SCAN": 0.0}, {"member": "cell 5, site 92", "note": "Its form leaves a lasting rearrangement of the film.", "r²SCAN": 1.0}, {"member": "cell 5, site 96", "note": "Its form lies over another that a wider search found at its site.", "r²SCAN": 0.0}, {"member": "cell 5, site 96, from a later search", "note": "Its form leaves a lasting rearrangement of the film.", "r²SCAN": 1.0}, {"member": "cell 6, site 119", "note": "Its form leaves a lasting rearrangement of the film.", "r²SCAN": 1.0}, {"member": "cell 6, site 131", "r²SCAN": 1.0}, {"member": "cell 6, site 132", "r²SCAN": 0.0}, {"member": "cell 6, site 149", "note": "Its form leaves a lasting rearrangement of the film.", "r²SCAN": 0.0}, {"member": "cell 6, site 161", "r²SCAN": 1.0}, {"member": "cell 6, site 166", "r²SCAN": 2.0}, {"member": "cell 6, site 92", "note": "Its form lies over another that a wider search found at its site.", "r²SCAN": 1.0}, {"member": "cell 7, site 105", "r²SCAN": 1.0}, {"member": "cell 7, site 114", "note": "Its form leaves a lasting rearrangement of the film.", "r²SCAN": 1.0}, {"member": "cell 7, site 117", "r²SCAN": 0.0}, {"member": "cell 7, site 126", "r²SCAN": -1.0}, {"member": "cell 7, site 140", "r²SCAN": 0.0}, {"member": "cell 7, site 145", "note": "Its form lies over another that a wider search found at its site.", "r²SCAN": 0.0}, {"member": "cell 7, site 153", "note": "Its form leaves a lasting rearrangement of the film.", "r²SCAN": 0.0}, {"member": "cell 8, site 101", "note": "Its form leaves a lasting rearrangement of the film. Its form lies over another that a wider search found at its site. Its form relaxes to another structure in HSE06.", "r²SCAN": -2.0}, {"note": "Its form leaves a lasting rearrangement of the film.", "r²SCAN": -2.0}, {"member": "cell 8, site 111", "note": "Its form leaves a lasting rearrangement of the film. Its form lies over another that a wider search found at its site.", "r²SCAN": 0.0}, {"member": "cell 8, site 114", "r²SCAN": 0.0}, {"member": "cell 8, site 121", "r²SCAN": 0.0}, {"member": "cell 8, site 126", "note": "Its form lies over another that a wider search found at its site.", "r²SCAN": 0.0}, {"member": "cell 8, site 155", "r²SCAN": 0.0}, {"member": "cell 8, site 160", "note": "Its form lies over another that a wider search found at its site.", "r²SCAN": 0.0}, {"member": "cell 8, site 160, from a later search", "note": "Its form leaves a lasting rearrangement of the film.", "r²SCAN": 0.0}, {"member": "cell 8, site 93", "r²SCAN": 0.0}]}, {"quantity": "the Ga 2p shift of the most changed metal within 4 Å at charge +1, with the hole, in eV", "methods_and_checks": ["Plane-wave PAW DFT in VASP 6.6.1, with the potentials In_d, Ga_d_GW, Zn, O and H, at 450 eV, in a periodic amorphous cell of about 72 metal atoms, made self-consistent at the one k-point (¼, ¼, ¼). Each run begins with a rough one in PBEsol, which in a charged cell gives a BRMIX warning, as it starts from neutral atoms. Every run is a single point at a structure that r²SCAN relaxed in our DFT code, in a cell that a learned potential had quenched. A defect's structure is a minimum from a search about one site. It needn't be the lowest there, nor its charge the stable one. The cell has one defect for about 100 O, and a uniform background cancels any charge. Its O are matched to the perfect film's by the least movement, which also names any vacant site, and a distance from the defect is from the nearest of that site and its H. r²SCAN and LAK are meta-GGAs, and HSE06 is a screened hybrid. A shift is a core electron's binding energy, as XPS sees it, less its element's mean in the perfect cell. An initial-state shift has no hole, and is that of the depth of r²SCAN's 1s level, for the metals too. A shift with the hole comes from the cost in total energy of taking an electron from one atom's O 1s, In 3d, Ga 2p or Zn 2p shell and out of the cell, while the valence electrons relax, without spin, and the atoms and the other core electrons are held. That cost less the 1s level's depth is set against its mean over eight O, or two atoms of that metal, drawn at random from the perfect cell, and the difference is added to the initial-state shift. A defect's cell is aligned with the perfect one on the levels of the half of the atoms that lie furthest from the defect. The atoms described are any hydroxyl's O, the nearest metal to any H on metal and, where electrons are trapped, the nearby metal or pair of metals whose spheres gain most s electrons in r²SCAN. Beside an H, those must also match the metals that hold the electrons in our DFT code. If that leaves no O or no metal, the most changed one is added, which is that within 4 Å whose 1s level the defect moves most, up or down. In, Ga and Zn count as bonded to O within 2.65, 2.35 and 2.5 Å, and to H within 2.45, 2.2 and 2.25, and H to O within 1.3. An initial-state shift can have the wrong sign beside a defect: in our first 450 or so defects, r²SCAN's hole added 0.4 to 1.0 eV at a hydroxyl, and took 0.3 to 1.0 eV from a metal with trapped electrons, 0.2 ± 0.1 from a hydride's metal and 0.1 ± 0.2 from an O beside a vacancy. Beside a charged defect that was alone, with no free carriers, the shifts would be roughly 0.2 eV higher for each positive charge and lower for each negative one, which can be 100% of them, and that isn't added. The few drawn atoms leave the zero of the shifts with a hole unsure by about 0.04 eV, or 8% of a shift of 0.5 eV. In five defects' cells, a cutoff of 600 eV or four k-points moved r²SCAN's shifts by at most 0.01 eV, or 2% of their mean size. Between gases, such shifts were within about 5% of those of PySCF with all electrons, though each metal had only two or three gases. No larger cell was tried, and no second code has repeated a film. Against hydroxyls' measured O 1s shifts in eight crystalline hydroxides and oxyhydroxides, r²SCAN's were 14% (0.16 eV) off on average, mostly too small, which passes our bar of 25%. LAK's and HSE06's were 12% off. In amorphous InGaZnO₄, ZnGa₂O₄ and ZnAl₂O₄, seven separations of O 1s from a metal's line, less the same in that metal's own oxide, were 92% (0.23 eV) off in r²SCAN, which misses that bar, though the sources themselves scatter by 0.1 to 0.3 eV. The shifts of metal–metal bonds in GaSe and InSe had the right sign and were 33% too small, but are too few for a test. No shift at a vacancy or a hydride was checked."], "members": [{"r²SCAN": -0.17}, {"r²SCAN": 0.47}, {"member": "cell 1, site 94, Ga 29 (4 O)", "r²SCAN": 0.33, "LAK": 0.32, "HSE06": 0.36}, {"member": "cell 1, site 97, Ga 30 (5 O)", "note": "Its form leaves a lasting rearrangement of the film."}, {"member": "cell 2, site 132, Ga 25 (5 O)", "LAK": -0.1}, {"member": "cell 2, site 148, Ga 33 (4 O)", "note": "Its form leaves a lasting rearrangement of the film.", "LAK": 0.32}, {"member": "cell 2, site 89, Ga 40 (4 O)", "HSE06": 0.35}, {"member": "cell 3, site 109, Ga 26 (4 O)", "note": "Its form lies over another that a wider search found at its site.", "r²SCAN": 0.5}, {"member": "cell 3, site 110, Ga 43 (5 O)", "note": "Its form leaves a lasting rearrangement of the film.", "r²SCAN": 0.08, "HSE06": 0.1}, {"note": "Its form lies over another that a wider search found at its site.", "HSE06": 0.27}, {"note": "Its form leaves a lasting rearrangement of the film.", "LAK": 0.36, "HSE06": 0.36}, {"member": "cell 3, site 145, Ga 44 (5 O)", "r²SCAN": 0.42, "LAK": 0.47}, {"member": "cell 4, site 130, Ga 25 (4 O)", "note": "Its form leaves a lasting rearrangement of the film.", "r²SCAN": 0.61, "LAK": 0.6, "HSE06": 0.64}, {"member": "cell 4, site 73, Ga 42 (5 O)"}, {"member": "cell 5, site 152, Ga 39 (4 O)", "note": "Its form lies over another that a wider search found at its site.", "r²SCAN": 0.63, "LAK": 0.64}, {"member": "cell 5, site 159, Ga 35 (4 O)", "r²SCAN": 0.37, "LAK": 0.35}, {"member": "cell 6, site 131, Ga 40 (4 O)", "LAK": 0.4, "HSE06": 0.42}, {"member": "cell 6, site 132, Ga 41 (4 O)", "LAK": 0.21}, {"member": "cell 6, site 149, Ga 26 (4 O)", "note": "Its form leaves a lasting rearrangement of the film.", "LAK": 0.22}, {"member": "cell 6, site 166, Ga 24 (5 O)", "r²SCAN": 0.17}, {"member": "cell 7, site 114, Ga 38 (5 O)", "note": "Its form leaves a lasting rearrangement of the film.", "LAK": -0.07, "HSE06": -0.12}, {"note": "Its form leaves a lasting rearrangement of the film.", "r²SCAN": -0.08, "HSE06": -0.08}, {"member": "cell 8, site 114, Ga 32 (4 O)", "r²SCAN": -0.06, "HSE06": -0.06}, {"note": "Its form lies over another that a wider search found at its site."}, {"member": "cell 8, site 93, Ga 45 (4 O)", "r²SCAN": 0.36, "LAK": 0.32}]}, {"quantity": "the In 3d shift of a metal with a share of the trapped electrons at charge −1 (with two electrons trapped on metals), with the hole, in eV", "methods_and_checks": ["Plane-wave PAW DFT in VASP 6.6.1, with the potentials In_d, Ga_d_GW, Zn, O and H, at 450 eV, in a periodic amorphous cell of about 72 metal atoms, made self-consistent at the one k-point (¼, ¼, ¼). Each run begins with a rough one in PBEsol, which in a charged cell gives a BRMIX warning, as it starts from neutral atoms. Every run is a single point at a structure that r²SCAN relaxed in our DFT code, in a cell that a learned potential had quenched. A defect's structure is a minimum from a search about one site. It needn't be the lowest there, nor its charge the stable one. The cell has one defect for about 100 O, and a uniform background cancels any charge. Its O are matched to the perfect film's by the least movement, which also names any vacant site, and a distance from the defect is from the nearest of that site and its H. r²SCAN and LAK are meta-GGAs, and HSE06 is a screened hybrid. A shift is a core electron's binding energy, as XPS sees it, less its element's mean in the perfect cell. An initial-state shift has no hole, and is that of the depth of r²SCAN's 1s level, for the metals too. A shift with the hole comes from the cost in total energy of taking an electron from one atom's O 1s, In 3d, Ga 2p or Zn 2p shell and out of the cell, while the valence electrons relax, without spin, and the atoms and the other core electrons are held. That cost less the 1s level's depth is set against its mean over eight O, or two atoms of that metal, drawn at random from the perfect cell, and the difference is added to the initial-state shift. A defect's cell is aligned with the perfect one on the levels of the half of the atoms that lie furthest from the defect. The atoms described are any hydroxyl's O, the nearest metal to any H on metal and, where electrons are trapped, the nearby metal or pair of metals whose spheres gain most s electrons in r²SCAN. Beside an H, those must also match the metals that hold the electrons in our DFT code. If that leaves no O or no metal, the most changed one is added, which is that within 4 Å whose 1s level the defect moves most, up or down. In, Ga and Zn count as bonded to O within 2.65, 2.35 and 2.5 Å, and to H within 2.45, 2.2 and 2.25, and H to O within 1.3. An initial-state shift can have the wrong sign beside a defect: in our first 450 or so defects, r²SCAN's hole added 0.4 to 1.0 eV at a hydroxyl, and took 0.3 to 1.0 eV from a metal with trapped electrons, 0.2 ± 0.1 from a hydride's metal and 0.1 ± 0.2 from an O beside a vacancy. Beside a charged defect that was alone, with no free carriers, the shifts would be roughly 0.2 eV higher for each positive charge and lower for each negative one, which can be 100% of them, and that isn't added. The few drawn atoms leave the zero of the shifts with a hole unsure by about 0.04 eV, or 8% of a shift of 0.5 eV. In five defects' cells, a cutoff of 600 eV or four k-points moved r²SCAN's shifts by at most 0.01 eV, or 2% of their mean size. Between gases, such shifts were within about 5% of those of PySCF with all electrons, though each metal had only two or three gases. No larger cell was tried, and no second code has repeated a film. Against hydroxyls' measured O 1s shifts in eight crystalline hydroxides and oxyhydroxides, r²SCAN's were 14% (0.16 eV) off on average, mostly too small, which passes our bar of 25%. LAK's and HSE06's were 12% off. In amorphous InGaZnO₄, ZnGa₂O₄ and ZnAl₂O₄, seven separations of O 1s from a metal's line, less the same in that metal's own oxide, were 92% (0.23 eV) off in r²SCAN, which misses that bar, though the sources themselves scatter by 0.1 to 0.3 eV. The shifts of metal–metal bonds in GaSe and InSe had the right sign and were 33% too small, but are too few for a test. No shift at a vacancy or a hydride was checked."], "members": [{"note": "Its form is shallow in r²SCAN, and may ionise in a larger cell. Its form leaves a lasting rearrangement of the film. Its form lies over another that a wider search found at its site. Its form is of a sort that in HSE06 is almost never as stable as charge +1, except in Ga-rich films with no In.", "r²SCAN": -0.86, "LAK": -0.88, "HSE06": -1.04}, {"note": "Its form leaves a lasting rearrangement of the film. Its form is of a sort that in HSE06 is almost never as stable as charge +1, except in Ga-rich films with no In."}, {"note": "Its form leaves a lasting rearrangement of the film. Its form is of a sort that in HSE06 is almost never as stable as charge +1, except in Ga-rich films with no In."}, {"member": "cell 1, site 77, In 13 (5 O)", "note": "Its form is shallow in r²SCAN, and may ionise in a larger cell. Its form lies over another that a wider search found at its site. Its form is of a sort that in HSE06 is almost never as stable as charge +1, except in Ga-rich films with no In.", "r²SCAN": -0.78, "LAK": -0.82, "HSE06": -1.0}, {"member": "cell 1, site 81, In 18 (4 O)", "note": "Its form is shallow in r²SCAN, and may ionise in a larger cell. Its form leaves a lasting rearrangement of the film. Its form is of a sort that in HSE06 is almost never as stable as charge +1, except in Ga-rich films with no In.", "r²SCAN": -0.94, "LAK": -0.95, "HSE06": -1.19}, {"member": "cell 1, site 94, In 17 (2 O)", "note": "Its form leaves a lasting rearrangement of the film. Its form is of a sort that in HSE06 is almost never as stable as charge +1, except in Ga-rich films with no In.", "r²SCAN": -0.27, "LAK": -0.22}, {"member": "cell 1, site 97, In 1 (2 O)", "note": "Its form leaves a lasting rearrangement of the film. Its form is of a sort that in HSE06 is almost never as stable as charge +1, except in Ga-rich films with no In.", "r²SCAN": -0.28}, {"member": "cell 1, site 98, In 14 (4 O)", "note": "Its form is shallow in r²SCAN, and may ionise in a larger cell. Its form is of a sort that in HSE06 is almost never as stable as charge +1, except in Ga-rich films with no In."}, {"member": "cell 2, site 100, In 7 (4 O)", "note": "Its form is shallow in r²SCAN, and may ionise in a larger cell. Its form is of a sort that in HSE06 is almost never as stable as charge +1, except in Ga-rich films with no In.", "r²SCAN": -0.54}, {"member": "cell 2, site 132, In 1 (4 O)", "note": "Its form is shallow in r²SCAN, and may ionise in a larger cell. Its form is of a sort that in HSE06 is almost never as stable as charge +1, except in Ga-rich films with no In.", "r²SCAN": -0.77, "LAK": -0.74, "HSE06": -0.87}, {"member": "cell 2, site 134, In 9 (4 O)", "note": "Its form is shallow in r²SCAN, and may ionise in a larger cell. Its form leaves a lasting rearrangement of the film. Its form lies over another that a wider search found at its site. Its form is of a sort that in HSE06 is almost never as stable as charge +1, except in Ga-rich films with no In.", "r²SCAN": -0.75, "LAK": -0.75, "HSE06": -0.84}, {"note": "Its form is shallow in r²SCAN, and may ionise in a larger cell. Its form lies over another that a wider search found at its site. Its form is of a sort that in HSE06 is almost never as stable as charge +1, except in Ga-rich films with no In.", "r²SCAN": -0.75, "LAK": -0.79, "HSE06": -0.87}, {"member": "cell 2, site 148, In 13 (5 O)", "note": "Its form is of a sort that in HSE06 is almost never as stable as charge +1, except in Ga-rich films with no In.", "r²SCAN": -0.33, "LAK": -0.35, "HSE06": -0.37}, {"member": "cell 2, site 148, In 18 (4 O)", "note": "Its form is of a sort that in HSE06 is almost never as stable as charge +1, except in Ga-rich films with no In.", "LAK": -0.46, "HSE06": -0.47}, {"member": "cell 2, site 164, In 0 (4 O)", "note": "Its form leaves a lasting rearrangement of the film. Its form is of a sort that in HSE06 is almost never as stable as charge +1, except in Ga-rich films with no In."}, {"member": "cell 2, site 164, In 8 (3 O)", "note": "Its form leaves a lasting rearrangement of the film. Its form is of a sort that in HSE06 is almost never as stable as charge +1, except in Ga-rich films with no In.", "r²SCAN": -0.04, "LAK": -0.02, "HSE06": -0.05}, {"member": "cell 2, site 83, In 21 (3 O)", "note": "Its form leaves a lasting rearrangement of the film. Its form is of a sort that in HSE06 is almost never as stable as charge +1, except in Ga-rich films with no In.", "r²SCAN": -0.42, "HSE06": -0.47}, {"member": "cell 2, site 89, In 21 (3 O)", "note": "Its form leaves a lasting rearrangement of the film. Its form is of a sort that in HSE06 is almost never as stable as charge +1, except in Ga-rich films with no In.", "r²SCAN": -0.4, "LAK": -0.4, "HSE06": -0.46}, {"member": "cell 3, site 109, In 16 (4 O)", "note": "Its form is of a sort that in HSE06 is almost never as stable as charge +1, except in Ga-rich films with no In.", "r²SCAN": -0.1, "LAK": -0.1}, {"member": "cell 3, site 110, In 15 (4 O)", "note": "Its form leaves a lasting rearrangement of the film. Its form is of a sort that in HSE06 is almost never as stable as charge +1, except in Ga-rich films with no In.", "r²SCAN": -0.3, "LAK": -0.32, "HSE06": -0.35}, {"note": "Its form leaves a lasting rearrangement of the film. Its form lies over another that a wider search found at its site. Its form is of a sort that in HSE06 is almost never as stable as charge +1, except in Ga-rich films with no In.", "r²SCAN": -0.06, "LAK": 0.0, "HSE06": -0.09}, {"note": "Its form leaves a lasting rearrangement of the film. Its form lies over another that a wider search found at its site. Its form is of a sort that in HSE06 is almost never as stable as charge +1, except in Ga-rich films with no In."}, {"note": "Its form leaves a lasting rearrangement of the film. Its form is of a sort that in HSE06 is almost never as stable as charge +1, except in Ga-rich films with no In.", "LAK": -0.17, "HSE06": -0.22}, {"note": "Its form leaves a lasting rearrangement of the film. Its form is of a sort that in HSE06 is almost never as stable as charge +1, except in Ga-rich films with no In.", "r²SCAN": -0.36, "LAK": -0.36}, {"note": "Its form leaves a lasting rearrangement of the film. Its form is of a sort that in HSE06 is almost never as stable as charge +1, except in Ga-rich films with no In.", "r²SCAN": -0.27, "LAK": -0.3, "HSE06": -0.3}, {"member": "cell 4, site 102, In 13 (4 O)", "note": "Its form is shallow in r²SCAN, and may ionise in a larger cell. Its form leaves a lasting rearrangement of the film. Its form is of a sort that in HSE06 is almost never as stable as charge +1, except in Ga-rich films with no In.", "r²SCAN": -0.22, "LAK": -0.21}, {"member": "cell 4, site 102, In 14 (4 O)", "note": "Its form is shallow in r²SCAN, and may ionise in a larger cell. Its form leaves a lasting rearrangement of the film. Its form is of a sort that in HSE06 is almost never as stable as charge +1, except in Ga-rich films with no In.", "r²SCAN": -0.59, "LAK": -0.58, "HSE06": -0.68}, {"member": "cell 4, site 106, In 13 (4 O)", "note": "Its form is shallow in r²SCAN, and may ionise in a larger cell. Its form leaves a lasting rearrangement of the film. Its form lies over another that a wider search found at its site. Its form is of a sort that in HSE06 is almost never as stable as charge +1, except in Ga-rich films with no In.", "r²SCAN": -0.87, "LAK": -0.89, "HSE06": -1.01}, {"member": "cell 4, site 122, In 14 (4 O)", "note": "Its form leaves a lasting rearrangement of the film. Its form is of a sort that in HSE06 is almost never as stable as charge +1, except in Ga-rich films with no In."}, {"note": "Its form is shallow in r²SCAN, and may ionise in a larger cell. Its form leaves a lasting rearrangement of the film. Its form is of a sort that in HSE06 is almost never as stable as charge +1, except in Ga-rich films with no In.", "r²SCAN": -0.72, "LAK": -0.7, "HSE06": -0.86}, {"note": "Its form is shallow in r²SCAN, and may ionise in a larger cell. Its form leaves a lasting rearrangement of the film. Its form is of a sort that in HSE06 is almost never as stable as charge +1, except in Ga-rich films with no In.", "r²SCAN": -0.74, "LAK": -0.74, "HSE06": -0.89}, {"member": "cell 4, site 73, In 13 (2 O)", "note": "Its form is shallow in r²SCAN, and may ionise in a larger cell. Its form is of a sort that in HSE06 is almost never as stable as charge +1, except in Ga-rich films with no In.", "r²SCAN": -0.74, "LAK": -0.7, "HSE06": -0.83}, {"member": "cell 4, site 92, In 16 (3 O)", "note": "Its form leaves a lasting rearrangement of the film. Its form is of a sort that in HSE06 is almost never as stable as charge +1, except in Ga-rich films with no In.", "r²SCAN": 0.35, "LAK": 0.4, "HSE06": 0.36}, {"member": "cell 4, site 92, In 9 (4 O)", "note": "Its form leaves a lasting rearrangement of the film. Its form is of a sort that in HSE06 is almost never as stable as charge +1, except in Ga-rich films with no In.", "r²SCAN": -0.28, "LAK": -0.32}, {"member": "cell 5, site 102, In 23 (4 O)", "note": "Its form is shallow in r²SCAN, and may ionise in a larger cell. Its form is of a sort that in HSE06 is almost never as stable as charge +1, except in Ga-rich films with no In.", "r²SCAN": -1.15, "LAK": -1.15}, {"member": "cell 5, site 152, In 21 (4 O)", "note": "Its form is shallow in r²SCAN, and may ionise in a larger cell. Its form leaves a lasting rearrangement of the film. Its form is of a sort that in HSE06 is almost never as stable as charge +1, except in Ga-rich films with no In.", "LAK": -0.55, "HSE06": -0.59}, {"member": "cell 5, site 159, In 18 (5 O)", "note": "Its form leaves a lasting rearrangement of the film. Its form is of a sort that in HSE06 is almost never as stable as charge +1, except in Ga-rich films with no In.", "HSE06": -0.22}, {"member": "cell 5, site 159, In 3 (3 O)", "note": "Its form leaves a lasting rearrangement of the film. Its form is of a sort that in HSE06 is almost never as stable as charge +1, except in Ga-rich films with no In.", "r²SCAN": -0.42}, {"member": "cell 5, site 80, In 21 (3 O)", "note": "Its form is shallow in r²SCAN, and may ionise in a larger cell. Its form lies over another that a wider search found at its site. Its form is of a sort that in HSE06 is almost never as stable as charge +1, except in Ga-rich films with no In.", "r²SCAN": -0.84, "LAK": -0.87, "HSE06": -0.95}, {"member": "cell 5, site 80, In 9 (5 O)", "note": "Its form is shallow in r²SCAN, and may ionise in a larger cell. Its form lies over another that a wider search found at its site. Its form is of a sort that in HSE06 is almost never as stable as charge +1, except in Ga-rich films with no In.", "r²SCAN": -0.7, "LAK": -0.76, "HSE06": -0.8}, {"member": "cell 5, site 89, In 21 (4 O)", "note": "Its form is of a sort that in HSE06 is almost never as stable as charge +1, except in Ga-rich films with no In.", "r²SCAN": -0.42, "HSE06": -0.47}, {"member": "cell 5, site 89, In 9 (3 O)", "note": "Its form is of a sort that in HSE06 is almost never as stable as charge +1, except in Ga-rich films with no In.", "LAK": -0.32}, {"member": "cell 5, site 92, In 21 (4 O)", "note": "Its form leaves a lasting rearrangement of the film. Its form lies over another that a wider search found at its site. Its form is of a sort that in HSE06 is almost never as stable as charge +1, except in Ga-rich films with no In.", "HSE06": -0.54}, {"member": "cell 5, site 96, In 1 (3 O)", "note": "Its form leaves a lasting rearrangement of the film. Its form is of a sort that in HSE06 is almost never as stable as charge +1, except in Ga-rich films with no In. Its form relaxes to another structure in HSE06.", "r²SCAN": 0.05, "LAK": 0.06, "HSE06": 0.05}, {"member": "cell 5, site 96, In 17 (4 O)", "note": "Its form leaves a lasting rearrangement of the film. Its form is of a sort that in HSE06 is almost never as stable as charge +1, except in Ga-rich films with no In. Its form relaxes to another structure in HSE06.", "r²SCAN": -0.4}, {"member": "cell 6, site 149, In 19 (4 O)", "note": "Its form is shallow in r²SCAN, and may ionise in a larger cell. Its form leaves a lasting rearrangement of the film. Its form is of a sort that in HSE06 is almost never as stable as charge +1, except in Ga-rich films with no In.", "r²SCAN": -0.55, "LAK": -0.56, "HSE06": -0.64}, {"member": "cell 6, site 161, In 6 (4 O)", "note": "Its form is shallow in r²SCAN, and may ionise in a larger cell. Its form leaves a lasting rearrangement of the film. Its form is of a sort that in HSE06 is almost never as stable as charge +1, except in Ga-rich films with no In. Its form relaxes to another structure in HSE06.", "r²SCAN": -0.35}, {"member": "cell 6, site 166, In 6 (5 O)", "note": "Its form is shallow in r²SCAN, and may ionise in a larger cell. Its form is of a sort that in HSE06 is almost never as stable as charge +1, except in Ga-rich films with no In.", "LAK": -0.47, "HSE06": -0.55}, {"member": "cell 6, site 166, In 8 (4 O)", "note": "Its form is shallow in r²SCAN, and may ionise in a larger cell. Its form is of a sort that in HSE06 is almost never as stable as charge +1, except in Ga-rich films with no In.", "r²SCAN": -0.74, "LAK": -0.79, "HSE06": -0.89}, {"member": "cell 6, site 73, In 7 (5 O)", "note": "Its form is of a sort that in HSE06 is almost never as stable as charge +1, except in Ga-rich films with no In.", "r²SCAN": 0.0, "LAK": 0.0, "HSE06": -0.04}, {"member": "cell 6, site 92, In 23 (4 O)", "note": "Its form is of a sort that in HSE06 is almost never as stable as charge +1, except in Ga-rich films with no In.", "LAK": -0.27, "HSE06": -0.32}, {"member": "cell 7, site 105, In 20 (4 O)", "note": "Its form is shallow in r²SCAN, and may ionise in a larger cell. Its form leaves a lasting rearrangement of the film. Its form lies over another that a wider search found at its site. Its form is of a sort that in HSE06 is almost never as stable as charge +1, except in Ga-rich films with no In.", "r²SCAN": -0.7, "LAK": -0.68, "HSE06": -0.88}, {"member": "cell 7, site 114, In 0 (4 O)", "note": "Its form is shallow in r²SCAN, and may ionise in a larger cell. Its form leaves a lasting rearrangement of the film. Its form lies over another that a wider search found at its site. Its form is of a sort that in HSE06 is almost never as stable as charge +1, except in Ga-rich films with no In.", "LAK": -0.5, "HSE06": -0.59}, {"member": "cell 7, site 117, In 6 (4 O)", "note": "Its form leaves a lasting rearrangement of the film. Its form is of a sort that in HSE06 is almost never as stable as charge +1, except in Ga-rich films with no In.", "r²SCAN": -0.07, "LAK": -0.06, "HSE06": -0.1}, {"member": "cell 7, site 117, In 8 (4 O)", "note": "Its form leaves a lasting rearrangement of the film. Its form is of a sort that in HSE06 is almost never as stable as charge +1, except in Ga-rich films with no In.", "LAK": -0.3, "HSE06": -0.37}, {"member": "cell 7, site 124, In 12 (5 O)", "note": "Its form is shallow in r²SCAN, and may ionise in a larger cell. Its form leaves a lasting rearrangement of the film. Its form is of a sort that in HSE06 is almost never as stable as charge +1, except in Ga-rich films with no In. Its form relaxes to another structure in HSE06.", "r²SCAN": -0.5, "LAK": -0.5, "HSE06": -0.62}, {"member": "cell 7, site 124, In 16 (5 O)", "note": "Its form is shallow in r²SCAN, and may ionise in a larger cell. Its form leaves a lasting rearrangement of the film. Its form is of a sort that in HSE06 is almost never as stable as charge +1, except in Ga-rich films with no In. Its form relaxes to another structure in HSE06.", "r²SCAN": -0.61, "LAK": -0.62, "HSE06": -0.74}, {"note": "Its form is shallow in r²SCAN, and may ionise in a larger cell. Its form is of a sort that in HSE06 is almost never as stable as charge +1, except in Ga-rich films with no In. Its form relaxes to another structure in HSE06.", "r²SCAN": -0.78, "LAK": -0.74, "HSE06": -0.94}, {"note": "Its form is shallow in r²SCAN, and may ionise in a larger cell. Its form lies over another that a wider search found at its site. Its form is of a sort that in HSE06 is almost never as stable as charge +1, except in Ga-rich films with no In.", "HSE06": -0.4}, {"member": "cell 7, site 145, In 10 (5 O)", "note": "Its form is shallow in r²SCAN, and may ionise in a larger cell. Its form leaves a lasting rearrangement of the film. Its form is of a sort that in HSE06 is almost never as stable as charge +1, except in Ga-rich films with no In.", "r²SCAN": -0.64, "LAK": -0.64, "HSE06": -0.76}, {"member": "cell 7, site 145, In 4 (5 O)", "note": "Its form is shallow in r²SCAN, and may ionise in a larger cell. Its form leaves a lasting rearrangement of the film. Its form is of a sort that in HSE06 is almost never as stable as charge +1, except in Ga-rich films with no In.", "LAK": -0.56, "HSE06": -0.64}, {"member": "cell 7, site 153, In 21 (3 O)", "note": "Its form leaves a lasting rearrangement of the film. Its form lies over another that a wider search found at its site. Its form is of a sort that in HSE06 is almost never as stable as charge +1, except in Ga-rich films with no In.", "r²SCAN": -0.5, "HSE06": -0.6}, {"member": "cell 8, site 114, In 21 (5 O)", "note": "Its form is shallow in r²SCAN, and may ionise in a larger cell. Its form leaves a lasting rearrangement of the film. Its form is of a sort that in HSE06 is almost never as stable as charge +1, except in Ga-rich films with no In.", "r²SCAN": -0.54, "LAK": -0.61, "HSE06": -0.64}, {"member": "cell 8, site 121, In 16 (3 O)", "note": "Its form leaves a lasting rearrangement of the film. Its form is of a sort that in HSE06 is almost never as stable as charge +1, except in Ga-rich films with no In.", "r²SCAN": -0.28, "HSE06": -0.3}, {"note": "Its form is shallow in r²SCAN, and may ionise in a larger cell. Its form leaves a lasting rearrangement of the film. Its form is of a sort that in HSE06 is almost never as stable as charge +1, except in Ga-rich films with no In."}, {"member": "cell 8, site 155, In 16 (4 O)", "note": "Its form leaves a lasting rearrangement of the film. Its form is of a sort that in HSE06 is almost never as stable as charge +1, except in Ga-rich films with no In.", "r²SCAN": -0.63, "LAK": -0.67, "HSE06": -0.68}, {"member": "cell 8, site 160, In 11 (3 O)", "note": "Its form leaves a lasting rearrangement of the film. Its form is of a sort that in HSE06 is almost never as stable as charge +1, except in Ga-rich films with no In."}, {"member": "cell 8, site 93, In 11 (3 O)", "note": "Its form leaves a lasting rearrangement of the film. Its form lies over another that a wider search found at its site. Its form is of a sort that in HSE06 is almost never as stable as charge +1, except in Ga-rich films with no In.", "LAK": -0.36, "HSE06": -0.37}]}, {"quantity": "the In 3d shift of the nearest metal to an H on metal at charge −1, with the hole, in eV", "methods_and_checks": ["Plane-wave PAW DFT in VASP 6.6.1, with the potentials In_d, Ga_d_GW, Zn, O and H, at 450 eV, in a periodic amorphous cell of about 72 metal atoms, made self-consistent at the one k-point (¼, ¼, ¼). Each run begins with a rough one in PBEsol, which in a charged cell gives a BRMIX warning, as it starts from neutral atoms. Every run is a single point at a structure that r²SCAN relaxed in our DFT code, in a cell that a learned potential had quenched. A defect's structure is a minimum from a search about one site. It needn't be the lowest there, nor its charge the stable one. The cell has one defect for about 100 O, and a uniform background cancels any charge. Its O are matched to the perfect film's by the least movement, which also names any vacant site, and a distance from the defect is from the nearest of that site and its H. r²SCAN and LAK are meta-GGAs, and HSE06 is a screened hybrid. A shift is a core electron's binding energy, as XPS sees it, less its element's mean in the perfect cell. An initial-state shift has no hole, and is that of the depth of r²SCAN's 1s level, for the metals too. A shift with the hole comes from the cost in total energy of taking an electron from one atom's O 1s, In 3d, Ga 2p or Zn 2p shell and out of the cell, while the valence electrons relax, without spin, and the atoms and the other core electrons are held. That cost less the 1s level's depth is set against its mean over eight O, or two atoms of that metal, drawn at random from the perfect cell, and the difference is added to the initial-state shift. A defect's cell is aligned with the perfect one on the levels of the half of the atoms that lie furthest from the defect. The atoms described are any hydroxyl's O, the nearest metal to any H on metal and, where electrons are trapped, the nearby metal or pair of metals whose spheres gain most s electrons in r²SCAN. Beside an H, those must also match the metals that hold the electrons in our DFT code. If that leaves no O or no metal, the most changed one is added, which is that within 4 Å whose 1s level the defect moves most, up or down. In, Ga and Zn count as bonded to O within 2.65, 2.35 and 2.5 Å, and to H within 2.45, 2.2 and 2.25, and H to O within 1.3. An initial-state shift can have the wrong sign beside a defect: in our first 450 or so defects, r²SCAN's hole added 0.4 to 1.0 eV at a hydroxyl, and took 0.3 to 1.0 eV from a metal with trapped electrons, 0.2 ± 0.1 from a hydride's metal and 0.1 ± 0.2 from an O beside a vacancy. Beside a charged defect that was alone, with no free carriers, the shifts would be roughly 0.2 eV higher for each positive charge and lower for each negative one, which can be 100% of them, and that isn't added. The few drawn atoms leave the zero of the shifts with a hole unsure by about 0.04 eV, or 8% of a shift of 0.5 eV. In five defects' cells, a cutoff of 600 eV or four k-points moved r²SCAN's shifts by at most 0.01 eV, or 2% of their mean size. Between gases, such shifts were within about 5% of those of PySCF with all electrons, though each metal had only two or three gases. No larger cell was tried, and no second code has repeated a film. Against hydroxyls' measured O 1s shifts in eight crystalline hydroxides and oxyhydroxides, r²SCAN's were 14% (0.16 eV) off on average, mostly too small, which passes our bar of 25%. LAK's and HSE06's were 12% off. In amorphous InGaZnO₄, ZnGa₂O₄ and ZnAl₂O₄, seven separations of O 1s from a metal's line, less the same in that metal's own oxide, were 92% (0.23 eV) off in r²SCAN, which misses that bar, though the sources themselves scatter by 0.1 to 0.3 eV. The shifts of metal–metal bonds in GaSe and InSe had the right sign and were 33% too small, but are too few for a test. No shift at a vacancy or a hydride was checked."], "members": [{"note": "Its form lies over another that a wider search found at its site. Its form is of a sort that usually isn't the lowest at this charge."}, {"member": "cell 1, site 94, In 17 (4 O and 1 H)", "note": "Its form leaves a lasting rearrangement of the film. Its form is of a sort that usually isn't the lowest at this charge."}, {"member": "cell 2, site 100, In 1 (4 O and 1 H)", "note": "Its form is of a sort that usually isn't the lowest at this charge.", "HSE06": -0.2}, {"member": "cell 2, site 164, In 0 (4 O and 1 H)", "note": "Its form leaves a lasting rearrangement of the film. Its form is of a sort that usually isn't the lowest at this charge.", "r²SCAN": 0.09, "LAK": 0.12, "HSE06": 0.09}, {"note": "Its form leaves a lasting rearrangement of the film. Its form is of a sort that usually isn't the lowest at this charge.", "HSE06": 0.12}, {"member": "cell 4, site 122, In 0 (5 O and 1 H)", "note": "Its form is of a sort that usually isn't the lowest at this charge.", "r²SCAN": -0.09, "LAK": -0.04, "HSE06": -0.1}, {"note": "Its form is of a sort that usually isn't the lowest at this charge.", "r²SCAN": -0.33, "HSE06": -0.37}, {"note": "Its form leaves a lasting rearrangement of the film. Its form is of a sort that usually isn't the lowest at this charge.", "r²SCAN": 0.06, "LAK": 0.09, "HSE06": 0.05}, {"member": "cell 4, site 73, In 4 (5 O and 1 H)", "note": "Its form is of a sort that usually isn't the lowest at this charge.", "LAK": -0.49}, {"member": "cell 5, site 159, In 3 (4 O and 1 H)", "note": "Its form is of a sort that usually isn't the lowest at this charge.", "r²SCAN": -0.27, "LAK": -0.3, "HSE06": -0.28}, {"member": "cell 5, site 80, In 9 (5 O and 1 H)", "note": "Its form is of a sort that usually isn't the lowest at this charge.", "r²SCAN": -0.33, "HSE06": -0.35}, {"member": "cell 5, site 92, In 23 (4 O and 1 H)", "note": "Its form is of a sort that usually isn't the lowest at this charge."}, {"member": "cell 6, site 166, In 6 (5 O and 1 H)", "note": "Its form is of a sort that usually isn't the lowest at this charge.", "r²SCAN": -0.04, "LAK": -0.04, "HSE06": -0.04}, {"member": "cell 7, site 105, In 20 (4 O and 1 H)", "note": "Its form leaves a lasting rearrangement of the film. Its form is of a sort that usually isn't the lowest at this charge.", "r²SCAN": 0.21}, {"member": "cell 7, site 124, In 12 (5 O and 1 H)", "note": "Its form leaves a lasting rearrangement of the film. Its form is of a sort that usually isn't the lowest at this charge.", "r²SCAN": 0.07, "LAK": 0.09, "HSE06": 0.03}, {"member": "cell 8, site 114, In 2 (5 O and 1 H)", "note": "Its form leaves a lasting rearrangement of the film. Its form is of a sort that usually isn't the lowest at this charge.", "r²SCAN": -0.03, "LAK": -0.07, "HSE06": -0.02}, {"member": "cell 8, site 121, In 16 (4 O and 1 H)", "note": "Its form leaves a lasting rearrangement of the film. Its form is of a sort that usually isn't the lowest at this charge."}]}, {"quantity": "the O 1s shift of a hydroxyl's O at charge −1 (with two electrons trapped on metals), with the hole, in eV", "methods_and_checks": ["Plane-wave PAW DFT in VASP 6.6.1, with the potentials In_d, Ga_d_GW, Zn, O and H, at 450 eV, in a periodic amorphous cell of about 72 metal atoms, made self-consistent at the one k-point (¼, ¼, ¼). Each run begins with a rough one in PBEsol, which in a charged cell gives a BRMIX warning, as it starts from neutral atoms. Every run is a single point at a structure that r²SCAN relaxed in our DFT code, in a cell that a learned potential had quenched. A defect's structure is a minimum from a search about one site. It needn't be the lowest there, nor its charge the stable one. The cell has one defect for about 100 O, and a uniform background cancels any charge. Its O are matched to the perfect film's by the least movement, which also names any vacant site, and a distance from the defect is from the nearest of that site and its H. r²SCAN and LAK are meta-GGAs, and HSE06 is a screened hybrid. A shift is a core electron's binding energy, as XPS sees it, less its element's mean in the perfect cell. An initial-state shift has no hole, and is that of the depth of r²SCAN's 1s level, for the metals too. A shift with the hole comes from the cost in total energy of taking an electron from one atom's O 1s, In 3d, Ga 2p or Zn 2p shell and out of the cell, while the valence electrons relax, without spin, and the atoms and the other core electrons are held. That cost less the 1s level's depth is set against its mean over eight O, or two atoms of that metal, drawn at random from the perfect cell, and the difference is added to the initial-state shift. A defect's cell is aligned with the perfect one on the levels of the half of the atoms that lie furthest from the defect. The atoms described are any hydroxyl's O, the nearest metal to any H on metal and, where electrons are trapped, the nearby metal or pair of metals whose spheres gain most s electrons in r²SCAN. Beside an H, those must also match the metals that hold the electrons in our DFT code. If that leaves no O or no metal, the most changed one is added, which is that within 4 Å whose 1s level the defect moves most, up or down. In, Ga and Zn count as bonded to O within 2.65, 2.35 and 2.5 Å, and to H within 2.45, 2.2 and 2.25, and H to O within 1.3. An initial-state shift can have the wrong sign beside a defect: in our first 450 or so defects, r²SCAN's hole added 0.4 to 1.0 eV at a hydroxyl, and took 0.3 to 1.0 eV from a metal with trapped electrons, 0.2 ± 0.1 from a hydride's metal and 0.1 ± 0.2 from an O beside a vacancy. Beside a charged defect that was alone, with no free carriers, the shifts would be roughly 0.2 eV higher for each positive charge and lower for each negative one, which can be 100% of them, and that isn't added. The few drawn atoms leave the zero of the shifts with a hole unsure by about 0.04 eV, or 8% of a shift of 0.5 eV. In five defects' cells, a cutoff of 600 eV or four k-points moved r²SCAN's shifts by at most 0.01 eV, or 2% of their mean size. Between gases, such shifts were within about 5% of those of PySCF with all electrons, though each metal had only two or three gases. No larger cell was tried, and no second code has repeated a film. Against hydroxyls' measured O 1s shifts in eight crystalline hydroxides and oxyhydroxides, r²SCAN's were 14% (0.16 eV) off on average, mostly too small, which passes our bar of 25%. LAK's and HSE06's were 12% off. In amorphous InGaZnO₄, ZnGa₂O₄ and ZnAl₂O₄, seven separations of O 1s from a metal's line, less the same in that metal's own oxide, were 92% (0.23 eV) off in r²SCAN, which misses that bar, though the sources themselves scatter by 0.1 to 0.3 eV. The shifts of metal–metal bonds in GaSe and InSe had the right sign and were 33% too small, but are too few for a test. No shift at a vacancy or a hydride was checked."], "members": [{"note": "Its form is shallow in r²SCAN, and may ionise in a larger cell. Its form leaves a lasting rearrangement of the film. Its form lies over another that a wider search found at its site. Its form is of a sort that in HSE06 is almost never as stable as charge +1, except in Ga-rich films with no In.", "r²SCAN": 1.36, "LAK": 1.43, "HSE06": 1.29}, {"note": "Its form lies over another that a wider search found at its site. Its form is of a sort that in HSE06 is almost never as stable as charge +1, except in Ga-rich films with no In.", "r²SCAN": 0.36, "LAK": 0.46}, {"note": "Its form leaves a lasting rearrangement of the film. Its form is of a sort that in HSE06 is almost never as stable as charge +1, except in Ga-rich films with no In."}, {"member": "cell 1, site 77, O 102 (In3)", "note": "Its form is shallow in r²SCAN, and may ionise in a larger cell. Its form lies over another that a wider search found at its site. Its form is of a sort that in HSE06 is almost never as stable as charge +1, except in Ga-rich films with no In.", "r²SCAN": 0.86, "HSE06": 0.77}, {"member": "cell 1, site 81, O 80 (Ga2)", "note": "Its form is shallow in r²SCAN, and may ionise in a larger cell. Its form leaves a lasting rearrangement of the film. Its form is of a sort that in HSE06 is almost never as stable as charge +1, except in Ga-rich films with no In.", "r²SCAN": 1.82, "HSE06": 1.8}, {"note": "Its form leaves a lasting rearrangement of the film. Its form is of a sort that in HSE06 is almost never as stable as charge +1, except in Ga-rich films with no In.", "LAK": 1.17}, {"member": "cell 1, site 97, O 104 (In2Zn)", "note": "Its form leaves a lasting rearrangement of the film. Its form is of a sort that in HSE06 is almost never as stable as charge +1, except in Ga-rich films with no In.", "r²SCAN": 0.8, "LAK": 0.94, "HSE06": 0.78}, {"note": "Its form is shallow in r²SCAN, and may ionise in a larger cell. Its form is of a sort that in HSE06 is almost never as stable as charge +1, except in Ga-rich films with no In."}, {"member": "cell 2, site 100, O 100 (InGa)", "note": "Its form is shallow in r²SCAN, and may ionise in a larger cell. Its form is of a sort that in HSE06 is almost never as stable as charge +1, except in Ga-rich films with no In.", "r²SCAN": 0.8, "LAK": 0.89, "HSE06": 0.74}, {"member": "cell 2, site 132, O 156 (InZn2)", "note": "Its form is shallow in r²SCAN, and may ionise in a larger cell. Its form is of a sort that in HSE06 is almost never as stable as charge +1, except in Ga-rich films with no In."}, {"member": "cell 2, site 134, O 133 (GaZn)", "note": "Its form is shallow in r²SCAN, and may ionise in a larger cell. Its form leaves a lasting rearrangement of the film. Its form lies over another that a wider search found at its site. Its form is of a sort that in HSE06 is almost never as stable as charge +1, except in Ga-rich films with no In.", "LAK": 0.5, "HSE06": 0.36}, {"note": "Its form is shallow in r²SCAN, and may ionise in a larger cell. Its form lies over another that a wider search found at its site. Its form is of a sort that in HSE06 is almost never as stable as charge +1, except in Ga-rich films with no In.", "r²SCAN": 1.04, "HSE06": 1.0}, {"member": "cell 2, site 148, O 142 (InZn2)", "note": "Its form is of a sort that in HSE06 is almost never as stable as charge +1, except in Ga-rich films with no In.", "LAK": 1.27, "HSE06": 1.14}, {"member": "cell 2, site 164, O 127 (In3)", "note": "Its form leaves a lasting rearrangement of the film. Its form is of a sort that in HSE06 is almost never as stable as charge +1, except in Ga-rich films with no In.", "r²SCAN": 1.9, "LAK": 2.04, "HSE06": 1.94}, {"member": "cell 2, site 83, O 158 (Ga2Zn)", "note": "Its form leaves a lasting rearrangement of the film. Its form is of a sort that in HSE06 is almost never as stable as charge +1, except in Ga-rich films with no In.", "r²SCAN": 0.89, "HSE06": 0.85}, {"member": "cell 2, site 89, O 158 (Ga2)", "note": "Its form leaves a lasting rearrangement of the film. Its form is of a sort that in HSE06 is almost never as stable as charge +1, except in Ga-rich films with no In.", "r²SCAN": 1.62, "HSE06": 1.64}, {"member": "cell 3, site 109, O 88 (InZn2)", "note": "Its form is of a sort that in HSE06 is almost never as stable as charge +1, except in Ga-rich films with no In.", "LAK": 1.14, "HSE06": 1.01}, {"member": "cell 3, site 110, O 161 (InGa)", "note": "Its form leaves a lasting rearrangement of the film. Its form is of a sort that in HSE06 is almost never as stable as charge +1, except in Ga-rich films with no In.", "r²SCAN": 1.29, "LAK": 1.45, "HSE06": 1.32}, {"note": "Its form leaves a lasting rearrangement of the film. Its form lies over another that a wider search found at its site. Its form is of a sort that in HSE06 is almost never as stable as charge +1, except in Ga-rich films with no In.", "r²SCAN": 1.19, "LAK": 1.3, "HSE06": 1.18}, {"note": "Its form leaves a lasting rearrangement of the film. Its form is of a sort that in HSE06 is almost never as stable as charge +1, except in Ga-rich films with no In.", "r²SCAN": 1.32, "LAK": 1.47, "HSE06": 1.34}, {"note": "Its form leaves a lasting rearrangement of the film. Its form is of a sort that in HSE06 is almost never as stable as charge +1, except in Ga-rich films with no In.", "HSE06": 1.01}, {"member": "cell 3, site 145, O 145 (Ga2)", "note": "Its form is of a sort that in HSE06 is almost never as stable as charge +1, except in Ga-rich films with no In.", "r²SCAN": 2.18, "LAK": 2.33, "HSE06": 2.22}, {"note": "Its form is of a sort that in HSE06 is almost never as stable as charge +1, except in Ga-rich films with no In.", "r²SCAN": 1.62, "LAK": 1.78, "HSE06": 1.64}, {"member": "cell 3, site 99, O 141 (InZn2)", "note": "Its form leaves a lasting rearrangement of the film. Its form lies over another that a wider search found at its site. Its form is of a sort that in HSE06 is almost never as stable as charge +1, except in Ga-rich films with no In.", "LAK": 1.65, "HSE06": 1.54}, {"member": "cell 4, site 102, O 127 (In2Zn)", "note": "Its form is shallow in r²SCAN, and may ionise in a larger cell. Its form leaves a lasting rearrangement of the film. Its form is of a sort that in HSE06 is almost never as stable as charge +1, except in Ga-rich films with no In.", "r²SCAN": 1.18, "LAK": 1.24}, {"member": "cell 4, site 106, O 108 (InGa2)", "note": "Its form is shallow in r²SCAN, and may ionise in a larger cell. Its form leaves a lasting rearrangement of the film. Its form lies over another that a wider search found at its site. Its form is of a sort that in HSE06 is almost never as stable as charge +1, except in Ga-rich films with no In.", "r²SCAN": 1.54, "LAK": 1.65, "HSE06": 1.54}, {"member": "cell 4, site 122, O 100 (In2Zn)", "note": "Its form leaves a lasting rearrangement of the film. Its form is of a sort that in HSE06 is almost never as stable as charge +1, except in Ga-rich films with no In.", "r²SCAN": 1.44, "LAK": 1.55, "HSE06": 1.46}, {"member": "cell 4, site 130, O 107 (InZn2)", "note": "Its form is shallow in r²SCAN, and may ionise in a larger cell. Its form is of a sort that in HSE06 is almost never as stable as charge +1, except in Ga-rich films with no In.", "r²SCAN": 1.44, "LAK": 1.54, "HSE06": 1.44}, {"note": "Its form is shallow in r²SCAN, and may ionise in a larger cell. Its form leaves a lasting rearrangement of the film. Its form is of a sort that in HSE06 is almost never as stable as charge +1, except in Ga-rich films with no In.", "r²SCAN": 1.11, "LAK": 1.25}, {"note": "Its form is shallow in r²SCAN, and may ionise in a larger cell. Its form leaves a lasting rearrangement of the film. Its form is of a sort that in HSE06 is almost never as stable as charge +1, except in Ga-rich films with no In.", "r²SCAN": 1.2, "LAK": 1.33, "HSE06": 1.18}, {"member": "cell 4, site 73, O 150 (InGa)", "note": "Its form is shallow in r²SCAN, and may ionise in a larger cell. Its form is of a sort that in HSE06 is almost never as stable as charge +1, except in Ga-rich films with no In.", "r²SCAN": 1.33, "LAK": 1.47, "HSE06": 1.32}, {"member": "cell 4, site 92, O 87 (GaZn2)", "note": "Its form leaves a lasting rearrangement of the film. Its form is of a sort that in HSE06 is almost never as stable as charge +1, except in Ga-rich films with no In.", "r²SCAN": 1.46, "LAK": 1.56, "HSE06": 1.46}, {"member": "cell 5, site 102, O 93 (InGa2)", "note": "Its form is shallow in r²SCAN, and may ionise in a larger cell. Its form is of a sort that in HSE06 is almost never as stable as charge +1, except in Ga-rich films with no In.", "r²SCAN": 1.34, "LAK": 1.44, "HSE06": 1.31}, {"member": "cell 5, site 152, O 155 (InGa)", "note": "Its form is shallow in r²SCAN, and may ionise in a larger cell. Its form leaves a lasting rearrangement of the film. Its form is of a sort that in HSE06 is almost never as stable as charge +1, except in Ga-rich films with no In.", "r²SCAN": 1.61, "HSE06": 1.64}, {"member": "cell 5, site 159, O 145 (GaZn)", "note": "Its form leaves a lasting rearrangement of the film. Its form is of a sort that in HSE06 is almost never as stable as charge +1, except in Ga-rich films with no In.", "r²SCAN": 0.32, "LAK": 0.42, "HSE06": 0.28}, {"member": "cell 5, site 74, O 107 (InZn2)", "note": "Its form is shallow in r²SCAN, and may ionise in a larger cell. Its form is of a sort that in HSE06 is almost never as stable as charge +1, except in Ga-rich films with no In.", "r²SCAN": 1.07, "LAK": 1.15}, {"member": "cell 5, site 80, O 153 (In2Zn)", "note": "Its form is shallow in r²SCAN, and may ionise in a larger cell. Its form lies over another that a wider search found at its site. Its form is of a sort that in HSE06 is almost never as stable as charge +1, except in Ga-rich films with no In.", "r²SCAN": 0.75, "LAK": 0.87, "HSE06": 0.75}, {"member": "cell 5, site 89, O 138 (InZn)", "note": "Its form is of a sort that in HSE06 is almost never as stable as charge +1, except in Ga-rich films with no In.", "r²SCAN": 0.6, "LAK": 0.74, "HSE06": 0.57}, {"member": "cell 5, site 92, O 155 (InGa)", "note": "Its form leaves a lasting rearrangement of the film. Its form lies over another that a wider search found at its site. Its form is of a sort that in HSE06 is almost never as stable as charge +1, except in Ga-rich films with no In.", "LAK": 1.66, "HSE06": 1.54}, {"member": "cell 5, site 96, O 75 (GaZn)", "note": "Its form leaves a lasting rearrangement of the film. Its form is of a sort that in HSE06 is almost never as stable as charge +1, except in Ga-rich films with no In. Its form relaxes to another structure in HSE06.", "r²SCAN": 1.19, "LAK": 1.32, "HSE06": 1.2}, {"note": "Its form is of a sort that in HSE06 is almost never as stable as charge +1, except in Ga-rich films with no In.", "r²SCAN": 0.0, "LAK": 0.07, "HSE06": -0.04}, {"member": "cell 6, site 131, O 131 (InZn2)", "note": "Its form leaves a lasting rearrangement of the film. Its form is of a sort that in HSE06 is almost never as stable as charge +1, except in Ga-rich films with no In.", "LAK": 0.74, "HSE06": 0.61}, {"member": "cell 6, site 132, O 151 (InGa)", "note": "Its form is of a sort that in HSE06 is almost never as stable as charge +1, except in Ga-rich films with no In.", "r²SCAN": 0.77, "LAK": 0.93, "HSE06": 0.75}, {"member": "cell 6, site 149, O 159 (GaZn2)", "note": "Its form is shallow in r²SCAN, and may ionise in a larger cell. Its form leaves a lasting rearrangement of the film. Its form is of a sort that in HSE06 is almost never as stable as charge +1, except in Ga-rich films with no In.", "r²SCAN": 0.9, "HSE06": 0.86}, {"member": "cell 6, site 161, O 90 (GaZn2)", "note": "Its form is shallow in r²SCAN, and may ionise in a larger cell. Its form leaves a lasting rearrangement of the film. Its form is of a sort that in HSE06 is almost never as stable as charge +1, except in Ga-rich films with no In. Its form relaxes to another structure in HSE06.", "r²SCAN": 1.5, "LAK": 1.62, "HSE06": 1.49}, {"member": "cell 6, site 166, O 83 (InZn2)", "note": "Its form is shallow in r²SCAN, and may ionise in a larger cell. Its form is of a sort that in HSE06 is almost never as stable as charge +1, except in Ga-rich films with no In.", "r²SCAN": 1.9, "HSE06": 1.93}, {"member": "cell 6, site 73, O 134 (InGaZn)", "note": "Its form is of a sort that in HSE06 is almost never as stable as charge +1, except in Ga-rich films with no In.", "LAK": 0.63}, {"member": "cell 6, site 92, O 154 (InZn)", "note": "Its form is of a sort that in HSE06 is almost never as stable as charge +1, except in Ga-rich films with no In.", "r²SCAN": 0.8, "LAK": 0.9, "HSE06": 0.8}, {"member": "cell 7, site 105, O 105 (InGaZn)", "note": "Its form is shallow in r²SCAN, and may ionise in a larger cell. Its form leaves a lasting rearrangement of the film. Its form lies over another that a wider search found at its site. Its form is of a sort that in HSE06 is almost never as stable as charge +1, except in Ga-rich films with no In.", "r²SCAN": 0.84, "LAK": 0.9, "HSE06": 0.75}, {"note": "Its form is shallow in r²SCAN, and may ionise in a larger cell. Its form leaves a lasting rearrangement of the film. Its form lies over another that a wider search found at its site. Its form is of a sort that in HSE06 is almost never as stable as charge +1, except in Ga-rich films with no In.", "r²SCAN": 0.87, "LAK": 1.01, "HSE06": 0.88}, {"member": "cell 7, site 117, O 127 (GaZn)", "note": "Its form leaves a lasting rearrangement of the film. Its form is of a sort that in HSE06 is almost never as stable as charge +1, except in Ga-rich films with no In.", "r²SCAN": 0.59, "LAK": 0.7, "HSE06": 0.58}, {"member": "cell 7, site 124, O 124 (InGaZn)", "note": "Its form is shallow in r²SCAN, and may ionise in a larger cell. Its form leaves a lasting rearrangement of the film. Its form is of a sort that in HSE06 is almost never as stable as charge +1, except in Ga-rich films with no In. Its form relaxes to another structure in HSE06.", "r²SCAN": 1.59, "LAK": 1.72, "HSE06": 1.59}, {"note": "Its form is shallow in r²SCAN, and may ionise in a larger cell. Its form is of a sort that in HSE06 is almost never as stable as charge +1, except in Ga-rich films with no In. Its form relaxes to another structure in HSE06.", "LAK": 0.61, "HSE06": 0.49}, {"note": "Its form is shallow in r²SCAN, and may ionise in a larger cell. Its form lies over another that a wider search found at its site. Its form is of a sort that in HSE06 is almost never as stable as charge +1, except in Ga-rich films with no In."}, {"member": "cell 7, site 145, O 138 (InGa)", "note": "Its form is shallow in r²SCAN, and may ionise in a larger cell. Its form leaves a lasting rearrangement of the film. Its form is of a sort that in HSE06 is almost never as stable as charge +1, except in Ga-rich films with no In.", "r²SCAN": 1.39, "LAK": 1.53}, {"member": "cell 7, site 153, O 85 (InZn2)", "note": "Its form leaves a lasting rearrangement of the film. Its form lies over another that a wider search found at its site. Its form is of a sort that in HSE06 is almost never as stable as charge +1, except in Ga-rich films with no In.", "LAK": 0.77, "HSE06": 0.68}, {"note": "Its form leaves a lasting rearrangement of the film. Its form is of a sort that in HSE06 is almost never as stable as charge +1, except in Ga-rich films with no In."}, {"member": "cell 8, site 111, O 159 (InZn2)", "note": "Its form is shallow in r²SCAN, and may ionise in a larger cell. Its form leaves a lasting rearrangement of the film. Its form is of a sort that in HSE06 is almost never as stable as charge +1, except in Ga-rich films with no In.", "r²SCAN": 1.67, "LAK": 1.8, "HSE06": 1.67}, {"note": "Its form is shallow in r²SCAN, and may ionise in a larger cell. Its form leaves a lasting rearrangement of the film. Its form is of a sort that in HSE06 is almost never as stable as charge +1, except in Ga-rich films with no In.", "r²SCAN": 1.24, "LAK": 1.32, "HSE06": 1.23}, {"member": "cell 8, site 121, O 83 (InZn)", "note": "Its form leaves a lasting rearrangement of the film. Its form is of a sort that in HSE06 is almost never as stable as charge +1, except in Ga-rich films with no In.", "LAK": 0.42}, {"note": "Its form is shallow in r²SCAN, and may ionise in a larger cell. Its form leaves a lasting rearrangement of the film. Its form is of a sort that in HSE06 is almost never as stable as charge +1, except in Ga-rich films with no In."}, {"member": "cell 8, site 155, O 115 (InZn2)", "note": "Its form leaves a lasting rearrangement of the film. Its form is of a sort that in HSE06 is almost never as stable as charge +1, except in Ga-rich films with no In.", "r²SCAN": 0.85, "HSE06": 0.78}, {"member": "cell 8, site 160, O 103 (InZn2)", "note": "Its form leaves a lasting rearrangement of the film. Its form is of a sort that in HSE06 is almost never as stable as charge +1, except in Ga-rich films with no In.", "r²SCAN": 0.8, "HSE06": 0.77}, {"member": "cell 8, site 93, O 127 (Ga2)", "note": "Its form leaves a lasting rearrangement of the film. Its form lies over another that a wider search found at its site. Its form is of a sort that in HSE06 is almost never as stable as charge +1, except in Ga-rich films with no In."}]}, {"quantity": "the O 1s shift of a hydroxyl's O at charge +1, with the hole, in eV", "methods_and_checks": ["Plane-wave PAW DFT in VASP 6.6.1, with the potentials In_d, Ga_d_GW, Zn, O and H, at 450 eV, in a periodic amorphous cell of about 72 metal atoms, made self-consistent at the one k-point (¼, ¼, ¼). Each run begins with a rough one in PBEsol, which in a charged cell gives a BRMIX warning, as it starts from neutral atoms. Every run is a single point at a structure that r²SCAN relaxed in our DFT code, in a cell that a learned potential had quenched. A defect's structure is a minimum from a search about one site. It needn't be the lowest there, nor its charge the stable one. The cell has one defect for about 100 O, and a uniform background cancels any charge. Its O are matched to the perfect film's by the least movement, which also names any vacant site, and a distance from the defect is from the nearest of that site and its H. r²SCAN and LAK are meta-GGAs, and HSE06 is a screened hybrid. A shift is a core electron's binding energy, as XPS sees it, less its element's mean in the perfect cell. An initial-state shift has no hole, and is that of the depth of r²SCAN's 1s level, for the metals too. A shift with the hole comes from the cost in total energy of taking an electron from one atom's O 1s, In 3d, Ga 2p or Zn 2p shell and out of the cell, while the valence electrons relax, without spin, and the atoms and the other core electrons are held. That cost less the 1s level's depth is set against its mean over eight O, or two atoms of that metal, drawn at random from the perfect cell, and the difference is added to the initial-state shift. A defect's cell is aligned with the perfect one on the levels of the half of the atoms that lie furthest from the defect. The atoms described are any hydroxyl's O, the nearest metal to any H on metal and, where electrons are trapped, the nearby metal or pair of metals whose spheres gain most s electrons in r²SCAN. Beside an H, those must also match the metals that hold the electrons in our DFT code. If that leaves no O or no metal, the most changed one is added, which is that within 4 Å whose 1s level the defect moves most, up or down. In, Ga and Zn count as bonded to O within 2.65, 2.35 and 2.5 Å, and to H within 2.45, 2.2 and 2.25, and H to O within 1.3. An initial-state shift can have the wrong sign beside a defect: in our first 450 or so defects, r²SCAN's hole added 0.4 to 1.0 eV at a hydroxyl, and took 0.3 to 1.0 eV from a metal with trapped electrons, 0.2 ± 0.1 from a hydride's metal and 0.1 ± 0.2 from an O beside a vacancy. Beside a charged defect that was alone, with no free carriers, the shifts would be roughly 0.2 eV higher for each positive charge and lower for each negative one, which can be 100% of them, and that isn't added. The few drawn atoms leave the zero of the shifts with a hole unsure by about 0.04 eV, or 8% of a shift of 0.5 eV. In five defects' cells, a cutoff of 600 eV or four k-points moved r²SCAN's shifts by at most 0.01 eV, or 2% of their mean size. Between gases, such shifts were within about 5% of those of PySCF with all electrons, though each metal had only two or three gases. No larger cell was tried, and no second code has repeated a film. Against hydroxyls' measured O 1s shifts in eight crystalline hydroxides and oxyhydroxides, r²SCAN's were 14% (0.16 eV) off on average, mostly too small, which passes our bar of 25%. LAK's and HSE06's were 12% off. In amorphous InGaZnO₄, ZnGa₂O₄ and ZnAl₂O₄, seven separations of O 1s from a metal's line, less the same in that metal's own oxide, were 92% (0.23 eV) off in r²SCAN, which misses that bar, though the sources themselves scatter by 0.1 to 0.3 eV. The shifts of metal–metal bonds in GaSe and InSe had the right sign and were 33% too small, but are too few for a test. No shift at a vacancy or a hydride was checked."], "members": [{"r²SCAN": 1.06, "LAK": 1.2}, {"member": "cell 1, site 157, O 146 (Zn3)", "LAK": 1.04, "HSE06": 0.94}, {"r²SCAN": 1.57, "LAK": 1.72, "HSE06": 1.6}, {"member": "cell 1, site 77, O 145 (In2Zn)", "r²SCAN": 1.07, "LAK": 1.15, "HSE06": 1.06}, {"note": "Its form lies over another that a wider search found at its site."}, {"member": "cell 1, site 94, O 76 (InGa)", "r²SCAN": 1.31, "LAK": 1.42, "HSE06": 1.35}, {"member": "cell 1, site 97, O 129 (Ga2Zn)", "note": "Its form leaves a lasting rearrangement of the film.", "r²SCAN": 1.97, "LAK": 2.09, "HSE06": 1.99}, {"member": "cell 1, site 98, O 96 (In2)", "r²SCAN": 0.96, "LAK": 1.12}, {"note": "Its form leaves a lasting rearrangement of the film.", "r²SCAN": 0.8, "HSE06": 0.79}, {"r²SCAN": 1.57, "LAK": 1.69, "HSE06": 1.6}, {"member": "cell 2, site 134, O 152 (In2Ga)", "r²SCAN": 1.69, "LAK": 1.85, "HSE06": 1.73}, {"r²SCAN": 2.35, "LAK": 2.47, "HSE06": 2.41}, {"note": "Its form leaves a lasting rearrangement of the film.", "r²SCAN": 0.9, "LAK": 1.07, "HSE06": 0.9}, {"member": "cell 2, site 164, O 107 (InZn)", "note": "Its form leaves a lasting rearrangement of the film.", "r²SCAN": 1.32, "LAK": 1.48, "HSE06": 1.32}, {"member": "cell 2, site 83, O 130 (InZn)", "note": "Its form leaves a lasting rearrangement of the film.", "LAK": 1.12}, {"member": "cell 2, site 89, O 84 (InZn2)", "r²SCAN": 1.57, "LAK": 1.68, "HSE06": 1.58}, {"member": "cell 3, site 109, O 152 (GaZn2)", "note": "Its form lies over another that a wider search found at its site.", "r²SCAN": 1.91, "LAK": 2.05, "HSE06": 1.93}, {"member": "cell 3, site 110, O 118 (InGa)", "note": "Its form leaves a lasting rearrangement of the film.", "r²SCAN": 0.98, "HSE06": 1.01}, {"note": "Its form lies over another that a wider search found at its site.", "LAK": 1.32, "HSE06": 1.18}, {"note": "Its form leaves a lasting rearrangement of the film.", "r²SCAN": 0.71, "LAK": 0.84, "HSE06": 0.71}, {"note": "Its form leaves a lasting rearrangement of the film.", "r²SCAN": 1.8, "LAK": 1.93, "HSE06": 1.81}, {"member": "cell 3, site 145, O 145 (Ga2)", "r²SCAN": 2.29, "LAK": 2.44, "HSE06": 2.34}, {"member": "cell 3, site 151, O 163 (In2Ga)", "r²SCAN": 1.93, "LAK": 2.07, "HSE06": 1.97}, {"member": "cell 3, site 99, O 99 (InZn2)", "r²SCAN": 1.42, "LAK": 1.59, "HSE06": 1.45}, {"member": "cell 4, site 102, O 127 (In2Zn)", "r²SCAN": 1.45, "LAK": 1.53, "HSE06": 1.47}, {"member": "cell 4, site 106, O 129 (InZn2)", "note": "Its form leaves a lasting rearrangement of the film.", "r²SCAN": 1.68, "LAK": 1.79, "HSE06": 1.69}, {"member": "cell 4, site 122, O 89 (InZn2)", "note": "Its form lies over another that a wider search found at its site.", "r²SCAN": 1.92, "LAK": 2.09, "HSE06": 1.93}, {"member": "cell 4, site 122, from a later search, O 89 (InZn2)", "r²SCAN": 2.08, "LAK": 2.24}, {"member": "cell 4, site 130, O 130 (GaZn2)", "note": "Its form leaves a lasting rearrangement of the film.", "r²SCAN": 1.06, "LAK": 1.15}, {"note": "Its form lies over another that a wider search found at its site.", "r²SCAN": 1.45, "LAK": 1.61, "HSE06": 1.46}, {"r²SCAN": 1.3, "LAK": 1.44, "HSE06": 1.31}, {"member": "cell 4, site 73, O 73 (In2Ga)", "r²SCAN": 1.95, "LAK": 2.13}, {"member": "cell 4, site 92, O 87 (In3)", "r²SCAN": 1.85, "LAK": 2.0}, {"member": "cell 5, site 102, O 142 (InGa)", "r²SCAN": 1.51, "LAK": 1.66, "HSE06": 1.54}, {"member": "cell 5, site 152, O 86 (InGaZn)", "note": "Its form lies over another that a wider search found at its site.", "r²SCAN": 1.94, "LAK": 2.06, "HSE06": 1.99}, {"member": "cell 5, site 159, O 78 (GaZn2)", "LAK": 2.2, "HSE06": 2.14}, {"member": "cell 5, site 74, O 74 (InZn2)", "LAK": 1.24, "HSE06": 1.12}, {"member": "cell 5, site 80, O 114 (InGa)", "r²SCAN": 1.45, "LAK": 1.59, "HSE06": 1.49}, {"member": "cell 5, site 89, O 89 (InZn2)", "note": "Its form leaves a lasting rearrangement of the film.", "r²SCAN": 1.47, "LAK": 1.57, "HSE06": 1.5}, {"note": "Its form leaves a lasting rearrangement of the film.", "r²SCAN": 1.11, "LAK": 1.24, "HSE06": 1.11}, {"member": "cell 5, site 96, O 75 (GaZn)", "note": "Its form lies over another that a wider search found at its site.", "r²SCAN": 1.46, "LAK": 1.6, "HSE06": 1.48}, {"note": "Its form leaves a lasting rearrangement of the film.", "r²SCAN": 0.56, "LAK": 0.67, "HSE06": 0.55}, {"note": "Its form leaves a lasting rearrangement of the film.", "r²SCAN": 0.58, "LAK": 0.7, "HSE06": 0.58}, {"member": "cell 6, site 131, O 100 (GaZn2)", "r²SCAN": 1.5, "LAK": 1.62, "HSE06": 1.49}, {"member": "cell 6, site 132, O 75 (GaZn)", "r²SCAN": 1.49, "LAK": 1.63, "HSE06": 1.49}, {"member": "cell 6, site 149, O 159 (GaZn2)", "note": "Its form leaves a lasting rearrangement of the film.", "r²SCAN": 0.76, "LAK": 0.89, "HSE06": 0.72}, {"member": "cell 6, site 161, O 150 (In3)", "r²SCAN": 1.45, "LAK": 1.62, "HSE06": 1.46}, {"member": "cell 6, site 166, O 107 (InGaZn)", "r²SCAN": 1.44, "LAK": 1.56, "HSE06": 1.45}, {"member": "cell 6, site 92, O 84 (InZn2)", "note": "Its form lies over another that a wider search found at its site.", "r²SCAN": 1.25, "LAK": 1.38, "HSE06": 1.27}, {"member": "cell 7, site 105, O 98 (InZn2)", "r²SCAN": 0.75, "LAK": 0.85, "HSE06": 0.73}, {"member": "cell 7, site 114, O 114 (InGaZn)", "note": "Its form leaves a lasting rearrangement of the film.", "r²SCAN": 1.42, "LAK": 1.54, "HSE06": 1.43}, {"member": "cell 7, site 117, O 156 (InZn2)", "r²SCAN": 0.83, "HSE06": 0.83}, {"r²SCAN": 1.64, "LAK": 1.77, "HSE06": 1.65}, {"LAK": 1.63, "HSE06": 1.53}, {"member": "cell 7, site 145, O 157 (InGaZn)", "note": "Its form lies over another that a wider search found at its site.", "r²SCAN": 1.2, "LAK": 1.35, "HSE06": 1.19}, {"note": "Its form leaves a lasting rearrangement of the film.", "r²SCAN": 1.65, "LAK": 1.77, "HSE06": 1.68}, {"note": "Its form leaves a lasting rearrangement of the film. Its form lies over another that a wider search found at its site. Its form relaxes to another structure in HSE06.", "r²SCAN": 1.68, "LAK": 1.78, "HSE06": 1.7}, {"note": "Its form leaves a lasting rearrangement of the film.", "LAK": 1.22, "HSE06": 1.09}, {"member": "cell 8, site 111, O 111 (In2Zn)", "note": "Its form leaves a lasting rearrangement of the film. Its form lies over another that a wider search found at its site.", "r²SCAN": 1.44, "LAK": 1.59, "HSE06": 1.44}, {"member": "cell 8, site 114, O 80 (In2)", "r²SCAN": 0.75, "LAK": 0.87, "HSE06": 0.74}, {"member": "cell 8, site 121, O 121 (GaZn2)", "r²SCAN": 1.51, "LAK": 1.64}, {"note": "Its form lies over another that a wider search found at its site."}, {"member": "cell 8, site 155, O 154 (In2Zn)", "r²SCAN": 1.44, "LAK": 1.54, "HSE06": 1.45}, {"member": "cell 8, site 160, O 103 (InZn2)", "note": "Its form lies over another that a wider search found at its site.", "r²SCAN": 1.15, "LAK": 1.25}, {"member": "cell 8, site 160, from a later search, O 82 (In2)", "note": "Its form leaves a lasting rearrangement of the film.", "LAK": 0.58, "HSE06": 0.42}, {"member": "cell 8, site 93, O 127 (InGa)", "r²SCAN": 1.8, "HSE06": 1.84}]}, {"quantity": "the O 1s shift of the most changed O within 4 Å at charge −1, with the hole, in eV", "methods_and_checks": ["Plane-wave PAW DFT in VASP 6.6.1, with the potentials In_d, Ga_d_GW, Zn, O and H, at 450 eV, in a periodic amorphous cell of about 72 metal atoms, made self-consistent at the one k-point (¼, ¼, ¼). Each run begins with a rough one in PBEsol, which in a charged cell gives a BRMIX warning, as it starts from neutral atoms. Every run is a single point at a structure that r²SCAN relaxed in our DFT code, in a cell that a learned potential had quenched. A defect's structure is a minimum from a search about one site. It needn't be the lowest there, nor its charge the stable one. The cell has one defect for about 100 O, and a uniform background cancels any charge. Its O are matched to the perfect film's by the least movement, which also names any vacant site, and a distance from the defect is from the nearest of that site and its H. r²SCAN and LAK are meta-GGAs, and HSE06 is a screened hybrid. A shift is a core electron's binding energy, as XPS sees it, less its element's mean in the perfect cell. An initial-state shift has no hole, and is that of the depth of r²SCAN's 1s level, for the metals too. A shift with the hole comes from the cost in total energy of taking an electron from one atom's O 1s, In 3d, Ga 2p or Zn 2p shell and out of the cell, while the valence electrons relax, without spin, and the atoms and the other core electrons are held. That cost less the 1s level's depth is set against its mean over eight O, or two atoms of that metal, drawn at random from the perfect cell, and the difference is added to the initial-state shift. A defect's cell is aligned with the perfect one on the levels of the half of the atoms that lie furthest from the defect. The atoms described are any hydroxyl's O, the nearest metal to any H on metal and, where electrons are trapped, the nearby metal or pair of metals whose spheres gain most s electrons in r²SCAN. Beside an H, those must also match the metals that hold the electrons in our DFT code. If that leaves no O or no metal, the most changed one is added, which is that within 4 Å whose 1s level the defect moves most, up or down. In, Ga and Zn count as bonded to O within 2.65, 2.35 and 2.5 Å, and to H within 2.45, 2.2 and 2.25, and H to O within 1.3. An initial-state shift can have the wrong sign beside a defect: in our first 450 or so defects, r²SCAN's hole added 0.4 to 1.0 eV at a hydroxyl, and took 0.3 to 1.0 eV from a metal with trapped electrons, 0.2 ± 0.1 from a hydride's metal and 0.1 ± 0.2 from an O beside a vacancy. Beside a charged defect that was alone, with no free carriers, the shifts would be roughly 0.2 eV higher for each positive charge and lower for each negative one, which can be 100% of them, and that isn't added. The few drawn atoms leave the zero of the shifts with a hole unsure by about 0.04 eV, or 8% of a shift of 0.5 eV. In five defects' cells, a cutoff of 600 eV or four k-points moved r²SCAN's shifts by at most 0.01 eV, or 2% of their mean size. Between gases, such shifts were within about 5% of those of PySCF with all electrons, though each metal had only two or three gases. No larger cell was tried, and no second code has repeated a film. Against hydroxyls' measured O 1s shifts in eight crystalline hydroxides and oxyhydroxides, r²SCAN's were 14% (0.16 eV) off on average, mostly too small, which passes our bar of 25%. LAK's and HSE06's were 12% off. In amorphous InGaZnO₄, ZnGa₂O₄ and ZnAl₂O₄, seven separations of O 1s from a metal's line, less the same in that metal's own oxide, were 92% (0.23 eV) off in r²SCAN, which misses that bar, though the sources themselves scatter by 0.1 to 0.3 eV. The shifts of metal–metal bonds in GaSe and InSe had the right sign and were 33% too small, but are too few for a test. No shift at a vacancy or a hydride was checked."], "members": [{"note": "Its form lies over another that a wider search found at its site. Its form is of a sort that usually isn't the lowest at this charge.", "r²SCAN": -0.06, "LAK": -0.05, "HSE06": -0.04}, {"member": "cell 1, site 157, O 95 (InGaZn2)", "note": "Its form is of a sort that usually isn't the lowest at this charge.", "HSE06": 0.3}, {"note": "Its form is of a sort that usually isn't the lowest at this charge.", "LAK": -0.47, "HSE06": -0.46}, {"member": "cell 1, site 77, O 121 (Ga2Zn)", "note": "Its form is of a sort that usually isn't the lowest at this charge."}, {"member": "cell 1, site 94, O 135 (InGa2)", "note": "Its form leaves a lasting rearrangement of the film. Its form is of a sort that usually isn't the lowest at this charge.", "LAK": 0.2}, {"member": "cell 1, site 97, O 90 (InGaZn2)", "note": "Its form leaves a lasting rearrangement of the film. Its form is of a sort that usually isn't the lowest at this charge.", "r²SCAN": -0.09, "LAK": -0.12, "HSE06": -0.09}, {"note": "Its form is of a sort that usually isn't the lowest at this charge. Its form relaxes to another structure in HSE06."}, {"member": "cell 2, site 100, O 165 (In3)", "note": "Its form is of a sort that usually isn't the lowest at this charge.", "r²SCAN": -0.55, "LAK": -0.56, "HSE06": -0.56}, {"member": "cell 2, site 132, O 156 (In2Ga)", "note": "Its form is of a sort that usually isn't the lowest at this charge.", "r²SCAN": -0.8, "LAK": -0.8, "HSE06": -0.81}, {"member": "cell 2, site 134, O 91 (In2Ga2)", "note": "Its form is of a sort that usually isn't the lowest at this charge.", "r²SCAN": -0.12}, {"note": "Its form is of a sort that usually isn't the lowest at this charge. Its form relaxes to another structure in HSE06.", "r²SCAN": -0.01, "LAK": -0.02, "HSE06": 0.0}, {"member": "cell 2, site 148, O 115 (InGaZn2)", "note": "Its form leaves a lasting rearrangement of the film. Its form is of a sort that usually isn't the lowest at this charge.", "r²SCAN": 0.81, "LAK": 0.84, "HSE06": 0.85}, {"member": "cell 2, site 164, O 80 (GaZn2)", "note": "Its form leaves a lasting rearrangement of the film. Its form is of a sort that usually isn't the lowest at this charge.", "r²SCAN": -0.12, "HSE06": -0.17}, {"member": "cell 2, site 83, O 109 (Zn4)", "note": "Its form leaves a lasting rearrangement of the film. Its form is of a sort that usually isn't the lowest at this charge.", "r²SCAN": -0.64, "LAK": -0.71, "HSE06": -0.73}, {"member": "cell 2, site 89, O 103 (InGa2)", "note": "Its form leaves a lasting rearrangement of the film. Its form lies over another that a wider search found at its site. Its form is of a sort that usually isn't the lowest at this charge.", "r²SCAN": 0.68, "LAK": 0.72, "HSE06": 0.7}, {"member": "cell 2, site 89, from a later search, O 84 (Ga2Zn)", "note": "Its form is of a sort that usually isn't the lowest at this charge.", "r²SCAN": -0.37}, {"member": "cell 3, site 109, O 73 (In2GaZn)", "note": "Its form is of a sort that usually isn't the lowest at this charge.", "r²SCAN": -0.76, "LAK": -0.77, "HSE06": -0.79}, {"member": "cell 3, site 110, O 87 (In2Ga)", "note": "Its form is of a sort that usually isn't the lowest at this charge.", "r²SCAN": -0.62, "LAK": -0.6, "HSE06": -0.64}, {"note": "Its form leaves a lasting rearrangement of the film. Its form is of a sort that usually isn't the lowest at this charge."}, {"note": "Its form is of a sort that usually isn't the lowest at this charge.", "r²SCAN": -0.75, "LAK": -0.78, "HSE06": -0.81}, {"member": "cell 3, site 145, O 80 (InZn2)", "note": "Its form is of a sort that usually isn't the lowest at this charge. Its form relaxes to another structure in HSE06.", "r²SCAN": -0.81, "LAK": -0.84, "HSE06": -0.87}, {"member": "cell 3, site 151, O 131 (InGa2)", "note": "Its form leaves a lasting rearrangement of the film. Its form is of a sort that usually isn't the lowest at this charge.", "LAK": 0.46}, {"note": "Its form leaves a lasting rearrangement of the film. Its form is of a sort that usually isn't the lowest at this charge.", "r²SCAN": -0.17, "HSE06": -0.2}, {"note": "Its form is of a sort that usually isn't the lowest at this charge.", "r²SCAN": 0.21, "LAK": 0.17, "HSE06": 0.2}, {"member": "cell 4, site 102, O 81 (GaZn3)", "note": "Its form lies over another that a wider search found at its site. Its form is of a sort that usually isn't the lowest at this charge.", "LAK": -0.55, "HSE06": -0.59}, {"member": "cell 4, site 106, O 106 (InGaZn2)", "note": "Its form lies over another that a wider search found at its site. Its form is of a sort that usually isn't the lowest at this charge.", "HSE06": -0.3}, {"member": "cell 4, site 106, from a later search, O 165 (InGa2)", "note": "Its form leaves a lasting rearrangement of the film. Its form is of a sort that usually isn't the lowest at this charge."}, {"member": "cell 4, site 122, O 76 (InGaZn2)", "note": "Its form is of a sort that usually isn't the lowest at this charge."}, {"member": "cell 4, site 130, O 85 (Ga2Zn)", "note": "Its form is of a sort that usually isn't the lowest at this charge.", "r²SCAN": -0.08, "LAK": -0.08, "HSE06": -0.09}, {"note": "Its form is of a sort that usually isn't the lowest at this charge.", "r²SCAN": -1.01, "LAK": -1.0, "HSE06": -1.06}, {"note": "Its form leaves a lasting rearrangement of the film. Its form lies over another that a wider search found at its site. Its form is of a sort that usually isn't the lowest at this charge.", "r²SCAN": -0.1, "LAK": -0.09}, {"note": "Its form leaves a lasting rearrangement of the film. Its form is of a sort that usually isn't the lowest at this charge.", "LAK": -0.12}, {"member": "cell 4, site 73, O 80 (InZn2)", "note": "Its form is of a sort that usually isn't the lowest at this charge.", "r²SCAN": -0.8, "LAK": -0.87, "HSE06": -0.83}, {"member": "cell 4, site 92, O 143 (InGaZn2)", "note": "Its form is of a sort that usually isn't the lowest at this charge."}, {"note": "Its form leaves a lasting rearrangement of the film. Its form is of a sort that usually isn't the lowest at this charge.", "r²SCAN": 0.22}, {"member": "cell 5, site 152, O 146 (In2Ga2)", "note": "Its form is of a sort that usually isn't the lowest at this charge.", "r²SCAN": 0.72, "LAK": 0.75, "HSE06": 0.77}, {"member": "cell 5, site 159, O 109 (In2Ga)", "note": "Its form is of a sort that usually isn't the lowest at this charge.", "r²SCAN": -0.27, "LAK": -0.27}, {"member": "cell 5, site 74, O 91 (InGaZn2)", "note": "Its form is of a sort that usually isn't the lowest at this charge.", "LAK": -0.57, "HSE06": -0.55}, {"member": "cell 5, site 80, O 138 (In2Zn2)", "note": "Its form is of a sort that usually isn't the lowest at this charge.", "r²SCAN": -0.89}, {"member": "cell 5, site 89, O 89 (InZn3)", "note": "Its form leaves a lasting rearrangement of the film. Its form is of a sort that usually isn't the lowest at this charge.", "r²SCAN": -0.9, "HSE06": -0.95}, {"member": "cell 5, site 92, O 76 (Ga3)", "note": "Its form is of a sort that usually isn't the lowest at this charge.", "LAK": -0.21}, {"member": "cell 5, site 96, O 107 (InGaZn2)", "note": "Its form is of a sort that usually isn't the lowest at this charge.", "r²SCAN": 0.04, "LAK": 0.01, "HSE06": 0.03}, {"note": "Its form leaves a lasting rearrangement of the film. Its form is of a sort that usually isn't the lowest at this charge.", "r²SCAN": -0.58, "LAK": -0.63, "HSE06": -0.61}, {"member": "cell 6, site 131, O 139 (In3)", "note": "Its form is of a sort that usually isn't the lowest at this charge.", "r²SCAN": -0.89, "LAK": -0.9}, {"member": "cell 6, site 132, O 133 (In2Zn)", "note": "Its form is of a sort that usually isn't the lowest at this charge.", "r²SCAN": -0.95, "LAK": -0.95}, {"member": "cell 6, site 149, O 88 (In3Zn)", "note": "Its form is of a sort that usually isn't the lowest at this charge.", "r²SCAN": -0.68}, {"note": "Its form is of a sort that usually isn't the lowest at this charge.", "r²SCAN": -0.6, "LAK": -0.61}, {"member": "cell 6, site 166, O 115 (In2GaZn)", "note": "Its form is of a sort that usually isn't the lowest at this charge.", "LAK": -0.46, "HSE06": -0.47}, {"member": "cell 6, site 73, O 164 (InGaZn2)", "note": "Its form is of a sort that usually isn't the lowest at this charge.", "LAK": -0.57, "HSE06": -0.57}, {"member": "cell 6, site 92, O 92 (In2GaZn)", "note": "Its form is of a sort that usually isn't the lowest at this charge.", "r²SCAN": -0.12, "HSE06": -0.12}, {"member": "cell 7, site 105, O 150 (InGaZn2)", "note": "Its form leaves a lasting rearrangement of the film. Its form is of a sort that usually isn't the lowest at this charge.", "r²SCAN": 0.21, "LAK": 0.22, "HSE06": 0.21}, {"note": "Its form is of a sort that usually isn't the lowest at this charge."}, {"member": "cell 7, site 117, O 135 (In2GaZn)", "note": "Its form is of a sort that usually isn't the lowest at this charge.", "HSE06": -0.37}, {"member": "cell 7, site 124, O 116 (InGaZn)", "note": "Its form leaves a lasting rearrangement of the film. Its form is of a sort that usually isn't the lowest at this charge.", "r²SCAN": -0.9, "LAK": -0.89, "HSE06": -0.93}, {"note": "Its form is of a sort that usually isn't the lowest at this charge.", "r²SCAN": -0.55, "LAK": -0.57, "HSE06": -0.55}, {"note": "Its form is of a sort that usually isn't the lowest at this charge.", "r²SCAN": -0.54, "LAK": -0.56, "HSE06": -0.59}, {"member": "cell 7, site 145, O 108 (InGaZn2)", "note": "Its form is of a sort that usually isn't the lowest at this charge.", "HSE06": -0.35}, {"member": "cell 7, site 153, O 80 (InGaZn2)", "note": "Its form is of a sort that usually isn't the lowest at this charge.", "r²SCAN": -0.04, "LAK": -0.08, "HSE06": -0.05}, {"note": "Its form is of a sort that usually isn't the lowest at this charge.", "r²SCAN": -0.87, "LAK": -0.85, "HSE06": -0.9}, {"member": "cell 8, site 111, O 110 (In3)", "note": "Its form is of a sort that usually isn't the lowest at this charge.", "r²SCAN": -1.22, "LAK": -1.22, "HSE06": -1.24}, {"member": "cell 8, site 114, O 150 (InGaZn2)", "note": "Its form leaves a lasting rearrangement of the film. Its form is of a sort that usually isn't the lowest at this charge.", "r²SCAN": -0.57, "LAK": -0.6, "HSE06": -0.61}, {"member": "cell 8, site 121, O 76 (In3Ga)", "note": "Its form leaves a lasting rearrangement of the film. Its form is of a sort that usually isn't the lowest at this charge.", "r²SCAN": -0.05, "LAK": -0.03, "HSE06": -0.03}, {"note": "Its form leaves a lasting rearrangement of the film. Its form is of a sort that usually isn't the lowest at this charge.", "r²SCAN": -0.4}, {"member": "cell 8, site 155, O 90 (In4)", "note": "Its form leaves a lasting rearrangement of the film. Its form is of a sort that usually isn't the lowest at this charge.", "r²SCAN": -0.55, "LAK": -0.56, "HSE06": -0.55}, {"member": "cell 8, site 160, O 85 (GaZn2)", "note": "Its form leaves a lasting rearrangement of the film. Its form is of a sort that usually isn't the lowest at this charge.", "r²SCAN": -0.3, "HSE06": -0.36}, {"member": "cell 8, site 93, O 72 (In2Ga)", "note": "Its form is of a sort that usually isn't the lowest at this charge.", "r²SCAN": -0.54, "HSE06": -0.55}]}, {"quantity": "the Ga 2p shift of a metal with a share of the trapped electrons at charge −1 (with two electrons trapped on metals), with the hole, in eV", "methods_and_checks": ["Plane-wave PAW DFT in VASP 6.6.1, with the potentials In_d, Ga_d_GW, Zn, O and H, at 450 eV, in a periodic amorphous cell of about 72 metal atoms, made self-consistent at the one k-point (¼, ¼, ¼). Each run begins with a rough one in PBEsol, which in a charged cell gives a BRMIX warning, as it starts from neutral atoms. Every run is a single point at a structure that r²SCAN relaxed in our DFT code, in a cell that a learned potential had quenched. A defect's structure is a minimum from a search about one site. It needn't be the lowest there, nor its charge the stable one. The cell has one defect for about 100 O, and a uniform background cancels any charge. Its O are matched to the perfect film's by the least movement, which also names any vacant site, and a distance from the defect is from the nearest of that site and its H. r²SCAN and LAK are meta-GGAs, and HSE06 is a screened hybrid. A shift is a core electron's binding energy, as XPS sees it, less its element's mean in the perfect cell. An initial-state shift has no hole, and is that of the depth of r²SCAN's 1s level, for the metals too. A shift with the hole comes from the cost in total energy of taking an electron from one atom's O 1s, In 3d, Ga 2p or Zn 2p shell and out of the cell, while the valence electrons relax, without spin, and the atoms and the other core electrons are held. That cost less the 1s level's depth is set against its mean over eight O, or two atoms of that metal, drawn at random from the perfect cell, and the difference is added to the initial-state shift. A defect's cell is aligned with the perfect one on the levels of the half of the atoms that lie furthest from the defect. The atoms described are any hydroxyl's O, the nearest metal to any H on metal and, where electrons are trapped, the nearby metal or pair of metals whose spheres gain most s electrons in r²SCAN. Beside an H, those must also match the metals that hold the electrons in our DFT code. If that leaves no O or no metal, the most changed one is added, which is that within 4 Å whose 1s level the defect moves most, up or down. In, Ga and Zn count as bonded to O within 2.65, 2.35 and 2.5 Å, and to H within 2.45, 2.2 and 2.25, and H to O within 1.3. An initial-state shift can have the wrong sign beside a defect: in our first 450 or so defects, r²SCAN's hole added 0.4 to 1.0 eV at a hydroxyl, and took 0.3 to 1.0 eV from a metal with trapped electrons, 0.2 ± 0.1 from a hydride's metal and 0.1 ± 0.2 from an O beside a vacancy. Beside a charged defect that was alone, with no free carriers, the shifts would be roughly 0.2 eV higher for each positive charge and lower for each negative one, which can be 100% of them, and that isn't added. The few drawn atoms leave the zero of the shifts with a hole unsure by about 0.04 eV, or 8% of a shift of 0.5 eV. In five defects' cells, a cutoff of 600 eV or four k-points moved r²SCAN's shifts by at most 0.01 eV, or 2% of their mean size. Between gases, such shifts were within about 5% of those of PySCF with all electrons, though each metal had only two or three gases. No larger cell was tried, and no second code has repeated a film. Against hydroxyls' measured O 1s shifts in eight crystalline hydroxides and oxyhydroxides, r²SCAN's were 14% (0.16 eV) off on average, mostly too small, which passes our bar of 25%. LAK's and HSE06's were 12% off. In amorphous InGaZnO₄, ZnGa₂O₄ and ZnAl₂O₄, seven separations of O 1s from a metal's line, less the same in that metal's own oxide, were 92% (0.23 eV) off in r²SCAN, which misses that bar, though the sources themselves scatter by 0.1 to 0.3 eV. The shifts of metal–metal bonds in GaSe and InSe had the right sign and were 33% too small, but are too few for a test. No shift at a vacancy or a hydride was checked."], "members": [{"member": "cell 1, site 157, Ga 44 (3 O)", "note": "Its form lies over another that a wider search found at its site. Its form is of a sort that in HSE06 is almost never as stable as charge +1, except in Ga-rich films with no In.", "r²SCAN": -0.58, "LAK": -0.62}, {"member": "cell 3, site 109, Ga 37 (3 O)", "note": "Its form is of a sort that in HSE06 is almost never as stable as charge +1, except in Ga-rich films with no In.", "r²SCAN": -0.46, "LAK": -0.55, "HSE06": -0.5}, {"member": "cell 3, site 110, Ga 33 (3 O)", "note": "Its form leaves a lasting rearrangement of the film. Its form is of a sort that in HSE06 is almost never as stable as charge +1, except in Ga-rich films with no In.", "LAK": -0.2, "HSE06": -0.17}, {"member": "cell 3, site 145, Ga 45 (3 O)", "note": "Its form is of a sort that in HSE06 is almost never as stable as charge +1, except in Ga-rich films with no In.", "r²SCAN": -0.6, "LAK": -0.62}, {"member": "cell 3, site 151, Ga 45 (3 O)", "note": "Its form is of a sort that in HSE06 is almost never as stable as charge +1, except in Ga-rich films with no In.", "HSE06": -0.17}, {"member": "cell 3, site 99, Ga 36 (3 O)", "note": "Its form leaves a lasting rearrangement of the film. Its form lies over another that a wider search found at its site. Its form is of a sort that in HSE06 is almost never as stable as charge +1, except in Ga-rich films with no In.", "r²SCAN": -0.73, "LAK": -0.76, "HSE06": -0.8}, {"member": "cell 4, site 130, Ga 32 (3 O)", "note": "Its form is shallow in r²SCAN, and may ionise in a larger cell. Its form is of a sort that in HSE06 is almost never as stable as charge +1, except in Ga-rich films with no In.", "r²SCAN": -0.73, "LAK": -0.78, "HSE06": -0.8}, {"member": "cell 5, site 152, Ga 39 (3 O)", "note": "Its form is shallow in r²SCAN, and may ionise in a larger cell. Its form leaves a lasting rearrangement of the film. Its form is of a sort that in HSE06 is almost never as stable as charge +1, except in Ga-rich films with no In.", "r²SCAN": -0.68, "LAK": -0.75, "HSE06": -0.75}, {"member": "cell 5, site 74, Ga 45 (3 O)", "note": "Its form is shallow in r²SCAN, and may ionise in a larger cell. Its form is of a sort that in HSE06 is almost never as stable as charge +1, except in Ga-rich films with no In.", "HSE06": -1.12}, {"member": "cell 5, site 92, Ga 39 (3 O)", "note": "Its form leaves a lasting rearrangement of the film. Its form lies over another that a wider search found at its site. Its form is of a sort that in HSE06 is almost never as stable as charge +1, except in Ga-rich films with no In.", "LAK": -0.6, "HSE06": -0.58}, {"note": "Its form is of a sort that in HSE06 is almost never as stable as charge +1, except in Ga-rich films with no In."}, {"member": "cell 6, site 131, Ga 47 (4 O)", "note": "Its form leaves a lasting rearrangement of the film. Its form is of a sort that in HSE06 is almost never as stable as charge +1, except in Ga-rich films with no In.", "r²SCAN": -0.58, "LAK": -0.61, "HSE06": -0.67}, {"member": "cell 6, site 132, Ga 45 (3 O)", "note": "Its form is of a sort that in HSE06 is almost never as stable as charge +1, except in Ga-rich films with no In.", "r²SCAN": -0.35}, {"member": "cell 6, site 73, Ga 41 (3 O)", "note": "Its form is of a sort that in HSE06 is almost never as stable as charge +1, except in Ga-rich films with no In.", "r²SCAN": -0.5, "LAK": -0.56, "HSE06": -0.54}, {"member": "cell 7, site 114, Ga 47 (3 O)", "note": "Its form is shallow in r²SCAN, and may ionise in a larger cell. Its form leaves a lasting rearrangement of the film. Its form lies over another that a wider search found at its site. Its form is of a sort that in HSE06 is almost never as stable as charge +1, except in Ga-rich films with no In.", "r²SCAN": -0.93, "LAK": -1.0}, {"member": "cell 8, site 114, Ga 28 (4 O)", "note": "Its form is shallow in r²SCAN, and may ionise in a larger cell. Its form leaves a lasting rearrangement of the film. Its form is of a sort that in HSE06 is almost never as stable as charge +1, except in Ga-rich films with no In.", "r²SCAN": -0.49, "HSE06": -0.6}, {"member": "cell 8, site 160, Ga 25 (3 O)", "note": "Its form leaves a lasting rearrangement of the film. Its form is of a sort that in HSE06 is almost never as stable as charge +1, except in Ga-rich films with no In.", "HSE06": -0.21}, {"member": "cell 8, site 93, Ga 45 (3 O)", "note": "Its form leaves a lasting rearrangement of the film. Its form lies over another that a wider search found at its site. Its form is of a sort that in HSE06 is almost never as stable as charge +1, except in Ga-rich films with no In.", "r²SCAN": -0.54, "LAK": -0.6}]}, {"quantity": "the Zn 2p shift of the nearest metal to an H on metal at charge −1, with the hole, in eV", "methods_and_checks": ["Plane-wave PAW DFT in VASP 6.6.1, with the potentials In_d, Ga_d_GW, Zn, O and H, at 450 eV, in a periodic amorphous cell of about 72 metal atoms, made self-consistent at the one k-point (¼, ¼, ¼). Each run begins with a rough one in PBEsol, which in a charged cell gives a BRMIX warning, as it starts from neutral atoms. Every run is a single point at a structure that r²SCAN relaxed in our DFT code, in a cell that a learned potential had quenched. A defect's structure is a minimum from a search about one site. It needn't be the lowest there, nor its charge the stable one. The cell has one defect for about 100 O, and a uniform background cancels any charge. Its O are matched to the perfect film's by the least movement, which also names any vacant site, and a distance from the defect is from the nearest of that site and its H. r²SCAN and LAK are meta-GGAs, and HSE06 is a screened hybrid. A shift is a core electron's binding energy, as XPS sees it, less its element's mean in the perfect cell. An initial-state shift has no hole, and is that of the depth of r²SCAN's 1s level, for the metals too. A shift with the hole comes from the cost in total energy of taking an electron from one atom's O 1s, In 3d, Ga 2p or Zn 2p shell and out of the cell, while the valence electrons relax, without spin, and the atoms and the other core electrons are held. That cost less the 1s level's depth is set against its mean over eight O, or two atoms of that metal, drawn at random from the perfect cell, and the difference is added to the initial-state shift. A defect's cell is aligned with the perfect one on the levels of the half of the atoms that lie furthest from the defect. The atoms described are any hydroxyl's O, the nearest metal to any H on metal and, where electrons are trapped, the nearby metal or pair of metals whose spheres gain most s electrons in r²SCAN. Beside an H, those must also match the metals that hold the electrons in our DFT code. If that leaves no O or no metal, the most changed one is added, which is that within 4 Å whose 1s level the defect moves most, up or down. In, Ga and Zn count as bonded to O within 2.65, 2.35 and 2.5 Å, and to H within 2.45, 2.2 and 2.25, and H to O within 1.3. An initial-state shift can have the wrong sign beside a defect: in our first 450 or so defects, r²SCAN's hole added 0.4 to 1.0 eV at a hydroxyl, and took 0.3 to 1.0 eV from a metal with trapped electrons, 0.2 ± 0.1 from a hydride's metal and 0.1 ± 0.2 from an O beside a vacancy. Beside a charged defect that was alone, with no free carriers, the shifts would be roughly 0.2 eV higher for each positive charge and lower for each negative one, which can be 100% of them, and that isn't added. The few drawn atoms leave the zero of the shifts with a hole unsure by about 0.04 eV, or 8% of a shift of 0.5 eV. In five defects' cells, a cutoff of 600 eV or four k-points moved r²SCAN's shifts by at most 0.01 eV, or 2% of their mean size. Between gases, such shifts were within about 5% of those of PySCF with all electrons, though each metal had only two or three gases. No larger cell was tried, and no second code has repeated a film. Against hydroxyls' measured O 1s shifts in eight crystalline hydroxides and oxyhydroxides, r²SCAN's were 14% (0.16 eV) off on average, mostly too small, which passes our bar of 25%. LAK's and HSE06's were 12% off. In amorphous InGaZnO₄, ZnGa₂O₄ and ZnAl₂O₄, seven separations of O 1s from a metal's line, less the same in that metal's own oxide, were 92% (0.23 eV) off in r²SCAN, which misses that bar, though the sources themselves scatter by 0.1 to 0.3 eV. The shifts of metal–metal bonds in GaSe and InSe had the right sign and were 33% too small, but are too few for a test. No shift at a vacancy or a hydride was checked."], "members": [{"member": "cell 1, site 157, Zn 64 (3 O and 1 H)", "note": "Its form is of a sort that usually isn't the lowest at this charge.", "LAK": -0.3, "HSE06": -0.3}, {"note": "Its form is of a sort that usually isn't the lowest at this charge.", "r²SCAN": 0.3, "LAK": 0.3}, {"member": "cell 1, site 97, Zn 66 (3 O and 1 H)", "note": "Its form leaves a lasting rearrangement of the film. Its form is of a sort that usually isn't the lowest at this charge.", "LAK": 0.5, "HSE06": 0.49}, {"member": "cell 2, site 132, Zn 65 (3 O and 1 H)", "note": "Its form is of a sort that usually isn't the lowest at this charge.", "r²SCAN": 0.08, "LAK": 0.06, "HSE06": 0.07}, {"member": "cell 2, site 148, Zn 50 (3 O and 1 H)", "note": "Its form leaves a lasting rearrangement of the film. Its form is of a sort that usually isn't the lowest at this charge.", "r²SCAN": 0.17, "LAK": 0.17}, {"member": "cell 2, site 83, Zn 63 (3 O and 1 H)", "note": "Its form leaves a lasting rearrangement of the film. Its form is of a sort that usually isn't the lowest at this charge.", "r²SCAN": -0.02, "LAK": -0.05, "HSE06": -0.05}, {"member": "cell 2, site 89, from a later search, Zn 62 (3 O and 1 H)", "note": "Its form is of a sort that usually isn't the lowest at this charge.", "r²SCAN": -0.03, "LAK": -0.05, "HSE06": -0.05}, {"member": "cell 3, site 109, Zn 50 (4 O and 1 H)", "note": "Its form is of a sort that usually isn't the lowest at this charge.", "r²SCAN": -0.56, "LAK": -0.54, "HSE06": -0.62}, {"note": "Its form is of a sort that usually isn't the lowest at this charge.", "r²SCAN": -0.49, "HSE06": -0.54}, {"member": "cell 3, site 151, Zn 66 (3 O and 1 H)", "note": "Its form leaves a lasting rearrangement of the film. Its form is of a sort that usually isn't the lowest at this charge."}, {"member": "cell 3, site 99, Zn 54 (4 O and 1 H)", "note": "Its form is of a sort that usually isn't the lowest at this charge."}, {"member": "cell 4, site 102, Zn 52 (3 O and 1 H)", "note": "Its form lies over another that a wider search found at its site. Its form is of a sort that usually isn't the lowest at this charge.", "r²SCAN": -0.01, "LAK": -0.04, "HSE06": -0.04}, {"member": "cell 4, site 106, Zn 63 (3 O and 1 H)", "note": "Its form lies over another that a wider search found at its site. Its form is of a sort that usually isn't the lowest at this charge.", "r²SCAN": -0.02, "LAK": -0.05, "HSE06": 0.0}, {"member": "cell 4, site 130, Zn 59 (3 O and 1 H)", "note": "Its form is of a sort that usually isn't the lowest at this charge.", "r²SCAN": -0.01, "LAK": -0.06, "HSE06": -0.03}, {"member": "cell 4, site 92, Zn 51 (3 O and 1 H)", "note": "Its form is of a sort that usually isn't the lowest at this charge.", "r²SCAN": 0.07, "LAK": 0.05, "HSE06": 0.06}, {"member": "cell 5, site 152, Zn 71 (4 O and 1 H)", "note": "Its form is of a sort that usually isn't the lowest at this charge.", "r²SCAN": 0.03, "LAK": 0.01, "HSE06": 0.04}, {"member": "cell 5, site 89, Zn 56 (4 O and 1 H)", "note": "Its form leaves a lasting rearrangement of the film. Its form is of a sort that usually isn't the lowest at this charge.", "HSE06": 0.1}, {"member": "cell 5, site 96, Zn 51 (4 O and 1 H)", "note": "Its form is of a sort that usually isn't the lowest at this charge.", "r²SCAN": -0.27, "HSE06": -0.27}, {"note": "Its form leaves a lasting rearrangement of the film. Its form is of a sort that usually isn't the lowest at this charge.", "LAK": -0.54, "HSE06": -0.49}, {"member": "cell 6, site 131, Zn 59 (4 O and 1 H)", "note": "Its form is of a sort that usually isn't the lowest at this charge.", "r²SCAN": -0.1, "LAK": -0.09, "HSE06": -0.09}, {"member": "cell 6, site 132, Zn 70 (4 O and 1 H)", "note": "Its form is of a sort that usually isn't the lowest at this charge.", "LAK": 0.12, "HSE06": 0.12}, {"member": "cell 6, site 73, Zn 58 (4 O and 1 H)", "note": "Its form is of a sort that usually isn't the lowest at this charge."}, {"member": "cell 6, site 92, Zn 60 (4 O and 1 H)", "note": "Its form is of a sort that usually isn't the lowest at this charge."}, {"member": "cell 7, site 117, Zn 69 (3 O and 1 H)", "note": "Its form is of a sort that usually isn't the lowest at this charge."}, {"note": "Its form is of a sort that usually isn't the lowest at this charge.", "r²SCAN": 0.07, "LAK": 0.08, "HSE06": 0.04}, {"member": "cell 7, site 145, Zn 58 (3 O and 1 H)", "note": "Its form is of a sort that usually isn't the lowest at this charge.", "r²SCAN": -0.17, "LAK": -0.21, "HSE06": -0.2}, {"member": "cell 7, site 153, Zn 70 (3 O and 1 H)", "note": "Its form is of a sort that usually isn't the lowest at this charge.", "r²SCAN": -0.01, "LAK": -0.05, "HSE06": -0.02}, {"member": "cell 8, site 111, Zn 62 (3 O and 1 H)", "note": "Its form is of a sort that usually isn't the lowest at this charge."}, {"note": "Its form leaves a lasting rearrangement of the film. Its form is of a sort that usually isn't the lowest at this charge."}, {"member": "cell 8, site 155, Zn 65 (4 O and 1 H)", "note": "Its form leaves a lasting rearrangement of the film. Its form is of a sort that usually isn't the lowest at this charge.", "r²SCAN": -0.07, "LAK": -0.08, "HSE06": -0.09}, {"member": "cell 8, site 160, Zn 57 (3 O and 1 H)", "note": "Its form leaves a lasting rearrangement of the film. Its form is of a sort that usually isn't the lowest at this charge.", "r²SCAN": -0.27, "HSE06": -0.28}]}, {"quantity": "the Zn 2p shift of the most changed metal within 4 Å at charge +1, with the hole, in eV", "methods_and_checks": ["Plane-wave PAW DFT in VASP 6.6.1, with the potentials In_d, Ga_d_GW, Zn, O and H, at 450 eV, in a periodic amorphous cell of about 72 metal atoms, made self-consistent at the one k-point (¼, ¼, ¼). Each run begins with a rough one in PBEsol, which in a charged cell gives a BRMIX warning, as it starts from neutral atoms. Every run is a single point at a structure that r²SCAN relaxed in our DFT code, in a cell that a learned potential had quenched. A defect's structure is a minimum from a search about one site. It needn't be the lowest there, nor its charge the stable one. The cell has one defect for about 100 O, and a uniform background cancels any charge. Its O are matched to the perfect film's by the least movement, which also names any vacant site, and a distance from the defect is from the nearest of that site and its H. r²SCAN and LAK are meta-GGAs, and HSE06 is a screened hybrid. A shift is a core electron's binding energy, as XPS sees it, less its element's mean in the perfect cell. An initial-state shift has no hole, and is that of the depth of r²SCAN's 1s level, for the metals too. A shift with the hole comes from the cost in total energy of taking an electron from one atom's O 1s, In 3d, Ga 2p or Zn 2p shell and out of the cell, while the valence electrons relax, without spin, and the atoms and the other core electrons are held. That cost less the 1s level's depth is set against its mean over eight O, or two atoms of that metal, drawn at random from the perfect cell, and the difference is added to the initial-state shift. A defect's cell is aligned with the perfect one on the levels of the half of the atoms that lie furthest from the defect. The atoms described are any hydroxyl's O, the nearest metal to any H on metal and, where electrons are trapped, the nearby metal or pair of metals whose spheres gain most s electrons in r²SCAN. Beside an H, those must also match the metals that hold the electrons in our DFT code. If that leaves no O or no metal, the most changed one is added, which is that within 4 Å whose 1s level the defect moves most, up or down. In, Ga and Zn count as bonded to O within 2.65, 2.35 and 2.5 Å, and to H within 2.45, 2.2 and 2.25, and H to O within 1.3. An initial-state shift can have the wrong sign beside a defect: in our first 450 or so defects, r²SCAN's hole added 0.4 to 1.0 eV at a hydroxyl, and took 0.3 to 1.0 eV from a metal with trapped electrons, 0.2 ± 0.1 from a hydride's metal and 0.1 ± 0.2 from an O beside a vacancy. Beside a charged defect that was alone, with no free carriers, the shifts would be roughly 0.2 eV higher for each positive charge and lower for each negative one, which can be 100% of them, and that isn't added. The few drawn atoms leave the zero of the shifts with a hole unsure by about 0.04 eV, or 8% of a shift of 0.5 eV. In five defects' cells, a cutoff of 600 eV or four k-points moved r²SCAN's shifts by at most 0.01 eV, or 2% of their mean size. Between gases, such shifts were within about 5% of those of PySCF with all electrons, though each metal had only two or three gases. No larger cell was tried, and no second code has repeated a film. Against hydroxyls' measured O 1s shifts in eight crystalline hydroxides and oxyhydroxides, r²SCAN's were 14% (0.16 eV) off on average, mostly too small, which passes our bar of 25%. LAK's and HSE06's were 12% off. In amorphous InGaZnO₄, ZnGa₂O₄ and ZnAl₂O₄, seven separations of O 1s from a metal's line, less the same in that metal's own oxide, were 92% (0.23 eV) off in r²SCAN, which misses that bar, though the sources themselves scatter by 0.1 to 0.3 eV. The shifts of metal–metal bonds in GaSe and InSe had the right sign and were 33% too small, but are too few for a test. No shift at a vacancy or a hydride was checked."], "members": [{"member": "cell 1, site 157, Zn 65 (4 O)", "r²SCAN": 0.21, "HSE06": 0.2}, {"member": "cell 1, site 81, Zn 67 (4 O)", "note": "Its form lies over another that a wider search found at its site."}, {"member": "cell 1, site 98, Zn 69 (4 O)", "r²SCAN": 0.17}, {"member": "cell 2, site 100, Zn 68 (4 O)", "note": "Its form leaves a lasting rearrangement of the film.", "r²SCAN": 0.05, "LAK": 0.05, "HSE06": 0.04}, {"member": "cell 3, site 99, Zn 53 (4 O)", "r²SCAN": 0.04, "LAK": 0.06, "HSE06": 0.05}, {"member": "cell 4, site 106, Zn 71 (4 O)", "note": "Its form leaves a lasting rearrangement of the film.", "HSE06": -0.46}, {"member": "cell 4, site 122, Zn 69 (4 O)", "note": "Its form lies over another that a wider search found at its site.", "r²SCAN": 0.67, "LAK": 0.7, "HSE06": 0.7}, {"member": "cell 4, site 122, from a later search, Zn 54 (5 O)", "r²SCAN": 0.21, "HSE06": 0.21}, {"member": "cell 5, site 102, Zn 50 (4 O)", "r²SCAN": -0.22, "HSE06": -0.22}, {"member": "cell 5, site 74, Zn 50 (5 O)", "r²SCAN": -0.2, "HSE06": -0.2}, {"member": "cell 5, site 89, Zn 57 (5 O)", "note": "Its form leaves a lasting rearrangement of the film.", "r²SCAN": -0.36, "LAK": -0.37, "HSE06": -0.36}, {"member": "cell 5, site 92, Zn 65 (4 O)", "note": "Its form leaves a lasting rearrangement of the film.", "r²SCAN": -0.32, "LAK": -0.35, "HSE06": -0.33}, {"member": "cell 5, site 96, Zn 59 (5 O)", "note": "Its form lies over another that a wider search found at its site.", "r²SCAN": -0.01, "LAK": -0.02, "HSE06": -0.01}, {"note": "Its form leaves a lasting rearrangement of the film.", "r²SCAN": -0.28, "LAK": -0.27}, {"member": "cell 6, site 92, Zn 68 (5 O)", "note": "Its form lies over another that a wider search found at its site.", "LAK": 0.46}, {"member": "cell 7, site 105, Zn 55 (5 O)", "r²SCAN": 0.1, "HSE06": 0.1}, {"member": "cell 7, site 117, Zn 68 (4 O)", "r²SCAN": -0.03, "LAK": -0.04, "HSE06": -0.01}, {"r²SCAN": 0.28, "LAK": 0.28}, {"r²SCAN": 0.02, "LAK": 0.02, "HSE06": 0.03}, {"member": "cell 7, site 145, Zn 58 (5 O)", "note": "Its form lies over another that a wider search found at its site.", "r²SCAN": 0.42, "LAK": 0.49}, {"member": "cell 7, site 153, Zn 70 (4 O)", "note": "Its form leaves a lasting rearrangement of the film.", "r²SCAN": -0.05, "LAK": -0.07, "HSE06": -0.05}, {"note": "Its form leaves a lasting rearrangement of the film. Its form lies over another that a wider search found at its site. Its form relaxes to another structure in HSE06.", "r²SCAN": 0.62, "LAK": 0.63, "HSE06": 0.71}, {"member": "cell 8, site 111, Zn 62 (5 O)", "note": "Its form leaves a lasting rearrangement of the film. Its form lies over another that a wider search found at its site.", "LAK": 0.32, "HSE06": 0.27}, {"member": "cell 8, site 121, Zn 70 (4 O)"}, {"member": "cell 8, site 155, Zn 52 (4 O)", "r²SCAN": 0.17, "HSE06": 0.21}, {"member": "cell 8, site 160, Zn 58 (4 O)", "note": "Its form lies over another that a wider search found at its site."}, {"member": "cell 8, site 160, from a later search, Zn 58 (3 O)", "note": "Its form leaves a lasting rearrangement of the film.", "HSE06": 0.7}]}, {"quantity": "the Zn 2p shift of a metal with a share of the trapped electrons at charge −1 (with two electrons trapped on metals), with the hole, in eV", "methods_and_checks": ["Plane-wave PAW DFT in VASP 6.6.1, with the potentials In_d, Ga_d_GW, Zn, O and H, at 450 eV, in a periodic amorphous cell of about 72 metal atoms, made self-consistent at the one k-point (¼, ¼, ¼). Each run begins with a rough one in PBEsol, which in a charged cell gives a BRMIX warning, as it starts from neutral atoms. Every run is a single point at a structure that r²SCAN relaxed in our DFT code, in a cell that a learned potential had quenched. A defect's structure is a minimum from a search about one site. It needn't be the lowest there, nor its charge the stable one. The cell has one defect for about 100 O, and a uniform background cancels any charge. Its O are matched to the perfect film's by the least movement, which also names any vacant site, and a distance from the defect is from the nearest of that site and its H. r²SCAN and LAK are meta-GGAs, and HSE06 is a screened hybrid. A shift is a core electron's binding energy, as XPS sees it, less its element's mean in the perfect cell. An initial-state shift has no hole, and is that of the depth of r²SCAN's 1s level, for the metals too. A shift with the hole comes from the cost in total energy of taking an electron from one atom's O 1s, In 3d, Ga 2p or Zn 2p shell and out of the cell, while the valence electrons relax, without spin, and the atoms and the other core electrons are held. That cost less the 1s level's depth is set against its mean over eight O, or two atoms of that metal, drawn at random from the perfect cell, and the difference is added to the initial-state shift. A defect's cell is aligned with the perfect one on the levels of the half of the atoms that lie furthest from the defect. The atoms described are any hydroxyl's O, the nearest metal to any H on metal and, where electrons are trapped, the nearby metal or pair of metals whose spheres gain most s electrons in r²SCAN. Beside an H, those must also match the metals that hold the electrons in our DFT code. If that leaves no O or no metal, the most changed one is added, which is that within 4 Å whose 1s level the defect moves most, up or down. In, Ga and Zn count as bonded to O within 2.65, 2.35 and 2.5 Å, and to H within 2.45, 2.2 and 2.25, and H to O within 1.3. An initial-state shift can have the wrong sign beside a defect: in our first 450 or so defects, r²SCAN's hole added 0.4 to 1.0 eV at a hydroxyl, and took 0.3 to 1.0 eV from a metal with trapped electrons, 0.2 ± 0.1 from a hydride's metal and 0.1 ± 0.2 from an O beside a vacancy. Beside a charged defect that was alone, with no free carriers, the shifts would be roughly 0.2 eV higher for each positive charge and lower for each negative one, which can be 100% of them, and that isn't added. The few drawn atoms leave the zero of the shifts with a hole unsure by about 0.04 eV, or 8% of a shift of 0.5 eV. In five defects' cells, a cutoff of 600 eV or four k-points moved r²SCAN's shifts by at most 0.01 eV, or 2% of their mean size. Between gases, such shifts were within about 5% of those of PySCF with all electrons, though each metal had only two or three gases. No larger cell was tried, and no second code has repeated a film. Against hydroxyls' measured O 1s shifts in eight crystalline hydroxides and oxyhydroxides, r²SCAN's were 14% (0.16 eV) off on average, mostly too small, which passes our bar of 25%. LAK's and HSE06's were 12% off. In amorphous InGaZnO₄, ZnGa₂O₄ and ZnAl₂O₄, seven separations of O 1s from a metal's line, less the same in that metal's own oxide, were 92% (0.23 eV) off in r²SCAN, which misses that bar, though the sources themselves scatter by 0.1 to 0.3 eV. The shifts of metal–metal bonds in GaSe and InSe had the right sign and were 33% too small, but are too few for a test. No shift at a vacancy or a hydride was checked."], "members": [{"member": "cell 1, site 157, Zn 67 (3 O)", "note": "Its form lies over another that a wider search found at its site. Its form is of a sort that in HSE06 is almost never as stable as charge +1, except in Ga-rich films with no In.", "r²SCAN": -0.07, "HSE06": -0.2}, {"member": "cell 1, site 77, Zn 49 (3 O)", "note": "Its form is shallow in r²SCAN, and may ionise in a larger cell. Its form lies over another that a wider search found at its site. Its form is of a sort that in HSE06 is almost never as stable as charge +1, except in Ga-rich films with no In.", "LAK": -0.81, "HSE06": -0.84}, {"member": "cell 2, site 100, Zn 69 (3 O)", "note": "Its form is shallow in r²SCAN, and may ionise in a larger cell. Its form is of a sort that in HSE06 is almost never as stable as charge +1, except in Ga-rich films with no In.", "r²SCAN": -0.36, "HSE06": -0.47}, {"note": "Its form is shallow in r²SCAN, and may ionise in a larger cell. Its form lies over another that a wider search found at its site. Its form is of a sort that in HSE06 is almost never as stable as charge +1, except in Ga-rich films with no In.", "HSE06": -0.54}, {"member": "cell 2, site 83, Zn 63 (3 O)", "note": "Its form leaves a lasting rearrangement of the film. Its form is of a sort that in HSE06 is almost never as stable as charge +1, except in Ga-rich films with no In.", "r²SCAN": 0.27, "HSE06": 0.21}, {"member": "cell 2, site 89, Zn 63 (4 O)", "note": "Its form leaves a lasting rearrangement of the film. Its form is of a sort that in HSE06 is almost never as stable as charge +1, except in Ga-rich films with no In.", "r²SCAN": 0.09, "LAK": 0.08, "HSE06": 0.03}, {"note": "Its form leaves a lasting rearrangement of the film. Its form is of a sort that in HSE06 is almost never as stable as charge +1, except in Ga-rich films with no In.", "r²SCAN": 0.35, "LAK": 0.35, "HSE06": 0.32}, {"member": "cell 3, site 145, Zn 66 (3 O)", "note": "Its form is of a sort that in HSE06 is almost never as stable as charge +1, except in Ga-rich films with no In.", "r²SCAN": 0.07, "LAK": 0.07, "HSE06": 0.02}, {"member": "cell 3, site 151, Zn 66 (3 O)", "note": "Its form is of a sort that in HSE06 is almost never as stable as charge +1, except in Ga-rich films with no In.", "LAK": 0.1, "HSE06": 0.06}, {"member": "cell 4, site 106, Zn 67 (3 O)", "note": "Its form is shallow in r²SCAN, and may ionise in a larger cell. Its form leaves a lasting rearrangement of the film. Its form lies over another that a wider search found at its site. Its form is of a sort that in HSE06 is almost never as stable as charge +1, except in Ga-rich films with no In.", "r²SCAN": -0.4}, {"member": "cell 4, site 130, Zn 59 (3 O)", "note": "Its form is shallow in r²SCAN, and may ionise in a larger cell. Its form is of a sort that in HSE06 is almost never as stable as charge +1, except in Ga-rich films with no In.", "r²SCAN": -0.35, "HSE06": -0.46}, {"member": "cell 5, site 74, Zn 65 (3 O)", "note": "Its form is shallow in r²SCAN, and may ionise in a larger cell. Its form is of a sort that in HSE06 is almost never as stable as charge +1, except in Ga-rich films with no In.", "r²SCAN": -0.27, "LAK": -0.3, "HSE06": -0.35}, {"note": "Its form is of a sort that in HSE06 is almost never as stable as charge +1, except in Ga-rich films with no In.", "r²SCAN": 0.08, "LAK": 0.05, "HSE06": 0.07}, {"member": "cell 6, site 131, Zn 59 (3 O)", "note": "Its form leaves a lasting rearrangement of the film. Its form is of a sort that in HSE06 is almost never as stable as charge +1, except in Ga-rich films with no In.", "r²SCAN": 0.0, "LAK": -0.03, "HSE06": -0.05}, {"member": "cell 6, site 132, Zn 71 (3 O)", "note": "Its form is of a sort that in HSE06 is almost never as stable as charge +1, except in Ga-rich films with no In.", "r²SCAN": 0.1, "LAK": 0.09, "HSE06": 0.07}, {"member": "cell 6, site 149, Zn 71 (3 O)", "note": "Its form is shallow in r²SCAN, and may ionise in a larger cell. Its form leaves a lasting rearrangement of the film. Its form is of a sort that in HSE06 is almost never as stable as charge +1, except in Ga-rich films with no In.", "r²SCAN": -0.05, "HSE06": -0.1}, {"member": "cell 6, site 161, Zn 53 (4 O)", "note": "Its form is shallow in r²SCAN, and may ionise in a larger cell. Its form leaves a lasting rearrangement of the film. Its form is of a sort that in HSE06 is almost never as stable as charge +1, except in Ga-rich films with no In. Its form relaxes to another structure in HSE06.", "r²SCAN": -0.05, "LAK": -0.1, "HSE06": -0.1}, {"member": "cell 6, site 92, Zn 70 (3 O)", "note": "Its form is of a sort that in HSE06 is almost never as stable as charge +1, except in Ga-rich films with no In.", "LAK": 0.2, "HSE06": 0.2}, {"member": "cell 7, site 153, Zn 70 (3 O)", "note": "Its form leaves a lasting rearrangement of the film. Its form lies over another that a wider search found at its site. Its form is of a sort that in HSE06 is almost never as stable as charge +1, except in Ga-rich films with no In.", "r²SCAN": 0.0, "LAK": -0.07, "HSE06": -0.05}, {"note": "Its form leaves a lasting rearrangement of the film. Its form is of a sort that in HSE06 is almost never as stable as charge +1, except in Ga-rich films with no In.", "r²SCAN": 0.04, "LAK": 0.02, "HSE06": -0.01}, {"note": "Its form leaves a lasting rearrangement of the film. Its form is of a sort that in HSE06 is almost never as stable as charge +1, except in Ga-rich films with no In."}, {"member": "cell 8, site 111, Zn 57 (3 O)", "note": "Its form is shallow in r²SCAN, and may ionise in a larger cell. Its form leaves a lasting rearrangement of the film. Its form is of a sort that in HSE06 is almost never as stable as charge +1, except in Ga-rich films with no In.", "r²SCAN": -0.87, "LAK": -0.95, "HSE06": -1.06}, {"member": "cell 8, site 111, Zn 58 (3 O)", "note": "Its form is shallow in r²SCAN, and may ionise in a larger cell. Its form leaves a lasting rearrangement of the film. Its form is of a sort that in HSE06 is almost never as stable as charge +1, except in Ga-rich films with no In.", "r²SCAN": -0.63, "LAK": -0.72, "HSE06": -0.82}, {"member": "cell 8, site 121, Zn 56 (2 O)", "note": "Its form leaves a lasting rearrangement of the film. Its form is of a sort that in HSE06 is almost never as stable as charge +1, except in Ga-rich films with no In.", "LAK": 0.21}]}, {"quantity": "the Ga 2p shift of the nearest metal to an H on metal at charge −1, with the hole, in eV", "methods_and_checks": ["Plane-wave PAW DFT in VASP 6.6.1, with the potentials In_d, Ga_d_GW, Zn, O and H, at 450 eV, in a periodic amorphous cell of about 72 metal atoms, made self-consistent at the one k-point (¼, ¼, ¼). Each run begins with a rough one in PBEsol, which in a charged cell gives a BRMIX warning, as it starts from neutral atoms. Every run is a single point at a structure that r²SCAN relaxed in our DFT code, in a cell that a learned potential had quenched. A defect's structure is a minimum from a search about one site. It needn't be the lowest there, nor its charge the stable one. The cell has one defect for about 100 O, and a uniform background cancels any charge. Its O are matched to the perfect film's by the least movement, which also names any vacant site, and a distance from the defect is from the nearest of that site and its H. r²SCAN and LAK are meta-GGAs, and HSE06 is a screened hybrid. A shift is a core electron's binding energy, as XPS sees it, less its element's mean in the perfect cell. An initial-state shift has no hole, and is that of the depth of r²SCAN's 1s level, for the metals too. A shift with the hole comes from the cost in total energy of taking an electron from one atom's O 1s, In 3d, Ga 2p or Zn 2p shell and out of the cell, while the valence electrons relax, without spin, and the atoms and the other core electrons are held. That cost less the 1s level's depth is set against its mean over eight O, or two atoms of that metal, drawn at random from the perfect cell, and the difference is added to the initial-state shift. A defect's cell is aligned with the perfect one on the levels of the half of the atoms that lie furthest from the defect. The atoms described are any hydroxyl's O, the nearest metal to any H on metal and, where electrons are trapped, the nearby metal or pair of metals whose spheres gain most s electrons in r²SCAN. Beside an H, those must also match the metals that hold the electrons in our DFT code. If that leaves no O or no metal, the most changed one is added, which is that within 4 Å whose 1s level the defect moves most, up or down. In, Ga and Zn count as bonded to O within 2.65, 2.35 and 2.5 Å, and to H within 2.45, 2.2 and 2.25, and H to O within 1.3. An initial-state shift can have the wrong sign beside a defect: in our first 450 or so defects, r²SCAN's hole added 0.4 to 1.0 eV at a hydroxyl, and took 0.3 to 1.0 eV from a metal with trapped electrons, 0.2 ± 0.1 from a hydride's metal and 0.1 ± 0.2 from an O beside a vacancy. Beside a charged defect that was alone, with no free carriers, the shifts would be roughly 0.2 eV higher for each positive charge and lower for each negative one, which can be 100% of them, and that isn't added. The few drawn atoms leave the zero of the shifts with a hole unsure by about 0.04 eV, or 8% of a shift of 0.5 eV. In five defects' cells, a cutoff of 600 eV or four k-points moved r²SCAN's shifts by at most 0.01 eV, or 2% of their mean size. Between gases, such shifts were within about 5% of those of PySCF with all electrons, though each metal had only two or three gases. No larger cell was tried, and no second code has repeated a film. Against hydroxyls' measured O 1s shifts in eight crystalline hydroxides and oxyhydroxides, r²SCAN's were 14% (0.16 eV) off on average, mostly too small, which passes our bar of 25%. LAK's and HSE06's were 12% off. In amorphous InGaZnO₄, ZnGa₂O₄ and ZnAl₂O₄, seven separations of O 1s from a metal's line, less the same in that metal's own oxide, were 92% (0.23 eV) off in r²SCAN, which misses that bar, though the sources themselves scatter by 0.1 to 0.3 eV. The shifts of metal–metal bonds in GaSe and InSe had the right sign and were 33% too small, but are too few for a test. No shift at a vacancy or a hydride was checked."], "members": [{"member": "cell 1, site 77, Ga 34 (3 O and 1 H)", "note": "Its form is of a sort that usually isn't the lowest at this charge.", "LAK": -0.42}, {"member": "cell 1, site 98, Ga 42 (4 O and 1 H)", "note": "Its form is of a sort that usually isn't the lowest at this charge. Its form relaxes to another structure in HSE06.", "LAK": -0.2}, {"member": "cell 2, site 134, Ga 46 (5 O and 1 H)", "note": "Its form is of a sort that usually isn't the lowest at this charge.", "LAK": -0.28}, {"note": "Its form is of a sort that usually isn't the lowest at this charge. Its form relaxes to another structure in HSE06.", "r²SCAN": -0.22, "LAK": -0.22}, {"member": "cell 2, site 89, Ga 40 (3 O and 1 H)", "note": "Its form leaves a lasting rearrangement of the film. Its form lies over another that a wider search found at its site. Its form is of a sort that usually isn't the lowest at this charge.", "r²SCAN": 0.02, "LAK": 0.02, "HSE06": 0.02}, {"member": "cell 3, site 110, Ga 42 (3 O and 1 H)", "note": "Its form is of a sort that usually isn't the lowest at this charge.", "LAK": -0.2, "HSE06": -0.22}, {"member": "cell 3, site 145, Ga 45 (3 O and 1 H)", "note": "Its form is of a sort that usually isn't the lowest at this charge. Its form relaxes to another structure in HSE06.", "r²SCAN": -0.03, "LAK": -0.05, "HSE06": -0.03}, {"member": "cell 3, site 72, Ga 30 (3 O and 1 H)", "note": "Its form leaves a lasting rearrangement of the film. Its form is of a sort that usually isn't the lowest at this charge.", "r²SCAN": 0.47, "HSE06": 0.5}, {"member": "cell 4, site 106, from a later search, Ga 34 (4 O and 1 H)", "note": "Its form leaves a lasting rearrangement of the film. Its form is of a sort that usually isn't the lowest at this charge.", "r²SCAN": -0.02, "LAK": -0.03, "HSE06": 0.0}, {"note": "Its form leaves a lasting rearrangement of the film. Its form lies over another that a wider search found at its site. Its form is of a sort that usually isn't the lowest at this charge."}, {"member": "cell 5, site 102, Ga 33 (3 O and 1 H)", "note": "Its form leaves a lasting rearrangement of the film. Its form is of a sort that usually isn't the lowest at this charge."}, {"member": "cell 5, site 74, Ga 29 (4 O and 1 H)", "note": "Its form is of a sort that usually isn't the lowest at this charge.", "LAK": -0.47, "HSE06": -0.47}, {"member": "cell 6, site 149, Ga 40 (4 O and 1 H)", "note": "Its form is of a sort that usually isn't the lowest at this charge."}, {"member": "cell 6, site 161, Ga 42 (4 O and 1 H)", "note": "Its form is of a sort that usually isn't the lowest at this charge.", "r²SCAN": -0.47, "LAK": -0.49}, {"member": "cell 7, site 114, Ga 38 (4 O and 1 H)", "note": "Its form is of a sort that usually isn't the lowest at this charge.", "LAK": -0.1}, {"note": "Its form is of a sort that usually isn't the lowest at this charge.", "r²SCAN": -0.46, "LAK": -0.42, "HSE06": -0.5}, {"note": "Its form is of a sort that usually isn't the lowest at this charge.", "r²SCAN": -0.35, "LAK": -0.4}, {"member": "cell 8, site 93, Ga 31 (4 O and 1 H)", "note": "Its form is of a sort that usually isn't the lowest at this charge.", "r²SCAN": -0.02, "LAK": 0.0, "HSE06": -0.02}]}, {"quantity": "the In 3d shift of the most changed metal within 4 Å at charge +1, with the hole, in eV", "methods_and_checks": ["Plane-wave PAW DFT in VASP 6.6.1, with the potentials In_d, Ga_d_GW, Zn, O and H, at 450 eV, in a periodic amorphous cell of about 72 metal atoms, made self-consistent at the one k-point (¼, ¼, ¼). Each run begins with a rough one in PBEsol, which in a charged cell gives a BRMIX warning, as it starts from neutral atoms. Every run is a single point at a structure that r²SCAN relaxed in our DFT code, in a cell that a learned potential had quenched. A defect's structure is a minimum from a search about one site. It needn't be the lowest there, nor its charge the stable one. The cell has one defect for about 100 O, and a uniform background cancels any charge. Its O are matched to the perfect film's by the least movement, which also names any vacant site, and a distance from the defect is from the nearest of that site and its H. r²SCAN and LAK are meta-GGAs, and HSE06 is a screened hybrid. A shift is a core electron's binding energy, as XPS sees it, less its element's mean in the perfect cell. An initial-state shift has no hole, and is that of the depth of r²SCAN's 1s level, for the metals too. A shift with the hole comes from the cost in total energy of taking an electron from one atom's O 1s, In 3d, Ga 2p or Zn 2p shell and out of the cell, while the valence electrons relax, without spin, and the atoms and the other core electrons are held. That cost less the 1s level's depth is set against its mean over eight O, or two atoms of that metal, drawn at random from the perfect cell, and the difference is added to the initial-state shift. A defect's cell is aligned with the perfect one on the levels of the half of the atoms that lie furthest from the defect. The atoms described are any hydroxyl's O, the nearest metal to any H on metal and, where electrons are trapped, the nearby metal or pair of metals whose spheres gain most s electrons in r²SCAN. Beside an H, those must also match the metals that hold the electrons in our DFT code. If that leaves no O or no metal, the most changed one is added, which is that within 4 Å whose 1s level the defect moves most, up or down. In, Ga and Zn count as bonded to O within 2.65, 2.35 and 2.5 Å, and to H within 2.45, 2.2 and 2.25, and H to O within 1.3. An initial-state shift can have the wrong sign beside a defect: in our first 450 or so defects, r²SCAN's hole added 0.4 to 1.0 eV at a hydroxyl, and took 0.3 to 1.0 eV from a metal with trapped electrons, 0.2 ± 0.1 from a hydride's metal and 0.1 ± 0.2 from an O beside a vacancy. Beside a charged defect that was alone, with no free carriers, the shifts would be roughly 0.2 eV higher for each positive charge and lower for each negative one, which can be 100% of them, and that isn't added. The few drawn atoms leave the zero of the shifts with a hole unsure by about 0.04 eV, or 8% of a shift of 0.5 eV. In five defects' cells, a cutoff of 600 eV or four k-points moved r²SCAN's shifts by at most 0.01 eV, or 2% of their mean size. Between gases, such shifts were within about 5% of those of PySCF with all electrons, though each metal had only two or three gases. No larger cell was tried, and no second code has repeated a film. Against hydroxyls' measured O 1s shifts in eight crystalline hydroxides and oxyhydroxides, r²SCAN's were 14% (0.16 eV) off on average, mostly too small, which passes our bar of 25%. LAK's and HSE06's were 12% off. In amorphous InGaZnO₄, ZnGa₂O₄ and ZnAl₂O₄, seven separations of O 1s from a metal's line, less the same in that metal's own oxide, were 92% (0.23 eV) off in r²SCAN, which misses that bar, though the sources themselves scatter by 0.1 to 0.3 eV. The shifts of metal–metal bonds in GaSe and InSe had the right sign and were 33% too small, but are too few for a test. No shift at a vacancy or a hydride was checked."], "members": [{"member": "cell 1, site 77, In 8 (6 O)", "r²SCAN": -0.2, "LAK": -0.22}, {"member": "cell 2, site 134, In 0 (6 O)", "LAK": 0.28}, {"member": "cell 2, site 164, In 4 (5 O)", "note": "Its form leaves a lasting rearrangement of the film.", "r²SCAN": 0.22, "LAK": 0.22}, {"member": "cell 2, site 83, In 5 (6 O)", "note": "Its form leaves a lasting rearrangement of the film.", "r²SCAN": 0.01, "LAK": 0.02, "HSE06": 0.01}, {"note": "Its form leaves a lasting rearrangement of the film."}, {"member": "cell 3, site 151, In 9 (5 O)", "r²SCAN": 0.62, "LAK": 0.63, "HSE06": 0.68}, {"member": "cell 4, site 102, In 9 (5 O)", "HSE06": 0.27}, {"note": "Its form lies over another that a wider search found at its site.", "r²SCAN": 0.47, "LAK": 0.54}, {"r²SCAN": 0.27, "LAK": 0.3}, {"member": "cell 4, site 92, In 9 (5 O)", "r²SCAN": 0.09, "LAK": 0.09}, {"member": "cell 5, site 80, In 6 (5 O)", "HSE06": 0.17}, {"member": "cell 5, site 96, from a later search, In 17 (6 O)", "note": "Its form leaves a lasting rearrangement of the film.", "r²SCAN": -0.62, "LAK": -0.63}, {"member": "cell 6, site 161, In 12 (6 O)", "r²SCAN": 0.04, "LAK": 0.04, "HSE06": 0.04}]}]}